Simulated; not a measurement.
{"material": "N in Cu at 500 K", "family": "solutes at the grain boundaries of a chip's metals", "design": {"metal": "Cu", "solute": "N", "kelvin": 500}, "subject": "A solute's segregation to high-angle grain boundaries of a metal", "method": "The DFT code: r²SCAN with PAW at 420 eV and Gaussian smearing of 0.2 eV, extrapolated to none, with spin where the host is Ni, and a starting spin on solutes that may keep one. One solute lies in a cube of 108 atoms, or at one of three high-angle boundaries in a periodic bicrystal of 88 to 100. The learned potential PET-OMat (or PET-MAD, for O and F in Ni) picks up to four sites at each, and DFT relaxes them. The boundaries' widths, the harmonic vibrations and the thermal expansion come from such a potential. White and Coghlan's isotherm combines the sites. Each energy is corrected, from DFT's stress, for the strain that the cell would release if the grain could swell or the boundary widen. The boundary's stiffness is the potential's.", "check_against_measurements": {"summary": "Fourteen pairs, eleven in Cu or Ni and one each in Al, Pt and Nb, were compared with tracer diffusion, Auger spectra, microanalysis and boundary energies (among them Divinski and co-workers' on Ag, Bi, Ge and Ni in Cu), whose methods can differ by 0.3 eV, and by 0.9 for Fe in Cu. The change between two solutes, which was tested only in Cu and Ni, was 0.28 eV off, against 0.46 for predicting no change (in Cu alone, 0.27 against 0.34), with 17 of 18 large changes in the right direction, and our values were on average 0.2 eV too strong, and up to 0.5, or 0.7 for Co in Nb, a metal that isn't offered because one of our boundaries in it is unsound. The measured values were about 0.6 of ours, so the error grows with the strength, and none stronger than −1.1 eV was checked outside Fe. In Fe, which isn't offered, ten pairs did worse than predicting no change (0.55 against 0.35). Six more pairs, whose measurements are probably only bounds, came out 0.2 to 0.7 eV stronger than those, and nothing checks a solute in Ag, the deepest site or the added volume. The clean boundaries' energies, which the reports print, failed a check against hot metals (0.92 J/m² in Cu, against 0.63).", "properties": {"free energy of segregation to the boundaries": {"bar": "missed, with an error in a change of 0.28 eV on the fourteen pairs that we picked after seeing the measurements and before calculating, which is just at the bar and beats the 0.46 of predicting no change, and of 0.47 eV, with 12 of 18 large changes in the right direction, under the rules as first written, where predicting no change gives 0.39", "least_change_taken_as_resolved": "0.55 eV"}}, "failed": {"a clean boundary's energy": "an error in a change of 0.60 in the logarithm, against a bar of 0.30 and 0.50 for predicting no change"}}, "limits": "Three ordered boundaries stand for a polycrystal's. The sites fill independently, so solutes neither attract nor repel one another, beyond their own images 7 to 10 Å away. Whether the solute would dissolve or precipitate isn't tested. A site is set aside if the boundary rebuilds around it and stays so without the solute. In the small cell one grain can slide about 1 Å towards a solute. Such sites are kept, and their number is rough. A solute with no preference comes out near −0.05 eV, since the sites that are counted can make several monolayers. A solute with spin starts from one state in each cell, and no lower one is sought. In test cells of non-magnetic metals, of which only Cu's had a grain boundary, other starts lowered none by more than 0.13 eV, except Co in Au (0.7 eV).", "values": [{"property": "volume that one dissolved atom adds", "value": 9.884, "unit": "Å³"}, {"property": "free energy of segregation to the boundaries", "value": -0.618, "unit": "eV"}, {"property": "segregation energy at the deepest site that was calculated", "value": -0.872, "unit": "eV"}], "free_energy_of_segregation_eV_by_kelvin": {"400": -0.633, "500": -0.618, "600": -0.605, "700": -0.592, "800": -0.58, "900": -0.569}, "report": "Cu is fcc here, with a = 3.577 Å and a bulk modulus of 163 GPa.\nIn the grain, N (interstitial, 6 neighbours at 1.91 Å and the next at 3.14) changes the volume by +9.88 Å³, or +86% of one Cu atom's. The learned potential PET-OMat relaxed that cell, and r²SCAN relaxed it further.\nThe energy to move one N from the grain to each site, without vibrations, so that a negative one attracts it. The learned potential PET-OMat picked and first relaxed these sites, and r²SCAN in the DFT code relaxed them further wherever its forces asked for that. A site's number names a place in that clean boundary, and is the same for every solute in this metal. Its count can take in other sites that are nearly alike.\n  Σ5(210) tilt, clean 1.04 J/m² at 0 K:\n    -0.87 eV, counted as 7.0 sites/nm² (interstitial, 6 neighbours at 1.94–1.98 Å and the next at 3.24)\n    -0.72 eV, counted as 7.0 sites/nm² (interstitial, 5 neighbours at 1.92–1.95 Å and the next at 2.87)\n    -0.68 eV, counted as 7.0 sites/nm² (interstitial, 7 neighbours at 2.02–2.14 Å and the next at 2.89)\n    -0.54 eV, counted as 14.0 sites/nm² (in place of one Cu, 0.4 Å from site 1, with like sites only 2.27 Å apart, 6 neighbours at 1.98–2.08 Å and the next at 2.64)\n  Σ9(221) tilt, clean 0.86 J/m² at 0 K:\n    -0.61 eV, counted as 10.4 sites/nm² (interstitial, with like sites only 2.52 Å apart, 8 neighbours at 2.00–2.50 Å and the next at 3.23)\n    -0.35 eV, counted as 5.2 sites/nm² (interstitial, with like sites only 2.52 Å apart, 5 neighbours at 1.89–1.98 Å and the next at 2.67)\n    -0.22 eV, counted as 5.2 sites/nm² (interstitial, with like sites only 2.52 Å apart, 6 neighbours at 1.89–1.95 Å and the next at 3.08)\n    -0.16 eV, counted as 5.2 sites/nm² (in place of one Cu, 0.9 Å from site 1, with like sites only 2.53 Å apart, 5 neighbours at 1.95–1.99 Å and the next at 2.75)\n    Sites set aside, since the metal stayed rebuilt in the potential once the solute was gone: 3.\n  Σ5(100) twist, clean 0.87 J/m² at 0 K:\n    -0.70 eV, counted as 12.5 sites/nm² (interstitial, with like sites only 2.44 Å apart, 6 neighbours at 1.97–2.04 Å and the next at 2.53)\n    -0.64 eV, counted as 25.0 sites/nm² (interstitial, with like sites only 2.39 Å apart, 6 neighbours at 1.95–2.05 Å and the next at 2.56)\n    -0.52 eV, counted as 6.3 sites/nm² (interstitial, 6 neighbours at 1.91–2.02 Å and the next at 3.27)\n    -0.39 eV, counted as 3.1 sites/nm² (in place of one Cu, with the grains slid, 6 neighbours at 1.93–2.10 Å and the next at 2.84)\nTo the three boundaries together, at 500 K and a quarter of a monolayer, the free energy of segregation is -0.62 eV. It would be -0.71 without the vibrations and thermal expansion, which are the learned potential's, on the structures that it relaxed.", "cells": [{"cell": "clean grain", "dft_version": "0.2.0", "k_mesh": [6, 6, 6], "energy_eV": -716173.368090774, "stress_GPa": [[-0.0239, 0.0, -0.0], [0.0, -0.0239, -0.0], [-0.0, -0.0, -0.0239]], "total_site_moment_bohr_magnetons": 0.0, "start_made_by": "the ideal lattice", "start_angstrom": {"symbols": ["Cu", "Cu", "Cu", "Cu", "Cu", "Cu", "Cu", "Cu", "Cu", "Cu", "Cu", "Cu", "Cu", "Cu", "Cu", "Cu", "Cu", "Cu", "Cu", "Cu", "Cu", "Cu", "Cu", "Cu", "Cu", "Cu", "Cu", "Cu", "Cu", "Cu", "Cu", "Cu", "Cu", "Cu", "Cu", "Cu", "Cu", "Cu", "Cu", "Cu", "Cu", "Cu", "Cu", "Cu", "Cu", "Cu", "Cu", "Cu", "Cu", "Cu", "Cu", "Cu", "Cu", "Cu", "Cu", "Cu", "Cu", "Cu", "Cu", "Cu", "Cu", "Cu", "Cu", "Cu", "Cu", "Cu", "Cu", "Cu", "Cu", "Cu", "Cu", "Cu", "Cu", "Cu", "Cu", "Cu", "Cu", "Cu", "Cu", "Cu", "Cu", "Cu", "Cu", "Cu", "Cu", "Cu", "Cu", "Cu", "Cu", "Cu", "Cu", "Cu", "Cu", "Cu", "Cu", "Cu", "Cu", "Cu", "Cu", "Cu", "Cu", "Cu", "Cu", "Cu", "Cu", "Cu", "Cu", "Cu"], "cell": [[10.7304, 0.0, 0.0], [0.0, 10.7304, 0.0], [0.0, 0.0, 10.7304]], "positions": [[0.0, 0.0, 0.0], [0.0, 1.7884, 1.7884], [1.7884, 0.0, 1.7884], [1.7884, 1.7884, 0.0], [0.0, 0.0, 3.5768], [0.0, 1.7884, 5.3652], [1.7884, 0.0, 5.3652], [1.7884, 1.7884, 3.5768], [0.0, 0.0, 7.1536], [0.0, 1.7884, 8.942], [1.7884, 0.0, 8.942], [1.7884, 1.7884, 7.1536], [0.0, 3.5768, 0.0], [0.0, 5.3652, 1.7884], [1.7884, 3.5768, 1.7884], [1.7884, 5.3652, 0.0], [0.0, 3.5768, 3.5768], [0.0, 5.3652, 5.3652], [1.7884, 3.5768, 5.3652], [1.7884, 5.3652, 3.5768], [0.0, 3.5768, 7.1536], [0.0, 5.3652, 8.942], [1.7884, 3.5768, 8.942], [1.7884, 5.3652, 7.1536], [0.0, 7.1536, 0.0], [0.0, 8.942, 1.7884], [1.7884, 7.1536, 1.7884], [1.7884, 8.942, 0.0], [0.0, 7.1536, 3.5768], [0.0, 8.942, 5.3652], [1.7884, 7.1536, 5.3652], [1.7884, 8.942, 3.5768], [0.0, 7.1536, 7.1536], [0.0, 8.942, 8.942], [1.7884, 7.1536, 8.942], [1.7884, 8.942, 7.1536], [3.5768, 0.0, 0.0], [3.5768, 1.7884, 1.7884], [5.3652, 0.0, 1.7884], [5.3652, 1.7884, 0.0], [3.5768, 0.0, 3.5768], [3.5768, 1.7884, 5.3652], [5.3652, 0.0, 5.3652], [5.3652, 1.7884, 3.5768], [3.5768, 0.0, 7.1536], [3.5768, 1.7884, 8.942], [5.3652, 0.0, 8.942], [5.3652, 1.7884, 7.1536], [3.5768, 3.5768, 0.0], [3.5768, 5.3652, 1.7884], [5.3652, 3.5768, 1.7884], [5.3652, 5.3652, 0.0], [3.5768, 3.5768, 3.5768], [3.5768, 5.3652, 5.3652], [5.3652, 3.5768, 5.3652], [5.3652, 5.3652, 3.5768], [3.5768, 3.5768, 7.1536], [3.5768, 5.3652, 8.942], [5.3652, 3.5768, 8.942], [5.3652, 5.3652, 7.1536], [3.5768, 7.1536, 0.0], [3.5768, 8.942, 1.7884], [5.3652, 7.1536, 1.7884], [5.3652, 8.942, 0.0], [3.5768, 7.1536, 3.5768], [3.5768, 8.942, 5.3652], [5.3652, 7.1536, 5.3652], [5.3652, 8.942, 3.5768], [3.5768, 7.1536, 7.1536], [3.5768, 8.942, 8.942], [5.3652, 7.1536, 8.942], [5.3652, 8.942, 7.1536], [7.1536, 0.0, 0.0], [7.1536, 1.7884, 1.7884], [8.942, 0.0, 1.7884], [8.942, 1.7884, 0.0], [7.1536, 0.0, 3.5768], [7.1536, 1.7884, 5.3652], [8.942, 0.0, 5.3652], [8.942, 1.7884, 3.5768], [7.1536, 0.0, 7.1536], [7.1536, 1.7884, 8.942], [8.942, 0.0, 8.942], [8.942, 1.7884, 7.1536], [7.1536, 3.5768, 0.0], [7.1536, 5.3652, 1.7884], [8.942, 3.5768, 1.7884], [8.942, 5.3652, 0.0], [7.1536, 3.5768, 3.5768], [7.1536, 5.3652, 5.3652], [8.942, 3.5768, 5.3652], [8.942, 5.3652, 3.5768], [7.1536, 3.5768, 7.1536], [7.1536, 5.3652, 8.942], [8.942, 3.5768, 8.942], [8.942, 5.3652, 7.1536], [7.1536, 7.1536, 0.0], [7.1536, 8.942, 1.7884], [8.942, 7.1536, 1.7884], [8.942, 8.942, 0.0], [7.1536, 7.1536, 3.5768], [7.1536, 8.942, 5.3652], [8.942, 7.1536, 5.3652], [8.942, 8.942, 3.5768], [7.1536, 7.1536, 7.1536], [7.1536, 8.942, 8.942], [8.942, 7.1536, 8.942], [8.942, 8.942, 7.1536]]}, "relaxed_by_dft_angstrom": {"symbols": ["Cu", "Cu", "Cu", "Cu", "Cu", "Cu", "Cu", "Cu", "Cu", "Cu", "Cu", "Cu", "Cu", "Cu", "Cu", "Cu", "Cu", "Cu", "Cu", "Cu", "Cu", "Cu", "Cu", "Cu", "Cu", "Cu", "Cu", "Cu", "Cu", "Cu", "Cu", "Cu", "Cu", "Cu", "Cu", "Cu", "Cu", "Cu", "Cu", "Cu", "Cu", "Cu", "Cu", "Cu", "Cu", "Cu", "Cu", "Cu", "Cu", "Cu", "Cu", "Cu", "Cu", "Cu", "Cu", "Cu", "Cu", "Cu", "Cu", "Cu", "Cu", "Cu", "Cu", "Cu", "Cu", "Cu", "Cu", "Cu", "Cu", "Cu", "Cu", "Cu", "Cu", "Cu", "Cu", "Cu", "Cu", "Cu", "Cu", "Cu", "Cu", "Cu", "Cu", "Cu", "Cu", "Cu", "Cu", "Cu", "Cu", "Cu", "Cu", "Cu", "Cu", "Cu", "Cu", "Cu", "Cu", "Cu", "Cu", "Cu", "Cu", "Cu", "Cu", "Cu", "Cu", "Cu", "Cu", "Cu"], "cell": [[10.7304, 0.0, 0.0], [0.0, 10.7304, 0.0], [0.0, 0.0, 10.7304]], "positions": [[-0.0, -0.0, -0.0], [-0.0, 1.7884, 1.7884], [1.7884, -0.0, 1.7884], [1.7884, 1.7884, -0.0], [-0.0, -0.0, 3.5768], [-0.0, 1.7884, 5.3652], [1.7884, -0.0, 5.3652], [1.7884, 1.7884, 3.5768], [-0.0, -0.0, 7.1536], [-0.0, 1.7884, 8.942], [1.7884, -0.0, 8.942], [1.7884, 1.7884, 7.1536], [-0.0, 3.5768, -0.0], [-0.0, 5.3652, 1.7884], [1.7884, 3.5768, 1.7884], [1.7884, 5.3652, -0.0], [-0.0, 3.5768, 3.5768], [-0.0, 5.3652, 5.3652], [1.7884, 3.5768, 5.3652], [1.7884, 5.3652, 3.5768], [-0.0, 3.5768, 7.1536], [-0.0, 5.3652, 8.942], [1.7884, 3.5768, 8.942], [1.7884, 5.3652, 7.1536], [-0.0, 7.1536, -0.0], [-0.0, 8.942, 1.7884], [1.7884, 7.1536, 1.7884], [1.7884, 8.942, -0.0], [-0.0, 7.1536, 3.5768], [-0.0, 8.942, 5.3652], [1.7884, 7.1536, 5.3652], [1.7884, 8.942, 3.5768], [-0.0, 7.1536, 7.1536], [-0.0, 8.942, 8.942], [1.7884, 7.1536, 8.942], [1.7884, 8.942, 7.1536], [3.5768, -0.0, -0.0], [3.5768, 1.7884, 1.7884], [5.3652, -0.0, 1.7884], [5.3652, 1.7884, -0.0], [3.5768, -0.0, 3.5768], [3.5768, 1.7884, 5.3652], [5.3652, -0.0, 5.3652], [5.3652, 1.7884, 3.5768], [3.5768, -0.0, 7.1536], [3.5768, 1.7884, 8.942], [5.3652, -0.0, 8.942], [5.3652, 1.7884, 7.1536], [3.5768, 3.5768, -0.0], [3.5768, 5.3652, 1.7884], [5.3652, 3.5768, 1.7884], [5.3652, 5.3652, -0.0], [3.5768, 3.5768, 3.5768], [3.5768, 5.3652, 5.3652], [5.3652, 3.5768, 5.3652], [5.3652, 5.3652, 3.5768], [3.5768, 3.5768, 7.1536], [3.5768, 5.3652, 8.942], [5.3652, 3.5768, 8.942], [5.3652, 5.3652, 7.1536], [3.5768, 7.1536, -0.0], [3.5768, 8.942, 1.7884], [5.3652, 7.1536, 1.7884], [5.3652, 8.942, -0.0], [3.5768, 7.1536, 3.5768], [3.5768, 8.942, 5.3652], [5.3652, 7.1536, 5.3652], [5.3652, 8.942, 3.5768], [3.5768, 7.1536, 7.1536], [3.5768, 8.942, 8.942], [5.3652, 7.1536, 8.942], [5.3652, 8.942, 7.1536], [7.1536, -0.0, -0.0], [7.1536, 1.7884, 1.7884], [8.942, -0.0, 1.7884], [8.942, 1.7884, -0.0], [7.1536, -0.0, 3.5768], [7.1536, 1.7884, 5.3652], [8.942, -0.0, 5.3652], [8.942, 1.7884, 3.5768], [7.1536, -0.0, 7.1536], [7.1536, 1.7884, 8.942], [8.942, -0.0, 8.942], [8.942, 1.7884, 7.1536], [7.1536, 3.5768, -0.0], [7.1536, 5.3652, 1.7884], [8.942, 3.5768, 1.7884], [8.942, 5.3652, -0.0], [7.1536, 3.5768, 3.5768], [7.1536, 5.3652, 5.3652], [8.942, 3.5768, 5.3652], [8.942, 5.3652, 3.5768], [7.1536, 3.5768, 7.1536], [7.1536, 5.3652, 8.942], [8.942, 3.5768, 8.942], [8.942, 5.3652, 7.1536], [7.1536, 7.1536, -0.0], [7.1536, 8.942, 1.7884], [8.942, 7.1536, 1.7884], [8.942, 8.942, -0.0], [7.1536, 7.1536, 3.5768], [7.1536, 8.942, 5.3652], [8.942, 7.1536, 5.3652], [8.942, 8.942, 3.5768], [7.1536, 7.1536, 7.1536], [7.1536, 8.942, 8.942], [8.942, 7.1536, 8.942], [8.942, 8.942, 7.1536]]}}, {"cell": "grain with one N", "site": "interstitial, 6 neighbours at 1.91 Å and the next at 3.14", "energy_from_the_grain_eV": 0.0, "k_mesh": [6, 6, 6], "energy_eV": -716556.1774063295, "stress_GPa": [[-1.3295, -0.0, -0.0], [-0.0, -1.3295, -0.0], [-0.0, -0.0, -1.3295]], "total_site_moment_bohr_magnetons": 0.0, "start_made_by": "relaxation in the learned potential PET-OMat", "start_angstrom": {"symbols": ["Cu", "Cu", "Cu", "Cu", "Cu", "Cu", "Cu", "Cu", "Cu", "Cu", "Cu", "Cu", "Cu", "Cu", "Cu", "Cu", "Cu", "Cu", "Cu", "Cu", "Cu", "Cu", "Cu", "Cu", "Cu", "Cu", "Cu", "Cu", "Cu", "Cu", "Cu", "Cu", "Cu", "Cu", "Cu", "Cu", "Cu", "Cu", "Cu", "Cu", "Cu", "Cu", "Cu", "Cu", "Cu", "Cu", "Cu", "Cu", "Cu", "Cu", "Cu", "Cu", "Cu", "Cu", "Cu", "Cu", "Cu", "Cu", "Cu", "Cu", "Cu", "Cu", "Cu", "Cu", "Cu", "Cu", "Cu", "Cu", "Cu", "Cu", "Cu", "Cu", "Cu", "Cu", "Cu", "Cu", "Cu", "Cu", "Cu", "Cu", "Cu", "Cu", "Cu", "Cu", "Cu", "Cu", "Cu", "Cu", "Cu", "Cu", "Cu", "Cu", "Cu", "Cu", "Cu", "Cu", "Cu", "Cu", "Cu", "Cu", "Cu", "Cu", "Cu", "Cu", "Cu", "Cu", "Cu", "Cu", "N"], "cell": [[10.7304, 0.0, 0.0], [0.0, 10.7304, 0.0], [0.0, 0.0, 10.7304]], "positions": [[-0.118664, 0.002831, 0.005463], [-0.022715, 1.815305, 1.817937], [1.789759, 0.002831, 1.913886], [1.789759, 1.911254, 0.005463], [-0.014436, 0.002831, 3.605612], [-0.007416, 1.800006, 5.370663], [1.789759, 0.002831, 5.370663], [1.789759, 1.807026, 3.605612], [-0.014436, 0.002831, 7.135714], [-0.022715, 1.815305, 8.923389], [1.789759, 0.002831, 8.82744], [1.789759, 1.807026, 7.135714], [-0.014436, 3.60298, 0.005463], [-0.007416, 5.368031, 1.802638], [1.789759, 3.60298, 1.809658], [1.789759, 5.368031, 0.005463], [-0.003396, 3.58785, 3.590482], [-0.003779, 5.368031, 5.370663], [1.789759, 3.588276, 5.370663], [1.789759, 5.368031, 3.590908], [-0.003396, 3.58785, 7.150844], [-0.007416, 5.368031, 8.938689], [1.789759, 3.60298, 8.931668], [1.789759, 5.368031, 7.150418], [-0.014436, 7.133082, 0.005463], [-0.022715, 8.920757, 1.817937], [1.789759, 7.133082, 1.809658], [1.789759, 8.824808, 0.005463], [-0.003396, 7.148212, 3.590482], [-0.007416, 8.936056, 5.370663], [1.789759, 7.147786, 5.370663], [1.789759, 8.929036, 3.605612], [-0.003396, 7.148212, 7.150844], [-0.022715, 8.920757, 8.923389], [1.789759, 7.133082, 8.931668], [1.789759, 8.929036, 7.135714], [3.698182, 0.002831, 0.005463], [3.602233, 1.815305, 1.817937], [5.389908, 0.002831, 1.809658], [5.389908, 1.807026, 0.005463], [3.593954, 0.002831, 3.605612], [3.586934, 1.800006, 5.370663], [5.375204, 0.002831, 5.370663], [5.374778, 1.795986, 3.590482], [3.593954, 0.002831, 7.135714], [3.602233, 1.815305, 8.923389], [5.389908, 0.002831, 8.931668], [5.374778, 1.795986, 7.150844], [3.593954, 3.60298, 0.005463], [3.586934, 5.368031, 1.802638], [5.374778, 3.58785, 1.798618], [5.375204, 5.368031, 0.005463], [3.582914, 3.58785, 3.590482], [3.583297, 5.368031, 5.370663], [5.371068, 3.58414, 5.370663], [5.371068, 5.368031, 3.586773], [3.582914, 3.58785, 7.150844], [3.586934, 5.368031, 8.938689], [5.374778, 3.58785, 8.942708], [5.371068, 5.368031, 7.154554], [3.593954, 7.133082, 0.005463], [3.602233, 8.920757, 1.817937], [5.374778, 7.148212, 1.798618], [5.389908, 8.929036, 0.005463], [3.582914, 7.148212, 3.590482], [3.586934, 8.936056, 5.370663], [5.371068, 7.151922, 5.370663], [5.374778, 8.940076, 3.590482], [3.582914, 7.148212, 7.150844], [3.602233, 8.920757, 8.923389], [5.374778, 7.148212, 8.942708], [5.374778, 8.940076, 7.150844], [7.154959, 0.002831, 0.005463], [7.154959, 1.800006, 1.802638], [8.92001, 0.002831, 1.809658], [8.92001, 1.807026, 0.005463], [7.154959, 0.002831, 3.590908], [7.154959, 1.796369, 5.370663], [8.934714, 0.002831, 5.370663], [8.93514, 1.795986, 3.590482], [7.154959, 0.002831, 7.150418], [7.154959, 1.800006, 8.938689], [8.92001, 0.002831, 8.931668], [8.93514, 1.795986, 7.150844], [7.154959, 3.588276, 0.005463], [7.154959, 5.368031, 1.799001], [8.93514, 3.58785, 1.798618], [8.934714, 5.368031, 0.005463], [7.154959, 3.58414, 3.586773], [7.154959, 5.368031, 5.370663], [8.93885, 3.58414, 5.370663], [8.93885, 5.368031, 3.586773], [7.154959, 3.58414, 7.154554], [7.154959, 5.368031, 8.942325], [8.93514, 3.58785, 8.942708], [8.93885, 5.368031, 7.154554], [7.154959, 7.147786, 0.005463], [7.154959, 8.936056, 1.802638], [8.93514, 7.148212, 1.798618], [8.92001, 8.929036, 0.005463], [7.154959, 7.151922, 3.586773], [7.154959, 8.939693, 5.370663], [8.93885, 7.151922, 5.370663], [8.93514, 8.940076, 3.590482], [7.154959, 7.151922, 7.154554], [7.154959, 8.936056, 8.938689], [8.93514, 7.148212, 8.942708], [8.93514, 8.940076, 7.150844], [1.789759, 0.002831, 0.005463]]}, "relaxed_by_dft_angstrom": {"symbols": ["Cu", "Cu", "Cu", "Cu", "Cu", "Cu", "Cu", "Cu", "Cu", "Cu", "Cu", "Cu", "Cu", "Cu", "Cu", "Cu", "Cu", "Cu", "Cu", "Cu", "Cu", "Cu", "Cu", "Cu", "Cu", "Cu", "Cu", "Cu", "Cu", "Cu", "Cu", "Cu", "Cu", "Cu", "Cu", "Cu", "Cu", "Cu", "Cu", "Cu", "Cu", "Cu", "Cu", "Cu", "Cu", "Cu", "Cu", "Cu", "Cu", "Cu", "Cu", "Cu", "Cu", "Cu", "Cu", "Cu", "Cu", "Cu", "Cu", "Cu", "Cu", "Cu", "Cu", "Cu", "Cu", "Cu", "Cu", "Cu", "Cu", "Cu", "Cu", "Cu", "Cu", "Cu", "Cu", "Cu", "Cu", "Cu", "Cu", "Cu", "Cu", "Cu", "Cu", "Cu", "Cu", "Cu", "Cu", "Cu", "Cu", "Cu", "Cu", "Cu", "Cu", "Cu", "Cu", "Cu", "Cu", "Cu", "Cu", "Cu", "Cu", "Cu", "Cu", "Cu", "Cu", "Cu", "Cu", "Cu", "N"], "cell": [[10.7304, 0.0, 0.0], [0.0, 10.7304, 0.0], [0.0, 0.0, 10.7304]], "positions": [[-0.123533, 0.002831, 0.005463], [-0.023467, 1.816057, 1.818689], [1.789759, 0.002831, 1.918755], [1.789759, 1.916123, 0.005463], [-0.016048, 0.002831, 3.607473], [-0.008384, 1.800974, 5.370663], [1.789759, 0.002831, 5.370663], [1.789759, 1.808638, 3.607473], [-0.016048, 0.002831, 7.133853], [-0.023467, 1.816057, 8.922637], [1.789759, 0.002831, 8.822571], [1.789759, 1.808638, 7.133853], [-0.016048, 3.604841, 0.005463], [-0.008384, 5.368031, 1.803606], [1.789759, 3.604841, 1.81127], [1.789759, 5.368031, 0.005463], [-0.004515, 3.587817, 3.590449], [-0.002475, 5.368031, 5.370663], [1.789759, 3.58806, 5.370663], [1.789759, 5.368031, 3.590692], [-0.004515, 3.587817, 7.150877], [-0.008384, 5.368031, 8.93772], [1.789759, 3.604841, 8.930056], [1.789759, 5.368031, 7.150635], [-0.016048, 7.131221, 0.005463], [-0.023467, 8.920005, 1.818689], [1.789759, 7.131221, 1.81127], [1.789759, 8.819939, 0.005463], [-0.004515, 7.148245, 3.590449], [-0.008384, 8.935088, 5.370663], [1.789759, 7.148002, 5.370663], [1.789759, 8.927424, 3.607473], [-0.004515, 7.148245, 7.150877], [-0.023467, 8.920005, 8.922637], [1.789759, 7.131221, 8.930056], [1.789759, 8.927424, 7.133853], [3.703051, 0.002831, 0.005463], [3.602985, 1.816057, 1.818689], [5.391769, 0.002831, 1.81127], [5.391769, 1.808638, 0.005463], [3.595566, 0.002831, 3.607473], [3.587902, 1.800974, 5.370663], [5.374988, 0.002831, 5.370663], [5.374745, 1.797105, 3.590449], [3.595566, 0.002831, 7.133853], [3.602985, 1.816057, 8.922637], [5.391769, 0.002831, 8.930056], [5.374745, 1.797105, 7.150877], [3.595566, 3.604841, 0.005463], [3.587902, 5.368031, 1.803606], [5.374745, 3.587817, 1.799737], [5.374988, 5.368031, 0.005463], [3.584033, 3.587817, 3.590449], [3.581993, 5.368031, 5.370663], [5.371621, 3.584693, 5.370663], [5.371621, 5.368031, 3.587326], [3.584033, 3.587817, 7.150877], [3.587902, 5.368031, 8.93772], [5.374745, 3.587817, 8.941589], [5.371621, 5.368031, 7.154001], [3.595566, 7.131221, 0.005463], [3.602985, 8.920005, 1.818689], [5.374745, 7.148245, 1.799737], [5.391769, 8.927424, 0.005463], [3.584033, 7.148245, 3.590449], [3.587902, 8.935088, 5.370663], [5.371621, 7.151369, 5.370663], [5.374745, 8.938957, 3.590449], [3.584033, 7.148245, 7.150877], [3.602985, 8.920005, 8.922637], [5.374745, 7.148245, 8.941589], [5.374745, 8.938957, 7.150877], [7.154959, 0.002831, 0.005463], [7.154959, 1.800974, 1.803606], [8.918149, 0.002831, 1.81127], [8.918149, 1.808638, 0.005463], [7.154959, 0.002831, 3.590692], [7.154959, 1.795065, 5.370663], [8.93493, 0.002831, 5.370663], [8.935173, 1.797105, 3.590449], [7.154959, 0.002831, 7.150635], [7.154959, 1.800974, 8.93772], [8.918149, 0.002831, 8.930056], [8.935173, 1.797105, 7.150877], [7.154959, 3.58806, 0.005463], [7.154959, 5.368031, 1.797697], [8.935173, 3.587817, 1.799737], [8.93493, 5.368031, 0.005463], [7.154959, 3.584693, 3.587326], [7.154959, 5.368031, 5.370663], [8.938297, 3.584693, 5.370663], [8.938297, 5.368031, 3.587326], [7.154959, 3.584693, 7.154001], [7.154959, 5.368031, 8.943629], [8.935173, 3.587817, 8.941589], [8.938297, 5.368031, 7.154001], [7.154959, 7.148002, 0.005463], [7.154959, 8.935088, 1.803606], [8.935173, 7.148245, 1.799737], [8.918149, 8.927424, 0.005463], [7.154959, 7.151369, 3.587326], [7.154959, 8.940997, 5.370663], [8.938297, 7.151369, 5.370663], [8.935173, 8.938957, 3.590449], [7.154959, 7.151369, 7.154001], [7.154959, 8.935088, 8.93772], [8.935173, 7.148245, 8.941589], [8.935173, 8.938957, 7.150877], [1.789759, 0.002831, 0.005463]]}}, {"cell": "clean Σ5(210) tilt boundary", "dft_version": "0.2.0", "k_mesh": [5, 4, 2], "energy_eV": -583541.2245810655, "stress_GPa": [[1.6863, 0.0022, -0.0422], [0.0022, 2.2322, -0.0148], [-0.0422, -0.0148, 0.4077]], "total_site_moment_bohr_magnetons": 0.0, "start_made_by": "relaxation in the learned potential PET-OMat", "start_angstrom": {"symbols": ["Cu", "Cu", "Cu", "Cu", "Cu", "Cu", "Cu", "Cu", "Cu", "Cu", "Cu", "Cu", "Cu", "Cu", "Cu", "Cu", "Cu", "Cu", "Cu", "Cu", "Cu", "Cu", "Cu", "Cu", "Cu", "Cu", "Cu", "Cu", "Cu", "Cu", "Cu", "Cu", "Cu", "Cu", "Cu", "Cu", "Cu", "Cu", "Cu", "Cu", "Cu", "Cu", "Cu", "Cu", "Cu", "Cu", "Cu", "Cu", "Cu", "Cu", "Cu", "Cu", "Cu", "Cu", "Cu", "Cu", "Cu", "Cu", "Cu", "Cu", "Cu", "Cu", "Cu", "Cu", "Cu", "Cu", "Cu", "Cu", "Cu", "Cu", "Cu", "Cu", "Cu", "Cu", "Cu", "Cu", "Cu", "Cu", "Cu", "Cu", "Cu", "Cu", "Cu", "Cu", "Cu", "Cu", "Cu", "Cu"], "cell": [[7.1536, 0.0, 0.0], [0.0, 7.997968, -0.0], [1.758593, 0.866447, 18.300013]], "positions": [[3.562939, 0.94351, 14.136372], [5.345896, 2.512504, 15.267033], [3.558247, 4.099285, 15.811182], [3.557075, 1.659672, 16.693875], [5.344671, 3.305756, 17.542357], [7.162472, 0.019972, 0.011272], [1.796867, 1.599619, 0.7802], [3.584463, 3.245703, 1.628682], [3.583291, 0.806091, 2.511375], [1.795642, 2.392871, 3.055524], [1.790199, 7.960849, 4.186185], [5.35631, 2.478692, 12.999108], [3.5673, 4.066663, 12.468196], [3.568505, 1.630725, 11.571535], [5.35801, 3.269943, 10.727348], [1.781552, 0.850951, 9.980081], [3.570769, 2.452688, 9.161279], [5.359986, 4.054424, 8.342476], [1.783528, 1.635432, 7.595209], [3.573033, 3.27465, 6.751022], [3.574239, 0.838712, 5.854361], [1.785228, 2.426683, 5.32345], [5.351339, 4.942494, 14.136372], [7.134296, 6.511488, 15.267033], [5.346647, 8.098268, 15.811182], [5.345475, 5.658656, 16.693875], [7.133071, 7.30474, 17.542357], [1.797272, 4.018956, 0.011272], [3.585267, 5.598603, 0.7802], [5.372863, 7.244687, 1.628682], [5.371691, 4.805074, 2.511375], [3.584042, 6.391855, 3.055524], [3.578599, 3.961865, 4.186185], [7.14471, 6.477676, 12.999108], [5.3557, 8.065647, 12.468196], [5.356905, 5.629709, 11.571535], [7.14641, 7.268927, 10.727348], [3.569952, 4.849935, 9.980081], [5.359169, 6.451671, 9.161279], [7.148386, 8.053408, 8.342476], [3.571928, 5.634416, 7.595209], [5.361433, 7.273634, 6.751022], [5.362639, 4.837696, 5.854361], [3.573628, 6.425667, 5.32345], [7.139739, 0.94351, 14.136372], [1.769096, 2.512504, 15.267033], [7.135047, 4.099285, 15.811182], [7.133875, 1.659672, 16.693875], [1.767871, 3.305756, 17.542357], [3.585672, 0.019972, 0.011272], [5.373667, 1.599619, 0.7802], [7.161263, 3.245703, 1.628682], [7.160091, 0.806091, 2.511375], [5.372442, 2.392871, 3.055524], [5.366999, 7.960849, 4.186185], [1.77951, 2.478692, 12.999108], [7.1441, 4.066663, 12.468196], [7.145305, 1.630725, 11.571535], [1.78121, 3.269943, 10.727348], [5.358352, 0.850951, 9.980081], [7.147569, 2.452688, 9.161279], [1.783186, 4.054424, 8.342476], [5.360328, 1.635432, 7.595209], [7.149833, 3.27465, 6.751022], [7.151039, 0.838712, 5.854361], [5.362028, 2.426683, 5.32345], [1.774539, 4.942494, 14.136372], [3.557496, 6.511488, 15.267033], [1.769847, 8.098268, 15.811182], [1.768675, 5.658656, 16.693875], [3.556271, 7.30474, 17.542357], [5.374072, 4.018956, 0.011272], [7.162067, 5.598603, 0.7802], [1.796063, 7.244687, 1.628682], [1.794891, 4.805074, 2.511375], [7.160842, 6.391855, 3.055524], [7.155399, 3.961865, 4.186185], [3.56791, 6.477676, 12.999108], [1.7789, 8.065647, 12.468196], [1.780105, 5.629709, 11.571535], [3.56961, 7.268927, 10.727348], [7.146752, 4.849935, 9.980081], [1.782369, 6.451671, 9.161279], [3.571586, 8.053408, 8.342476], [7.148728, 5.634416, 7.595209], [1.784633, 7.273634, 6.751022], [1.785839, 4.837696, 5.854361], [7.150428, 6.425667, 5.32345]]}, "relaxed_by_dft_angstrom": {"symbols": ["Cu", "Cu", "Cu", "Cu", "Cu", "Cu", "Cu", "Cu", "Cu", "Cu", "Cu", "Cu", "Cu", "Cu", "Cu", "Cu", "Cu", "Cu", "Cu", "Cu", "Cu", "Cu", "Cu", "Cu", "Cu", "Cu", "Cu", "Cu", "Cu", "Cu", "Cu", "Cu", "Cu", "Cu", "Cu", "Cu", "Cu", "Cu", "Cu", "Cu", "Cu", "Cu", "Cu", "Cu", "Cu", "Cu", "Cu", "Cu", "Cu", "Cu", "Cu", "Cu", "Cu", "Cu", "Cu", "Cu", "Cu", "Cu", "Cu", "Cu", "Cu", "Cu", "Cu", "Cu", "Cu", "Cu", "Cu", "Cu", "Cu", "Cu", "Cu", "Cu", "Cu", "Cu", "Cu", "Cu", "Cu", "Cu", "Cu", "Cu", "Cu", "Cu", "Cu", "Cu", "Cu", "Cu", "Cu", "Cu"], "cell": [[7.1536, 0.0, 0.0], [0.0, 7.997968, 0.0], [1.758593, 0.866447, 18.300013]], "positions": [[3.562939, 0.94351, 14.136372], [5.345896, 2.512504, 15.267033], [3.558247, 4.099284, 15.811182], [3.557075, 1.659672, 16.693875], [5.344671, 3.305756, 17.542357], [7.162473, 0.019972, 0.011272], [1.796867, 1.599619, 0.7802], [3.584463, 3.245703, 1.628682], [3.583291, 0.806091, 2.511375], [1.795642, 2.392871, 3.055524], [1.790199, 7.960849, 4.186185], [5.35631, 2.478692, 12.999108], [3.5673, 4.066663, 12.468196], [3.568505, 1.630725, 11.571535], [5.35801, 3.269943, 10.727348], [1.781552, 0.850951, 9.980081], [3.570769, 2.452687, 9.161279], [5.359986, 4.054424, 8.342476], [1.783528, 1.635432, 7.595209], [3.573033, 3.27465, 6.751022], [3.574239, 0.838712, 5.854361], [1.785228, 2.426683, 5.32345], [5.351339, 4.942494, 14.136372], [7.134296, 6.511488, 15.267033], [5.346647, 8.098268, 15.811182], [5.345475, 5.658656, 16.693875], [7.133071, 7.30474, 17.542357], [1.797273, 4.018956, 0.011272], [3.585267, 5.598603, 0.7802], [5.372863, 7.244687, 1.628682], [5.371691, 4.805075, 2.511375], [3.584042, 6.391855, 3.055524], [3.578599, 3.961865, 4.186185], [7.14471, 6.477676, 12.999108], [5.3557, 8.065647, 12.468196], [5.356905, 5.629709, 11.571535], [7.14641, 7.268927, 10.727348], [3.569952, 4.849935, 9.980081], [5.359169, 6.451672, 9.161279], [7.148386, 8.053408, 8.342476], [3.571928, 5.634416, 7.595209], [5.361433, 7.273634, 6.751022], [5.362639, 4.837696, 5.854361], [3.573628, 6.425667, 5.32345], [7.139739, 0.94351, 14.136372], [1.769096, 2.512504, 15.267033], [7.135047, 4.099284, 15.811182], [7.133875, 1.659672, 16.693875], [1.767871, 3.305756, 17.542357], [3.585673, 0.019972, 0.011272], [5.373667, 1.599619, 0.7802], [7.161263, 3.245703, 1.628682], [7.160091, 0.806091, 2.511375], [5.372442, 2.392871, 3.055524], [5.366999, 7.960849, 4.186185], [1.77951, 2.478692, 12.999108], [7.1441, 4.066663, 12.468196], [7.145305, 1.630725, 11.571535], [1.78121, 3.269943, 10.727348], [5.358352, 0.850951, 9.980081], [7.147569, 2.452687, 9.161279], [1.783186, 4.054424, 8.342476], [5.360328, 1.635432, 7.595209], [7.149833, 3.27465, 6.751022], [7.151039, 0.838712, 5.854361], [5.362028, 2.426683, 5.32345], [1.774539, 4.942494, 14.136372], [3.557496, 6.511488, 15.267033], [1.769847, 8.098268, 15.811182], [1.768675, 5.658656, 16.693875], [3.556271, 7.30474, 17.542357], [5.374073, 4.018956, 0.011272], [7.162067, 5.598603, 0.7802], [1.796063, 7.244687, 1.628682], [1.794891, 4.805075, 2.511375], [7.160842, 6.391855, 3.055524], [7.155399, 3.961865, 4.186185], [3.56791, 6.477676, 12.999108], [1.7789, 8.065647, 12.468196], [1.780105, 5.629709, 11.571535], [3.56961, 7.268927, 10.727348], [7.146752, 4.849935, 9.980081], [1.782369, 6.451672, 9.161279], [3.571586, 8.053408, 8.342476], [7.148728, 5.634416, 7.595209], [1.784633, 7.273634, 6.751022], [1.785839, 4.837696, 5.854361], [7.150428, 6.425667, 5.32345]]}}, {"cell": "Σ5(210) tilt boundary with one N", "site": "interstitial, 6 neighbours at 1.94–1.98 Å and the next at 3.24", "energy_from_the_grain_eV": -0.872, "k_mesh": [5, 4, 2], "energy_eV": -583924.9130222413, "stress_GPa": [[0.8249, -0.0049, -0.0415], [-0.0049, 0.955, 0.0205], [-0.0415, 0.0205, -0.9627]], "total_site_moment_bohr_magnetons": 0.0, "start_made_by": "relaxation in the learned potential PET-OMat", "start_angstrom": {"symbols": ["Cu", "Cu", "Cu", "Cu", "Cu", "Cu", "Cu", "Cu", "Cu", "Cu", "Cu", "Cu", "Cu", "Cu", "Cu", "Cu", "Cu", "Cu", "Cu", "Cu", "Cu", "Cu", "Cu", "Cu", "Cu", "Cu", "Cu", "Cu", "Cu", "Cu", "Cu", "Cu", "Cu", "Cu", "Cu", "Cu", "Cu", "Cu", "Cu", "Cu", "Cu", "Cu", "Cu", "Cu", "Cu", "Cu", "Cu", "Cu", "Cu", "Cu", "Cu", "Cu", "Cu", "Cu", "Cu", "Cu", "Cu", "Cu", "Cu", "Cu", "Cu", "Cu", "Cu", "Cu", "Cu", "Cu", "Cu", "Cu", "Cu", "Cu", "Cu", "Cu", "Cu", "Cu", "Cu", "Cu", "Cu", "Cu", "Cu", "Cu", "Cu", "Cu", "Cu", "Cu", "Cu", "Cu", "Cu", "Cu", "N"], "cell": [[7.1536, 0.0, 0.0], [0.0, 7.997968, 0.0], [1.758593, 0.866447, 18.300013]], "positions": [[3.729475, 0.849717, 14.14017], [5.346144, 2.490705, 15.285281], [3.572522, 4.091417, 15.86259], [3.566213, 1.662627, 16.759949], [5.343667, 3.293574, 17.573078], [7.161882, 0.010937, 0.044122], [1.794833, 1.592877, 0.817266], [3.583367, 3.240852, 1.653508], [3.582095, 0.805314, 2.540513], [1.794491, 2.393897, 3.073733], [1.788984, 7.965287, 4.197926], [5.356792, 2.479678, 12.994149], [3.584823, 4.082695, 12.423612], [3.579115, 1.65552, 11.51607], [5.358881, 3.278251, 10.708798], [1.782152, 0.860508, 9.960339], [3.571214, 2.467451, 9.134267], [5.360416, 4.068194, 8.327231], [1.784085, 1.649778, 7.587402], [3.573931, 3.29538, 6.74201], [3.57424, 0.859287, 5.84391], [1.785625, 2.447365, 5.330926], [5.351548, 4.90036, 14.143269], [7.104041, 6.461681, 15.285715], [5.345461, 8.072613, 15.918726], [5.344697, 5.642911, 16.745302], [7.144724, 7.286046, 17.570048], [1.797203, 4.008412, 0.051055], [3.58464, 5.59227, 0.806069], [5.374953, 7.239037, 1.653883], [5.370142, 4.804919, 2.534729], [3.583606, 6.391679, 3.068965], [3.578929, 3.96828, 4.193573], [7.115334, 6.451828, 12.998074], [5.356202, 8.062254, 12.372319], [5.358082, 5.637025, 11.533382], [7.160031, 7.270898, 10.714907], [3.570852, 4.859524, 9.954815], [5.35974, 6.465625, 9.148018], [7.151369, 8.065701, 8.328846], [3.573538, 5.650113, 7.587434], [5.361872, 7.291429, 6.748497], [5.362793, 4.859854, 5.845126], [3.573483, 6.447162, 5.32896], [6.973057, 0.849324, 14.14541], [1.766425, 2.558656, 15.313309], [7.11878, 4.092327, 15.864323], [7.122964, 1.662294, 16.760695], [1.766972, 3.307041, 17.578028], [3.584713, 0.005447, 0.061124], [5.373834, 1.592842, 0.816976], [7.160572, 3.241257, 1.654636], [7.15956, 0.804989, 2.536913], [5.371879, 2.393476, 3.072592], [5.368096, 7.965753, 4.197838], [1.782948, 2.547957, 12.96363], [7.129106, 4.081958, 12.426082], [7.136771, 1.655934, 11.517465], [1.781598, 3.291359, 10.701733], [5.359263, 0.854988, 9.945942], [7.148383, 2.467304, 9.134484], [1.783676, 4.068693, 8.324698], [5.360724, 1.64872, 7.583522], [7.1497, 3.295509, 6.742477], [7.15172, 0.859458, 5.845049], [5.362614, 2.447603, 5.329292], [1.774872, 4.940879, 14.142479], [3.586984, 6.461766, 15.285276], [1.768744, 8.056358, 15.871812], [1.76829, 5.642437, 16.710616], [3.543681, 7.285994, 17.570262], [5.372803, 4.008541, 0.051387], [7.16142, 5.583471, 0.804588], [1.792453, 7.238746, 1.654174], [1.794939, 4.805332, 2.535477], [7.159565, 6.38918, 3.068753], [7.155184, 3.968249, 4.19469], [3.598584, 6.451169, 12.997668], [1.780486, 8.048759, 12.420093], [1.780451, 5.635659, 11.570656], [3.55707, 7.270441, 10.714475], [7.1473, 4.859383, 9.954898], [1.782768, 6.456433, 9.149124], [3.56983, 8.065743, 8.328623], [7.148087, 5.650063, 7.587519], [1.784951, 7.291036, 6.750363], [1.786419, 4.859431, 5.844698], [7.151609, 6.446386, 5.328935], [1.774068, 9.009301, 14.144965]]}, "relaxed_by_dft_angstrom": {"symbols": ["Cu", "Cu", "Cu", "Cu", "Cu", "Cu", "Cu", "Cu", "Cu", "Cu", "Cu", "Cu", "Cu", "Cu", "Cu", "Cu", "Cu", "Cu", "Cu", "Cu", "Cu", "Cu", "Cu", "Cu", "Cu", "Cu", "Cu", "Cu", "Cu", "Cu", "Cu", "Cu", "Cu", "Cu", "Cu", "Cu", "Cu", "Cu", "Cu", "Cu", "Cu", "Cu", "Cu", "Cu", "Cu", "Cu", "Cu", "Cu", "Cu", "Cu", "Cu", "Cu", "Cu", "Cu", "Cu", "Cu", "Cu", "Cu", "Cu", "Cu", "Cu", "Cu", "Cu", "Cu", "Cu", "Cu", "Cu", "Cu", "Cu", "Cu", "Cu", "Cu", "Cu", "Cu", "Cu", "Cu", "Cu", "Cu", "Cu", "Cu", "Cu", "Cu", "Cu", "Cu", "Cu", "Cu", "Cu", "Cu", "N"], "cell": [[7.1536, 0.0, 0.0], [0.0, 7.997968, 0.0], [1.758593, 0.866447, 18.300013]], "positions": [[3.734008, 0.850915, 14.142636], [5.345495, 2.493535, 15.288526], [3.572905, 4.09213, 15.879718], [3.564377, 1.66003, 16.760155], [5.343668, 3.293455, 17.574242], [7.161988, 0.010811, 0.047043], [1.795908, 1.593235, 0.816985], [3.583122, 3.240905, 1.659215], [3.581299, 0.807794, 2.531535], [1.793904, 2.395517, 3.075838], [1.788063, 7.972379, 4.199005], [5.35715, 2.479398, 12.991092], [3.587301, 4.083063, 12.413408], [3.577846, 1.650928, 11.513856], [5.358733, 3.274426, 10.708494], [1.782204, 0.857889, 9.956873], [3.572957, 2.464059, 9.130759], [5.360828, 4.06545, 8.323325], [1.784381, 1.651636, 7.586163], [3.574322, 3.295027, 6.739783], [3.572861, 0.862516, 5.854622], [1.785066, 2.449621, 5.328576], [5.352043, 4.903734, 14.14357], [7.102511, 6.456095, 15.283766], [5.345695, 8.068278, 15.924013], [5.344472, 5.64477, 16.746873], [7.146, 7.284206, 17.569324], [1.796575, 4.007744, 0.058389], [3.583404, 5.592192, 0.807224], [5.372634, 7.237732, 1.656495], [5.368495, 4.808396, 2.531813], [3.582878, 6.396513, 3.071242], [3.57792, 3.972844, 4.195007], [7.116029, 6.448085, 12.996865], [5.356854, 8.057428, 12.366862], [5.357754, 5.638715, 11.533036], [7.161039, 7.26645, 10.710943], [3.571791, 4.855222, 9.952346], [5.361135, 6.461035, 9.145447], [7.150478, 8.063875, 8.32468], [3.575028, 5.651849, 7.586388], [5.363028, 7.2922, 6.745544], [5.362477, 4.862704, 5.857519], [3.573067, 6.451195, 5.327777], [6.968266, 0.849437, 14.146635], [1.767186, 2.568363, 15.317045], [7.117792, 4.092361, 15.881366], [7.125034, 1.65993, 16.760104], [1.76681, 3.304692, 17.584056], [3.584125, 0.00445, 0.059539], [5.372095, 1.592188, 0.816373], [7.160687, 3.244994, 1.659578], [7.160388, 0.808775, 2.524511], [5.372051, 2.394502, 3.073664], [5.368918, 7.974899, 4.199599], [1.782556, 2.559541, 12.956061], [7.127346, 4.082627, 12.413819], [7.138363, 1.650962, 11.515288], [1.782113, 3.284763, 10.693546], [5.359557, 0.851529, 9.945787], [7.147053, 2.463768, 9.132962], [1.783932, 4.068729, 8.321898], [5.360977, 1.649049, 7.581213], [7.149669, 3.294883, 6.740726], [7.152931, 0.862254, 5.854493], [5.363269, 2.449664, 5.326502], [1.774368, 4.941592, 14.142796], [3.587214, 6.456687, 15.284215], [1.768253, 8.050973, 15.871553], [1.767868, 5.639448, 16.711685], [3.541883, 7.28432, 17.568885], [5.37266, 4.008011, 0.058216], [7.160979, 5.585141, 0.805193], [1.79402, 7.237035, 1.654929], [1.795731, 4.808511, 2.532475], [7.159598, 6.39564, 3.06888], [7.155873, 3.976669, 4.194578], [3.599413, 6.448108, 12.998018], [1.780112, 8.041419, 12.417628], [1.781643, 5.62713, 11.571895], [3.556123, 7.264925, 10.711072], [7.146594, 4.855605, 9.952565], [1.782883, 6.452171, 9.149475], [3.571173, 8.062483, 8.325745], [7.147562, 5.651202, 7.58579], [1.784043, 7.29147, 6.751016], [1.786697, 4.862708, 5.859295], [7.152395, 6.448182, 5.326663], [1.774206, 9.020808, 14.142008]]}}, {"cell": "Σ5(210) tilt boundary with one N", "site": "interstitial, 5 neighbours at 1.92–1.95 Å and the next at 2.87", "energy_from_the_grain_eV": -0.718, "k_mesh": [5, 4, 2], "energy_eV": -583924.7730633646, "stress_GPa": [[0.761, -0.0411, -0.065], [-0.0411, 1.0291, 0.0701], [-0.065, 0.0701, -0.6405]], "total_site_moment_bohr_magnetons": 0.0, "start_made_by": "relaxation in the learned potential PET-OMat", "start_angstrom": {"symbols": ["Cu", "Cu", "Cu", "Cu", "Cu", "Cu", "Cu", "Cu", "Cu", "Cu", "Cu", "Cu", "Cu", "Cu", "Cu", "Cu", "Cu", "Cu", "Cu", "Cu", "Cu", "Cu", "Cu", "Cu", "Cu", "Cu", "Cu", "Cu", "Cu", "Cu", "Cu", "Cu", "Cu", "Cu", "Cu", "Cu", "Cu", "Cu", "Cu", "Cu", "Cu", "Cu", "Cu", "Cu", "Cu", "Cu", "Cu", "Cu", "Cu", "Cu", "Cu", "Cu", "Cu", "Cu", "Cu", "Cu", "Cu", "Cu", "Cu", "Cu", "Cu", "Cu", "Cu", "Cu", "Cu", "Cu", "Cu", "Cu", "Cu", "Cu", "Cu", "Cu", "Cu", "Cu", "Cu", "Cu", "Cu", "Cu", "Cu", "Cu", "Cu", "Cu", "Cu", "Cu", "Cu", "Cu", "Cu", "Cu", "N"], "cell": [[7.1536, 0.0, 0.0], [0.0, 7.997968, 0.0], [1.758593, 0.866447, 18.300013]], "positions": [[3.567205, 0.947911, 14.139656], [5.347185, 2.520051, 15.264429], [3.558469, 4.105021, 15.804844], [3.561384, 1.667032, 16.686216], [5.347534, 3.318614, 17.530185], [7.164094, 0.032708, -0.011736], [1.790117, 1.622516, 0.758797], [3.579693, 3.240238, 1.608913], [3.578167, 0.846916, 2.499918], [1.757675, 2.380582, 3.049996], [1.766817, 7.994444, 4.191513], [5.360482, 2.477152, 13.002117], [3.570571, 4.063832, 12.484078], [3.571402, 1.627846, 11.586859], [5.360466, 3.271849, 10.737825], [1.787986, 0.848751, 10.00076], [3.575118, 2.452517, 9.185953], [5.361058, 4.061417, 8.349953], [1.780369, 1.644454, 7.627731], [3.571799, 3.255634, 6.781469], [3.570992, 0.863774, 5.879075], [1.752047, 2.399557, 5.339455], [5.355225, 4.946623, 14.13867], [7.136846, 6.517116, 15.266832], [5.347819, 8.102772, 15.806103], [5.349557, 5.66733, 16.686622], [7.132466, 7.316218, 17.533014], [1.799731, 4.03282, -0.009764], [3.581352, 5.614728, 0.764217], [5.380588, 7.267731, 1.607558], [5.403067, 4.816573, 2.50827], [3.547015, 6.468071, 3.02814], [3.484921, 3.743995, 4.189131], [7.148019, 6.474329, 13.005736], [5.358452, 8.062402, 12.482974], [5.361113, 5.62662, 11.583988], [7.148919, 7.268057, 10.745201], [3.575298, 4.849444, 9.999842], [5.362295, 6.451013, 9.182386], [7.15401, 8.054615, 8.374331], [3.57159, 5.638583, 7.62138], [5.371871, 7.283333, 6.783168], [5.397732, 4.828736, 5.876773], [3.549734, 6.483465, 5.353886], [7.139645, 0.947717, 14.139538], [1.770107, 2.516582, 15.266476], [7.136954, 4.106998, 15.811239], [7.133095, 1.667246, 16.685052], [1.764859, 3.320081, 17.527625], [3.58786, 0.035856, 0.003329], [5.372563, 1.615935, 0.761441], [7.15558, 3.256831, 1.60516], [7.160433, 0.808746, 2.461567], [5.399777, 2.379794, 3.047456], [5.422177, 8.062495, 4.191389], [1.781465, 2.47639, 13.004985], [7.146879, 4.0639, 12.481173], [7.149157, 1.62601, 11.585149], [1.784975, 3.269849, 10.74359], [5.36119, 0.850119, 10.001652], [7.14938, 2.453873, 9.189882], [1.789239, 4.056922, 8.372009], [5.362822, 1.640449, 7.626137], [7.1481, 3.270767, 6.78549], [7.15466, 0.826586, 5.917239], [5.392292, 2.394387, 5.340073], [1.776277, 4.945402, 14.139558], [3.559352, 6.515264, 15.265794], [1.771045, 8.103814, 15.799013], [1.768281, 5.668674, 16.689644], [3.553311, 7.3168, 17.530009], [5.371467, 4.038062, 0.018518], [7.157459, 5.617009, 0.773106], [1.803093, 7.273191, 1.59875], [1.779482, 4.80186, 2.456996], [7.205331, 6.42677, 3.051628], [7.225889, 3.957153, 4.191253], [3.57147, 6.475427, 13.003531], [1.782118, 8.062156, 12.484482], [1.783783, 5.626992, 11.58452], [3.57323, 7.267421, 10.739602], [7.149878, 4.849349, 9.997177], [1.782352, 6.451684, 9.184661], [3.577279, 8.057394, 8.361055], [7.147908, 5.639698, 7.612929], [1.796917, 7.284647, 6.786657], [1.774397, 4.82231, 5.918244], [7.192906, 6.445501, 5.335985], [4.566803, 5.322431, 4.19114]]}, "relaxed_by_dft_angstrom": {"symbols": ["Cu", "Cu", "Cu", "Cu", "Cu", "Cu", "Cu", "Cu", "Cu", "Cu", "Cu", "Cu", "Cu", "Cu", "Cu", "Cu", "Cu", "Cu", "Cu", "Cu", "Cu", "Cu", "Cu", "Cu", "Cu", "Cu", "Cu", "Cu", "Cu", "Cu", "Cu", "Cu", "Cu", "Cu", "Cu", "Cu", "Cu", "Cu", "Cu", "Cu", "Cu", "Cu", "Cu", "Cu", "Cu", "Cu", "Cu", "Cu", "Cu", "Cu", "Cu", "Cu", "Cu", "Cu", "Cu", "Cu", "Cu", "Cu", "Cu", "Cu", "Cu", "Cu", "Cu", "Cu", "Cu", "Cu", "Cu", "Cu", "Cu", "Cu", "Cu", "Cu", "Cu", "Cu", "Cu", "Cu", "Cu", "Cu", "Cu", "Cu", "Cu", "Cu", "Cu", "Cu", "Cu", "Cu", "Cu", "Cu", "N"], "cell": [[7.1536, 0.0, 0.0], [0.0, 7.997968, 0.0], [1.758593, 0.866447, 18.300013]], "positions": [[3.56464, 0.940399, 14.140431], [5.344332, 2.512918, 15.260807], [3.557469, 4.099096, 15.814002], [3.562753, 1.665223, 16.685419], [5.348634, 3.314611, 17.528637], [7.161634, 0.034998, -0.019435], [1.789249, 1.6269, 0.756733], [3.582033, 3.243171, 1.607193], [3.579794, 0.857375, 2.488637], [1.757407, 2.385675, 3.049993], [1.764842, 8.005587, 4.191475], [5.360993, 2.473083, 13.00272], [3.56865, 4.058507, 12.477601], [3.569035, 1.626608, 11.590943], [5.358592, 3.267507, 10.738627], [1.788513, 0.848266, 10.000297], [3.57632, 2.453138, 9.18594], [5.362559, 4.063208, 8.349502], [1.780819, 1.649695, 7.629385], [3.575908, 3.257562, 6.782122], [3.574552, 0.870146, 5.888918], [1.753879, 2.398777, 5.339532], [5.350454, 4.938118, 14.13983], [7.134911, 6.508677, 15.262764], [5.345902, 8.096665, 15.816438], [5.348041, 5.665327, 16.682574], [7.131, 7.312859, 17.529473], [1.800097, 4.032555, -0.017178], [3.582403, 5.616532, 0.761092], [5.38444, 7.268582, 1.603988], [5.408294, 4.820177, 2.513974], [3.543693, 6.485502, 3.022761], [3.483899, 3.753508, 4.191448], [7.14488, 6.472816, 13.005904], [5.353856, 8.058442, 12.472714], [5.359699, 5.623836, 11.5893], [7.147284, 7.264816, 10.74516], [3.574448, 4.848938, 10.005631], [5.361432, 6.449563, 9.186331], [7.151243, 8.057113, 8.378491], [3.574158, 5.640668, 7.626093], [5.374968, 7.282927, 6.78521], [5.403006, 4.832516, 5.866946], [3.543563, 6.495286, 5.359496], [7.135547, 0.938251, 14.139915], [1.76935, 2.509277, 15.26808], [7.13289, 4.099151, 15.818523], [7.129359, 1.664597, 16.680814], [1.761961, 3.318784, 17.527702], [3.589035, 0.035916, 0.003423], [5.372867, 1.617997, 0.761093], [7.156661, 3.262009, 1.608254], [7.162036, 0.810174, 2.449085], [5.404549, 2.379807, 3.048681], [5.432845, 8.073382, 4.192408], [1.77774, 2.471682, 13.009387], [7.145058, 4.061003, 12.474536], [7.148481, 1.624114, 11.58427], [1.783564, 3.265322, 10.746863], [5.358289, 0.849798, 10.003678], [7.147859, 2.454921, 9.18872], [1.789656, 4.057336, 8.377894], [5.364522, 1.643231, 7.625668], [7.149565, 3.274232, 6.780512], [7.156638, 0.824999, 5.928007], [5.398036, 2.392237, 5.337927], [1.77161, 4.935954, 14.139515], [3.557296, 6.507833, 15.264254], [1.768834, 8.097237, 15.806943], [1.76597, 5.665532, 16.685389], [3.552899, 7.314053, 17.527624], [5.371268, 4.0395, 0.015243], [7.15697, 5.619003, 0.771581], [1.801181, 7.278605, 1.59363], [1.783989, 4.806711, 2.434585], [7.213017, 6.430083, 3.052142], [7.247482, 3.959128, 4.18984], [3.567451, 6.47025, 13.005676], [1.779567, 8.058124, 12.473006], [1.78161, 5.623164, 11.588257], [3.571465, 7.265035, 10.740693], [7.148333, 4.847038, 10.002244], [1.781789, 6.450341, 9.188883], [3.579079, 8.057827, 8.360358], [7.14657, 5.642719, 7.616001], [1.795466, 7.28947, 6.79237], [1.778463, 4.823094, 5.940624], [7.202672, 6.445352, 5.337746], [4.557718, 5.34178, 4.188405]]}}, {"cell": "Σ5(210) tilt boundary with one N", "site": "interstitial, 7 neighbours at 2.02–2.14 Å and the next at 2.89", "energy_from_the_grain_eV": -0.68, "k_mesh": [5, 4, 2], "energy_eV": -583924.7453474894, "stress_GPa": [[1.3326, -0.0084, -0.0601], [-0.0084, 1.4375, 0.0337], [-0.0601, 0.0337, -0.2827]], "total_site_moment_bohr_magnetons": 0.0, "start_made_by": "relaxation in the learned potential PET-OMat", "start_angstrom": {"symbols": ["Cu", "Cu", "Cu", "Cu", "Cu", "Cu", "Cu", "Cu", "Cu", "Cu", "Cu", "Cu", "Cu", "Cu", "Cu", "Cu", "Cu", "Cu", "Cu", "Cu", "Cu", "Cu", "Cu", "Cu", "Cu", "Cu", "Cu", "Cu", "Cu", "Cu", "Cu", "Cu", "Cu", "Cu", "Cu", "Cu", "Cu", "Cu", "Cu", "Cu", "Cu", "Cu", "Cu", "Cu", "Cu", "Cu", "Cu", "Cu", "Cu", "Cu", "Cu", "Cu", "Cu", "Cu", "Cu", "Cu", "Cu", "Cu", "Cu", "Cu", "Cu", "Cu", "Cu", "Cu", "Cu", "Cu", "Cu", "Cu", "Cu", "Cu", "Cu", "Cu", "Cu", "Cu", "Cu", "Cu", "Cu", "Cu", "Cu", "Cu", "Cu", "Cu", "Cu", "Cu", "Cu", "Cu", "Cu", "Cu", "N"], "cell": [[7.1536, 0.0, 0.0], [0.0, 7.997968, 0.0], [1.758593, 0.866447, 18.300013]], "positions": [[3.561166, 0.949, 14.154867], [5.345659, 2.516673, 15.282009], [3.557068, 4.105414, 15.811405], [3.556311, 1.669855, 16.708388], [5.344271, 3.316929, 17.548353], [7.161948, 0.039059, 0.043991], [1.799516, 1.615224, 0.788125], [3.583682, 3.238746, 1.660396], [3.582065, 0.825525, 2.541195], [1.772837, 2.42178, 3.059684], [1.837432, 7.849523, 4.200644], [5.35652, 2.483783, 13.019098], [3.567519, 4.07279, 12.493896], [3.568996, 1.636276, 11.595428], [5.35754, 3.277296, 10.755502], [1.782252, 0.858287, 10.00205], [3.571013, 2.459176, 9.192372], [5.345105, 4.062473, 8.377047], [1.787095, 1.64678, 7.623286], [3.573275, 3.263613, 6.751888], [3.573777, 0.853466, 5.856038], [1.760321, 2.452515, 5.355837], [5.352262, 4.953498, 14.149206], [7.136156, 6.520265, 15.27895], [5.346425, 8.10513, 15.821768], [5.345391, 5.666101, 16.698212], [7.130911, 7.320211, 17.549683], [1.80936, 4.029879, 0.009335], [3.584829, 5.611867, 0.779848], [5.37037, 7.262274, 1.637753], [5.35877, 4.825478, 2.482551], [3.582681, 6.390126, 3.063871], [3.57918, 3.971244, 4.20299], [7.144778, 6.487169, 13.011804], [5.35504, 8.071724, 12.487988], [5.356987, 5.637059, 11.590685], [7.146287, 7.278902, 10.740147], [3.570027, 4.857146, 10.008685], [5.358011, 6.463715, 9.187131], [7.148511, 8.069219, 8.346203], [3.572336, 5.64639, 7.628583], [5.361955, 7.286993, 6.77301], [5.349439, 4.85321, 5.917474], [3.574006, 6.418488, 5.348314], [7.141562, 0.94808, 14.153484], [1.768633, 2.51488, 15.277795], [7.13548, 4.105487, 15.811759], [7.133729, 1.669767, 16.708468], [1.767511, 3.31164, 17.538693], [3.585018, 0.033072, 0.022789], [5.369942, 1.615121, 0.788091], [7.161147, 3.285569, 1.567969], [7.160183, 0.78841, 2.557852], [5.39381, 2.421441, 3.059025], [5.318869, 7.851145, 4.201209], [1.778764, 2.48381, 13.016134], [7.143444, 4.073675, 12.49136], [7.144511, 1.634065, 11.596089], [1.781577, 3.277298, 10.754298], [5.357671, 0.85814, 10.001693], [7.147272, 2.454135, 9.200908], [1.798219, 4.062574, 8.376529], [5.356889, 1.646606, 7.622633], [7.149453, 3.309443, 6.848659], [7.150713, 0.812319, 5.842022], [5.387136, 2.451441, 5.355421], [1.773936, 4.952476, 14.148404], [3.555056, 6.520084, 15.280647], [1.769251, 8.107468, 15.835604], [1.767934, 5.665228, 16.701897], [3.557317, 7.320278, 17.550073], [5.361165, 4.029553, 0.009883], [7.161176, 5.622529, 0.773264], [1.796581, 7.261743, 1.637659], [1.806386, 4.825721, 2.48242], [7.159216, 6.374557, 3.064298], [7.154985, 4.085535, 4.202094], [3.567475, 6.484921, 13.014959], [1.779334, 8.071729, 12.486386], [1.779886, 5.63671, 11.590511], [3.569539, 7.278171, 10.748206], [7.146904, 4.855619, 10.005231], [1.783564, 6.463716, 9.186952], [3.571553, 8.063087, 8.362897], [7.148626, 5.65504, 7.634875], [1.784035, 7.286686, 6.773098], [1.798729, 4.853472, 5.918122], [7.15035, 6.395741, 5.342092], [7.155751, 2.059716, 4.197693]]}, "relaxed_by_dft_angstrom": {"symbols": ["Cu", "Cu", "Cu", "Cu", "Cu", "Cu", "Cu", "Cu", "Cu", "Cu", "Cu", "Cu", "Cu", "Cu", "Cu", "Cu", "Cu", "Cu", "Cu", "Cu", "Cu", "Cu", "Cu", "Cu", "Cu", "Cu", "Cu", "Cu", "Cu", "Cu", "Cu", "Cu", "Cu", "Cu", "Cu", "Cu", "Cu", "Cu", "Cu", "Cu", "Cu", "Cu", "Cu", "Cu", "Cu", "Cu", "Cu", "Cu", "Cu", "Cu", "Cu", "Cu", "Cu", "Cu", "Cu", "Cu", "Cu", "Cu", "Cu", "Cu", "Cu", "Cu", "Cu", "Cu", "Cu", "Cu", "Cu", "Cu", "Cu", "Cu", "Cu", "Cu", "Cu", "Cu", "Cu", "Cu", "Cu", "Cu", "Cu", "Cu", "Cu", "Cu", "Cu", "Cu", "Cu", "Cu", "Cu", "Cu", "N"], "cell": [[7.1536, 0.0, 0.0], [0.0, 7.997968, 0.0], [1.758593, 0.866447, 18.300013]], "positions": [[3.561129, 0.944383, 14.154166], [5.347002, 2.511914, 15.280798], [3.557787, 4.101252, 15.822089], [3.557433, 1.668723, 16.706384], [5.345067, 3.314659, 17.54919], [7.161226, 0.039151, 0.040468], [1.793619, 1.617741, 0.789555], [3.582885, 3.238194, 1.662709], [3.582341, 0.830226, 2.529531], [1.768109, 2.42449, 3.061683], [1.842689, 7.848384, 4.198549], [5.356031, 2.481496, 13.020634], [3.566972, 4.069738, 12.484242], [3.569014, 1.635072, 11.597308], [5.356604, 3.275895, 10.756545], [1.7837, 0.858947, 10.003544], [3.571256, 2.459267, 9.192026], [5.343781, 4.063701, 8.377573], [1.782162, 1.65105, 7.622722], [3.573451, 3.261512, 6.74748], [3.573161, 0.857609, 5.862446], [1.752309, 2.456126, 5.35586], [5.35289, 4.946508, 14.149385], [7.137031, 6.514586, 15.276517], [5.346755, 8.099969, 15.830222], [5.346523, 5.664156, 16.696657], [7.13086, 7.317945, 17.548493], [1.809517, 4.030538, 0.009024], [3.584411, 5.614682, 0.779393], [5.370307, 7.266126, 1.63986], [5.359586, 4.827824, 2.471723], [3.581762, 6.392978, 3.064071], [3.57815, 3.97559, 4.202967], [7.144761, 6.482344, 13.010856], [5.355345, 8.068985, 12.48065], [5.356958, 5.635435, 11.590503], [7.146583, 7.276533, 10.739233], [3.569763, 4.857626, 10.009248], [5.35714, 6.466332, 9.186417], [7.148908, 8.070724, 8.34674], [3.572657, 5.649673, 7.628886], [5.362051, 7.289355, 6.769735], [5.351547, 4.852382, 5.927849], [3.574684, 6.41783, 5.347994], [7.141718, 0.942364, 14.154394], [1.768496, 2.507879, 15.274602], [7.135726, 4.101426, 15.824827], [7.132979, 1.668563, 16.706691], [1.766956, 3.309859, 17.534881], [3.585478, 0.035606, 0.019531], [5.375029, 1.618181, 0.789242], [7.160502, 3.287951, 1.562401], [7.159361, 0.790739, 2.55325], [5.397524, 2.42531, 3.060278], [5.312758, 7.84916, 4.201187], [1.779361, 2.48264, 13.015733], [7.144328, 4.069584, 12.48245], [7.144886, 1.631788, 11.600986], [1.782299, 3.27571, 10.753145], [5.356668, 0.858807, 10.00505], [7.14702, 2.453859, 9.206141], [1.799508, 4.063572, 8.375654], [5.362091, 1.650006, 7.622239], [7.149169, 3.312993, 6.857457], [7.150974, 0.811119, 5.848581], [5.394951, 2.453645, 5.354642], [1.773476, 4.944889, 14.151033], [3.555717, 6.514049, 15.279517], [1.769096, 8.102284, 15.846746], [1.767518, 5.662915, 16.701603], [3.558234, 7.318247, 17.549102], [5.36066, 4.030758, 0.010748], [7.161372, 5.625051, 0.773598], [1.79588, 7.265463, 1.638492], [1.805171, 4.827155, 2.470899], [7.159281, 6.375397, 3.06495], [7.154871, 4.099694, 4.200802], [3.567508, 6.479717, 13.01556], [1.779377, 8.06944, 12.478694], [1.779786, 5.634667, 11.591314], [3.569154, 7.276143, 10.749168], [7.14688, 4.855611, 10.004136], [1.784325, 6.464403, 9.186227], [3.57137, 8.066543, 8.361955], [7.148114, 5.658854, 7.634832], [1.784361, 7.288541, 6.769369], [1.796214, 4.853763, 5.928195], [7.150338, 6.394877, 5.341098], [7.156962, 2.0813, 4.202508]]}}, {"cell": "Σ5(210) tilt boundary with one N", "site": "in place of one Cu, 0.4 Å from site 1, with like sites only 2.27 Å apart, 6 neighbours at 1.98–2.08 Å and the next at 2.64", "energy_from_the_grain_eV": -0.538, "k_mesh": [5, 4, 2], "energy_eV": -577293.3516964511, "stress_GPa": [[2.6413, 0.0049, -0.0492], [0.0049, 2.8544, 0.191], [-0.0492, 0.191, 1.5991]], "total_site_moment_bohr_magnetons": 0.0, "start_made_by": "relaxation in the learned potential PET-OMat", "start_angstrom": {"symbols": ["Cu", "Cu", "Cu", "Cu", "Cu", "Cu", "Cu", "Cu", "Cu", "Cu", "Cu", "Cu", "Cu", "Cu", "Cu", "Cu", "Cu", "Cu", "Cu", "Cu", "Cu", "Cu", "Cu", "N", "Cu", "Cu", "Cu", "Cu", "Cu", "Cu", "Cu", "Cu", "Cu", "Cu", "Cu", "Cu", "Cu", "Cu", "Cu", "Cu", "Cu", "Cu", "Cu", "Cu", "Cu", "Cu", "Cu", "Cu", "Cu", "Cu", "Cu", "Cu", "Cu", "Cu", "Cu", "Cu", "Cu", "Cu", "Cu", "Cu", "Cu", "Cu", "Cu", "Cu", "Cu", "Cu", "Cu", "Cu", "Cu", "Cu", "Cu", "Cu", "Cu", "Cu", "Cu", "Cu", "Cu", "Cu", "Cu", "Cu", "Cu", "Cu", "Cu", "Cu", "Cu", "Cu", "Cu", "Cu"], "cell": [[7.1536, 0.0, 0.0], [0.0, 7.997968, 0.0], [1.758593, 0.866447, 18.300013]], "positions": [[3.563313, 0.884958, 14.144584], [5.231698, 2.468759, 15.27392], [3.55977, 4.120309, 15.95614], [3.55893, 1.475535, 16.65755], [5.359121, 3.299931, 17.520551], [7.158903, -0.009404, -0.047228], [1.797329, 1.565496, 0.734699], [3.577288, 3.210619, 1.616297], [3.583454, 0.769221, 2.483553], [1.795221, 2.35273, 3.042687], [1.788868, 7.953424, 4.181308], [5.251234, 2.543933, 12.980678], [3.566525, 4.14237, 12.29326], [3.567776, 1.606152, 11.558149], [5.369465, 3.332394, 10.71852], [1.761034, 0.870663, 10.030561], [3.570035, 2.483703, 9.181185], [5.359919, 4.090155, 8.342404], [1.783514, 1.651434, 7.618952], [3.571961, 3.291736, 6.759946], [3.575013, 0.84348, 5.886024], [1.78699, 2.425479, 5.324063], [5.106133, 4.834458, 14.116429], [7.134773, 6.58724, 15.660923], [5.604876, 7.973008, 15.462885], [5.507958, 5.633998, 16.555006], [7.133621, 7.318203, 17.497262], [1.797588, 4.015366, -0.014201], [3.603478, 5.561283, 0.74953], [5.37308, 7.202484, 1.588171], [5.371352, 4.770147, 2.512824], [3.580429, 6.361323, 3.04302], [3.573716, 3.947434, 4.18276], [7.142875, 6.471735, 13.684956], [5.448523, 8.095425, 12.592868], [5.460154, 5.695847, 11.707977], [7.144759, 7.29647, 10.91], [3.570053, 4.918442, 9.974923], [5.38202, 6.479828, 9.224367], [7.147948, 8.066609, 8.407843], [3.572198, 5.66992, 7.607331], [5.363374, 7.283967, 6.778229], [5.360175, 4.849895, 5.849189], [3.57303, 6.443126, 5.321772], [7.140948, 1.394473, 14.059391], [1.887933, 2.469594, 15.274489], [7.136857, 4.025564, 15.444416], [7.13478, 1.718702, 16.652611], [1.753973, 3.301345, 17.520151], [3.590557, -0.010355, -0.0462], [5.373887, 1.559211, 0.765159], [7.168078, 3.210425, 1.616202], [7.159641, 0.769766, 2.481763], [5.371887, 2.356913, 3.050303], [5.368318, 7.948781, 4.175465], [1.882448, 2.542875, 12.980929], [7.142691, 4.103433, 12.652401], [7.144702, 1.735506, 11.575587], [1.768483, 3.332503, 10.718652], [5.377563, 0.870971, 10.030608], [7.14731, 2.49089, 9.162429], [1.782775, 4.090354, 8.343306], [5.359578, 1.650933, 7.620283], [7.150491, 3.292045, 6.750414], [7.149323, 0.843296, 5.888083], [5.360115, 2.428395, 5.328841], [2.020135, 4.833508, 14.115771], [3.55942, 6.537924, 15.310034], [1.516615, 7.97469, 15.469979], [1.608165, 5.634464, 16.553989], [3.555347, 7.22439, 17.54842], [5.374085, 3.970282, 0.025448], [7.143898, 5.56103, 0.750814], [1.795572, 7.212036, 1.596796], [1.794487, 4.772804, 2.486328], [7.163389, 6.36172, 3.044652], [7.160333, 3.946824, 4.181933], [3.566924, 6.546743, 13.022033], [1.683604, 8.09489, 12.594017], [1.674329, 5.696181, 11.708421], [3.568984, 7.277837, 10.77082], [7.146004, 4.892206, 10.020402], [1.758522, 6.479264, 9.224861], [3.571069, 8.07154, 8.394672], [7.148269, 5.658559, 7.609485], [1.782146, 7.284213, 6.779888], [1.787945, 4.849253, 5.852128], [7.151166, 6.438441, 5.323694]]}, "relaxed_by_dft_angstrom": {"symbols": ["Cu", "Cu", "Cu", "Cu", "Cu", "Cu", "Cu", "Cu", "Cu", "Cu", "Cu", "Cu", "Cu", "Cu", "Cu", "Cu", "Cu", "Cu", "Cu", "Cu", "Cu", "Cu", "Cu", "N", "Cu", "Cu", "Cu", "Cu", "Cu", "Cu", "Cu", "Cu", "Cu", "Cu", "Cu", "Cu", "Cu", "Cu", "Cu", "Cu", "Cu", "Cu", "Cu", "Cu", "Cu", "Cu", "Cu", "Cu", "Cu", "Cu", "Cu", "Cu", "Cu", "Cu", "Cu", "Cu", "Cu", "Cu", "Cu", "Cu", "Cu", "Cu", "Cu", "Cu", "Cu", "Cu", "Cu", "Cu", "Cu", "Cu", "Cu", "Cu", "Cu", "Cu", "Cu", "Cu", "Cu", "Cu", "Cu", "Cu", "Cu", "Cu", "Cu", "Cu", "Cu", "Cu", "Cu", "Cu"], "cell": [[7.1536, 0.0, 0.0], [0.0, 7.997968, 0.0], [1.758593, 0.866447, 18.300013]], "positions": [[3.564022, 0.877211, 14.135809], [5.225652, 2.467709, 15.273782], [3.559702, 4.122541, 15.964271], [3.559347, 1.474157, 16.658767], [5.363842, 3.305281, 17.519358], [7.160082, -0.00826, -0.046836], [1.797268, 1.571039, 0.730718], [3.575507, 3.214953, 1.619492], [3.581839, 0.774292, 2.472053], [1.795563, 2.354799, 3.044883], [1.787944, 7.959905, 4.184554], [5.256047, 2.535488, 12.982301], [3.566372, 4.135148, 12.288946], [3.567359, 1.604386, 11.563088], [5.367259, 3.329907, 10.717714], [1.761767, 0.868106, 10.034465], [3.570556, 2.482042, 9.179878], [5.357741, 4.088891, 8.341013], [1.783763, 1.65495, 7.621989], [3.572048, 3.29361, 6.754746], [3.574013, 0.84518, 5.900593], [1.785132, 2.427851, 5.324203], [5.097655, 4.815383, 14.110594], [7.135547, 6.625209, 15.668641], [5.599236, 7.983172, 15.479966], [5.528757, 5.629034, 16.542739], [7.134224, 7.325681, 17.517633], [1.796248, 4.019204, -0.016986], [3.602034, 5.562633, 0.748997], [5.373756, 7.204379, 1.598617], [5.372578, 4.77716, 2.504028], [3.575833, 6.365141, 3.04439], [3.573741, 3.954694, 4.184436], [7.138937, 6.444789, 13.698054], [5.457095, 8.087571, 12.584152], [5.460726, 5.692549, 11.705934], [7.144515, 7.289918, 10.902115], [3.57048, 4.920869, 9.976134], [5.380341, 6.479261, 9.222039], [7.147395, 8.067655, 8.410214], [3.572705, 5.670754, 7.606553], [5.362955, 7.2852, 6.779815], [5.360784, 4.852291, 5.859677], [3.57535, 6.446153, 5.3198], [7.139971, 1.390805, 14.061002], [1.895191, 2.467453, 15.27296], [7.138774, 3.998303, 15.431722], [7.135651, 1.724796, 16.652598], [1.749722, 3.304959, 17.51814], [3.589662, -0.009064, -0.045078], [5.373189, 1.56015, 0.767412], [7.169688, 3.214292, 1.619132], [7.161562, 0.775108, 2.468392], [5.371644, 2.365356, 3.050543], [5.369472, 7.958323, 4.174914], [1.876701, 2.534739, 12.981824], [7.143484, 4.096848, 12.628683], [7.144433, 1.735606, 11.572338], [1.770606, 3.328431, 10.715957], [5.375911, 0.868373, 10.034671], [7.147092, 2.490507, 9.161493], [1.784939, 4.09014, 8.341757], [5.359275, 1.654691, 7.622603], [7.15026, 3.295719, 6.749142], [7.149516, 0.842837, 5.908507], [5.361761, 2.426271, 5.327797], [2.029666, 4.816488, 14.110523], [3.560559, 6.524124, 15.308235], [1.522666, 7.982836, 15.479261], [1.590306, 5.631154, 16.545099], [3.555716, 7.223484, 17.541537], [5.375375, 3.970064, 0.03592], [7.145351, 5.564757, 0.752666], [1.795079, 7.213767, 1.596701], [1.793066, 4.775584, 2.4801], [7.168509, 6.367099, 3.049537], [7.159158, 3.953475, 4.182655], [3.566623, 6.540248, 13.023603], [1.673995, 8.086473, 12.586366], [1.674205, 5.692445, 11.704624], [3.569024, 7.27612, 10.775045], [7.145549, 4.887881, 10.012222], [1.759958, 6.48012, 9.220757], [3.570722, 8.070646, 8.394818], [7.147288, 5.661775, 7.609015], [1.781932, 7.284841, 6.778152], [1.787027, 4.855341, 5.860682], [7.14823, 6.442456, 5.324375]]}}, {"cell": "clean Σ9(221) tilt boundary", "dft_version": "0.2.0", "k_mesh": [4, 4, 2], "energy_eV": -636592.3994712739, "stress_GPa": [[0.9708, -0.0, -0.0], [-0.0, -0.3315, -0.0619], [-0.0, -0.0619, -0.0917]], "total_site_moment_bohr_magnetons": 0.0, "start_made_by": "relaxation in the learned potential PET-OMat", "start_angstrom": {"symbols": ["Cu", "Cu", "Cu", "Cu", "Cu", "Cu", "Cu", "Cu", "Cu", "Cu", "Cu", "Cu", "Cu", "Cu", "Cu", "Cu", "Cu", "Cu", "Cu", "Cu", "Cu", "Cu", "Cu", "Cu", "Cu", "Cu", "Cu", "Cu", "Cu", "Cu", "Cu", "Cu", "Cu", "Cu", "Cu", "Cu", "Cu", "Cu", "Cu", "Cu", "Cu", "Cu", "Cu", "Cu", "Cu", "Cu", "Cu", "Cu", "Cu", "Cu", "Cu", "Cu", "Cu", "Cu", "Cu", "Cu", "Cu", "Cu", "Cu", "Cu", "Cu", "Cu", "Cu", "Cu", "Cu", "Cu", "Cu", "Cu", "Cu", "Cu", "Cu", "Cu", "Cu", "Cu", "Cu", "Cu", "Cu", "Cu", "Cu", "Cu", "Cu", "Cu", "Cu", "Cu", "Cu", "Cu", "Cu", "Cu", "Cu", "Cu", "Cu", "Cu", "Cu", "Cu", "Cu", "Cu"], "cell": [[7.587539, -0.0, -0.0], [-0.0, 7.587539, -0.0], [-0.0, 2.402721, 19.598203]], "positions": [[5.68812, 9.375625, 15.15162], [6.95271, 3.921961, 15.783178], [5.68812, 6.052104, 16.300645], [6.95271, 8.132839, 16.919518], [5.68812, 2.650113, 17.546011], [6.95271, 4.77967, 18.116128], [5.68812, 6.873918, 18.711357], [6.95271, 8.972831, 19.317715], [0.629761, 1.107482, 0.306869], [1.894351, 3.206395, 0.913228], [0.629761, 5.300643, 1.508456], [1.894351, 7.430201, 2.078573], [0.629761, 1.947474, 2.705067], [1.894351, 4.02821, 3.323939], [0.629761, 6.158352, 3.841406], [1.894351, 0.704688, 4.472964], [6.95271, 7.332763, 14.467547], [6.95271, 3.095107, 13.490438], [5.68812, 5.159107, 13.942937], [0.629761, 6.926762, 12.363475], [6.95271, 8.973816, 11.868933], [0.629761, 3.618457, 11.425226], [6.95271, 5.651525, 10.679329], [0.629761, 7.741264, 10.023437], [6.95271, 2.33905, 9.601147], [0.629761, 4.428788, 8.945255], [6.95271, 6.461857, 8.199358], [0.629761, 1.106497, 7.755652], [6.95271, 3.153552, 7.26111], [1.894351, 4.921206, 5.681647], [0.629761, 6.985206, 6.134146], [0.629761, 2.74755, 5.157038], [0.629761, 9.375625, 15.15162], [1.894351, 3.921961, 15.783178], [0.629761, 6.052104, 16.300645], [1.894351, 8.132839, 16.919518], [0.629761, 2.650113, 17.546011], [1.894351, 4.77967, 18.116128], [0.629761, 6.873918, 18.711357], [1.894351, 8.972831, 19.317715], [3.15894, 1.107482, 0.306869], [4.42353, 3.206395, 0.913228], [3.15894, 5.300643, 1.508456], [4.42353, 7.430201, 2.078573], [3.15894, 1.947474, 2.705067], [4.42353, 4.02821, 3.323939], [3.15894, 6.158352, 3.841406], [4.42353, 0.704688, 4.472964], [1.894351, 7.332763, 14.467547], [1.894351, 3.095107, 13.490438], [0.629761, 5.159107, 13.942937], [3.15894, 6.926762, 12.363475], [1.894351, 8.973816, 11.868933], [3.15894, 3.618457, 11.425226], [1.894351, 5.651525, 10.679329], [3.15894, 7.741264, 10.023437], [1.894351, 2.33905, 9.601147], [3.15894, 4.428788, 8.945255], [1.894351, 6.461857, 8.199358], [3.15894, 1.106497, 7.755652], [1.894351, 3.153552, 7.26111], [4.42353, 4.921206, 5.681647], [3.15894, 6.985206, 6.134146], [3.15894, 2.74755, 5.157038], [3.15894, 9.375625, 15.15162], [4.42353, 3.921961, 15.783178], [3.15894, 6.052104, 16.300645], [4.42353, 8.132839, 16.919518], [3.15894, 2.650113, 17.546011], [4.42353, 4.77967, 18.116128], [3.15894, 6.873918, 18.711357], [4.42353, 8.972831, 19.317715], [5.68812, 1.107482, 0.306869], [6.95271, 3.206395, 0.913228], [5.68812, 5.300643, 1.508456], [6.95271, 7.430201, 2.078573], [5.68812, 1.947474, 2.705067], [6.95271, 4.02821, 3.323939], [5.68812, 6.158352, 3.841406], [6.95271, 0.704688, 4.472964], [4.42353, 7.332763, 14.467547], [4.42353, 3.095107, 13.490438], [3.15894, 5.159107, 13.942937], [5.68812, 6.926762, 12.363475], [4.42353, 8.973816, 11.868933], [5.68812, 3.618457, 11.425226], [4.42353, 5.651525, 10.679329], [5.68812, 7.741264, 10.023437], [4.42353, 2.33905, 9.601147], [5.68812, 4.428788, 8.945255], [4.42353, 6.461857, 8.199358], [5.68812, 1.106497, 7.755652], [4.42353, 3.153552, 7.26111], [6.95271, 4.921206, 5.681647], [5.68812, 6.985206, 6.134146], [5.68812, 2.74755, 5.157038]]}, "relaxed_by_dft_angstrom": {"symbols": ["Cu", "Cu", "Cu", "Cu", "Cu", "Cu", "Cu", "Cu", "Cu", "Cu", "Cu", "Cu", "Cu", "Cu", "Cu", "Cu", "Cu", "Cu", "Cu", "Cu", "Cu", "Cu", "Cu", "Cu", "Cu", "Cu", "Cu", "Cu", "Cu", "Cu", "Cu", "Cu", "Cu", "Cu", "Cu", "Cu", "Cu", "Cu", "Cu", "Cu", "Cu", "Cu", "Cu", "Cu", "Cu", "Cu", "Cu", "Cu", "Cu", "Cu", "Cu", "Cu", "Cu", "Cu", "Cu", "Cu", "Cu", "Cu", "Cu", "Cu", "Cu", "Cu", "Cu", "Cu", "Cu", "Cu", "Cu", "Cu", "Cu", "Cu", "Cu", "Cu", "Cu", "Cu", "Cu", "Cu", "Cu", "Cu", "Cu", "Cu", "Cu", "Cu", "Cu", "Cu", "Cu", "Cu", "Cu", "Cu", "Cu", "Cu", "Cu", "Cu", "Cu", "Cu", "Cu", "Cu"], "cell": [[7.587539, 0.0, 0.0], [0.0, 7.587539, 0.0], [0.0, 2.402721, 19.598203]], "positions": [[5.68812, 9.375625, 15.15162], [6.95271, 3.921961, 15.783178], [5.68812, 6.052104, 16.300645], [6.95271, 8.132839, 16.919518], [5.68812, 2.650113, 17.546011], [6.95271, 4.77967, 18.116128], [5.68812, 6.873918, 18.711357], [6.95271, 8.972831, 19.317715], [0.629761, 1.107482, 0.306869], [1.894351, 3.206395, 0.913228], [0.629761, 5.300643, 1.508456], [1.894351, 7.430201, 2.078573], [0.629761, 1.947474, 2.705067], [1.894351, 4.02821, 3.323939], [0.629761, 6.158352, 3.841406], [1.894351, 0.704688, 4.472964], [6.95271, 7.332763, 14.467547], [6.95271, 3.095107, 13.490438], [5.68812, 5.159107, 13.942937], [0.629761, 6.926762, 12.363475], [6.95271, 8.973816, 11.868933], [0.629761, 3.618457, 11.425226], [6.95271, 5.651525, 10.679329], [0.629761, 7.741264, 10.023437], [6.95271, 2.33905, 9.601147], [0.629761, 4.428788, 8.945255], [6.95271, 6.461857, 8.199358], [0.629761, 1.106497, 7.755652], [6.95271, 3.153552, 7.26111], [1.894351, 4.921206, 5.681647], [0.629761, 6.985206, 6.134146], [0.629761, 2.74755, 5.157038], [0.629761, 9.375625, 15.15162], [1.894351, 3.921961, 15.783178], [0.629761, 6.052104, 16.300645], [1.894351, 8.132839, 16.919518], [0.629761, 2.650113, 17.546011], [1.894351, 4.77967, 18.116128], [0.629761, 6.873918, 18.711357], [1.894351, 8.972831, 19.317715], [3.15894, 1.107482, 0.306869], [4.42353, 3.206395, 0.913228], [3.15894, 5.300643, 1.508456], [4.42353, 7.430201, 2.078573], [3.15894, 1.947474, 2.705067], [4.42353, 4.02821, 3.323939], [3.15894, 6.158352, 3.841406], [4.42353, 0.704688, 4.472964], [1.894351, 7.332763, 14.467547], [1.894351, 3.095107, 13.490438], [0.629761, 5.159107, 13.942937], [3.15894, 6.926762, 12.363475], [1.894351, 8.973816, 11.868933], [3.15894, 3.618457, 11.425226], [1.894351, 5.651525, 10.679329], [3.15894, 7.741264, 10.023437], [1.894351, 2.33905, 9.601147], [3.15894, 4.428788, 8.945255], [1.894351, 6.461857, 8.199358], [3.15894, 1.106497, 7.755652], [1.894351, 3.153552, 7.26111], [4.42353, 4.921206, 5.681647], [3.15894, 6.985206, 6.134146], [3.15894, 2.74755, 5.157038], [3.15894, 9.375625, 15.15162], [4.42353, 3.921961, 15.783178], [3.15894, 6.052104, 16.300645], [4.42353, 8.132839, 16.919518], [3.15894, 2.650113, 17.546011], [4.42353, 4.77967, 18.116128], [3.15894, 6.873918, 18.711357], [4.42353, 8.972831, 19.317715], [5.68812, 1.107482, 0.306869], [6.95271, 3.206395, 0.913228], [5.68812, 5.300643, 1.508456], [6.95271, 7.430201, 2.078573], [5.68812, 1.947474, 2.705067], [6.95271, 4.02821, 3.323939], [5.68812, 6.158352, 3.841406], [6.95271, 0.704688, 4.472964], [4.42353, 7.332763, 14.467547], [4.42353, 3.095107, 13.490438], [3.15894, 5.159107, 13.942937], [5.68812, 6.926762, 12.363475], [4.42353, 8.973816, 11.868933], [5.68812, 3.618457, 11.425226], [4.42353, 5.651525, 10.679329], [5.68812, 7.741264, 10.023437], [4.42353, 2.33905, 9.601147], [5.68812, 4.428788, 8.945255], [4.42353, 6.461857, 8.199358], [5.68812, 1.106497, 7.755652], [4.42353, 3.153552, 7.26111], [6.95271, 4.921206, 5.681647], [5.68812, 6.985206, 6.134146], [5.68812, 2.74755, 5.157038]]}}, {"cell": "Σ9(221) tilt boundary with one N", "site": "interstitial, with like sites only 2.52 Å apart, 8 neighbours at 2.00–2.50 Å and the next at 3.23", "energy_from_the_grain_eV": -0.61, "k_mesh": [4, 4, 2], "energy_eV": -636975.8464353512, "stress_GPa": [[0.33, -0.0, -0.0], [-0.0, -0.8779, 0.0083], [-0.0, 0.0083, -0.9281]], "total_site_moment_bohr_magnetons": 0.0, "start_made_by": "relaxation in the learned potential PET-OMat", "start_angstrom": {"symbols": ["Cu", "Cu", "Cu", "Cu", "Cu", "Cu", "Cu", "Cu", "Cu", "Cu", "Cu", "Cu", "Cu", "Cu", "Cu", "Cu", "Cu", "Cu", "Cu", "Cu", "Cu", "Cu", "Cu", "Cu", "Cu", "Cu", "Cu", "Cu", "Cu", "Cu", "Cu", "Cu", "Cu", "Cu", "Cu", "Cu", "Cu", "Cu", "Cu", "Cu", "Cu", "Cu", "Cu", "Cu", "Cu", "Cu", "Cu", "Cu", "Cu", "Cu", "Cu", "Cu", "Cu", "Cu", "Cu", "Cu", "Cu", "Cu", "Cu", "Cu", "Cu", "Cu", "Cu", "Cu", "Cu", "Cu", "Cu", "Cu", "Cu", "Cu", "Cu", "Cu", "Cu", "Cu", "Cu", "Cu", "Cu", "Cu", "Cu", "Cu", "Cu", "Cu", "Cu", "Cu", "Cu", "Cu", "Cu", "Cu", "Cu", "Cu", "Cu", "Cu", "Cu", "Cu", "Cu", "Cu", "N"], "cell": [[7.587539, 0.0, 0.0], [0.0, 7.587539, 0.0], [0.0, 2.402721, 19.598203]], "positions": [[5.691656, 9.386804, 15.190717], [6.952177, 3.938637, 15.801265], [5.688234, 6.070584, 16.308291], [6.953229, 8.142265, 16.946248], [5.690977, 2.661986, 17.570722], [6.953068, 4.796001, 18.130182], [5.689312, 6.885568, 18.72926], [6.954577, 8.985434, 19.335819], [0.630235, 1.122284, 0.320796], [1.894965, 3.219908, 0.926092], [0.630235, 5.313429, 1.520843], [1.894487, 7.44373, 2.090738], [0.630235, 1.961532, 2.712058], [1.895088, 4.044473, 3.330926], [0.630235, 6.171068, 3.850689], [1.895199, 0.718391, 4.479254], [6.954079, 7.347802, 14.480308], [6.978103, 3.072488, 13.517061], [5.704557, 5.170493, 13.971433], [0.630235, 6.928866, 12.365613], [6.9514, 8.98205, 11.86081], [0.630235, 3.621215, 11.419851], [6.972627, 5.672895, 10.635598], [0.630235, 7.761601, 10.024548], [6.945236, 2.359635, 9.600183], [0.630235, 4.432383, 8.915455], [6.954185, 6.480079, 8.191745], [0.630235, 1.117135, 7.770636], [6.956385, 3.14802, 7.247301], [1.894338, 4.936265, 5.692805], [0.630235, 7.004755, 6.135723], [0.630235, 2.763851, 5.14773], [0.630235, 9.37876, 15.197943], [1.895832, 3.938637, 15.801265], [0.630235, 6.069569, 16.316592], [1.894779, 8.142265, 16.946248], [0.630235, 2.668341, 17.56681], [1.89494, 4.796001, 18.130182], [0.630235, 6.885182, 18.728971], [1.893431, 8.985434, 19.335819], [3.158741, 1.122445, 0.321268], [4.424004, 3.21982, 0.926133], [3.159554, 5.314188, 1.519276], [4.424004, 7.444163, 2.090295], [3.15902, 1.961234, 2.713026], [4.424004, 4.043326, 3.328587], [3.159015, 6.170728, 3.847934], [4.424004, 0.719262, 4.478641], [1.893929, 7.347802, 14.480308], [1.869905, 3.072488, 13.517061], [0.630235, 5.168585, 13.964023], [3.130964, 6.951514, 12.363239], [1.896609, 8.98205, 11.86081], [3.122915, 3.604461, 11.416054], [1.875381, 5.672895, 10.635598], [3.157121, 7.760355, 10.015025], [1.902773, 2.359635, 9.600183], [3.156054, 4.441206, 8.908306], [1.893823, 6.480079, 8.191745], [3.158761, 1.115835, 7.74482], [1.891623, 3.14802, 7.247301], [4.424004, 4.932448, 5.685114], [3.163568, 6.994076, 6.134377], [3.158708, 2.763378, 5.150992], [3.156352, 9.386804, 15.190717], [4.424004, 3.932158, 15.820351], [3.159774, 6.070584, 16.308291], [4.424004, 8.140286, 16.948049], [3.157031, 2.661986, 17.570722], [4.424004, 4.796962, 18.134143], [3.158697, 6.885568, 18.72926], [4.424004, 8.986223, 19.336189], [5.689268, 1.122445, 0.321268], [6.953043, 3.219908, 0.926092], [5.688454, 5.314188, 1.519276], [6.953521, 7.44373, 2.090738], [5.688988, 1.961234, 2.713026], [6.95292, 4.044473, 3.330926], [5.688993, 6.170728, 3.847934], [6.952809, 0.718391, 4.479254], [4.424004, 7.385377, 14.472905], [4.424004, 3.050579, 13.533615], [3.143452, 5.170493, 13.971433], [5.717044, 6.951514, 12.363239], [4.424004, 8.962104, 11.855303], [5.725094, 3.604461, 11.416054], [4.424004, 5.6776, 10.640147], [5.690888, 7.760355, 10.015025], [4.424004, 2.349503, 9.584265], [5.691955, 4.441206, 8.908306], [4.424004, 6.477817, 8.210431], [5.689247, 1.115835, 7.74482], [4.424004, 3.152392, 7.2461], [6.95367, 4.936265, 5.692805], [5.68444, 6.994076, 6.134377], [5.6893, 2.763378, 5.150992], [4.424004, 4.793498, 12.424999]]}, "relaxed_by_dft_angstrom": {"symbols": ["Cu", "Cu", "Cu", "Cu", "Cu", "Cu", "Cu", "Cu", "Cu", "Cu", "Cu", "Cu", "Cu", "Cu", "Cu", "Cu", "Cu", "Cu", "Cu", "Cu", "Cu", "Cu", "Cu", "Cu", "Cu", "Cu", "Cu", "Cu", "Cu", "Cu", "Cu", "Cu", "Cu", "Cu", "Cu", "Cu", "Cu", "Cu", "Cu", "Cu", "Cu", "Cu", "Cu", "Cu", "Cu", "Cu", "Cu", "Cu", "Cu", "Cu", "Cu", "Cu", "Cu", "Cu", "Cu", "Cu", "Cu", "Cu", "Cu", "Cu", "Cu", "Cu", "Cu", "Cu", "Cu", "Cu", "Cu", "Cu", "Cu", "Cu", "Cu", "Cu", "Cu", "Cu", "Cu", "Cu", "Cu", "Cu", "Cu", "Cu", "Cu", "Cu", "Cu", "Cu", "Cu", "Cu", "Cu", "Cu", "Cu", "Cu", "Cu", "Cu", "Cu", "Cu", "Cu", "Cu", "N"], "cell": [[7.587539, 0.0, 0.0], [0.0, 7.587539, 0.0], [0.0, 2.402721, 19.598203]], "positions": [[5.692278, 9.389708, 15.191237], [6.951701, 3.937823, 15.801723], [5.68878, 6.070037, 16.308733], [6.953752, 8.14481, 16.946472], [5.690295, 2.662738, 17.56823], [6.95208, 4.799504, 18.133269], [5.689024, 6.887147, 18.727769], [6.9545, 8.987733, 19.335132], [0.630235, 1.123004, 0.319685], [1.893073, 3.221011, 0.92731], [0.630235, 5.314201, 1.51822], [1.894464, 7.443311, 2.091071], [0.630235, 1.95739, 2.710041], [1.894928, 4.044446, 3.326899], [0.630235, 6.168966, 3.852009], [1.893121, 0.71463, 4.478275], [6.954023, 7.344913, 14.489773], [6.978967, 3.080137, 13.515466], [5.701438, 5.172684, 13.979366], [0.630235, 6.933924, 12.368694], [6.947639, 8.98418, 11.861643], [0.630235, 3.612104, 11.412294], [6.976393, 5.672857, 10.634749], [0.630235, 7.760839, 10.032172], [6.942919, 2.354216, 9.60034], [0.630235, 4.428195, 8.921421], [6.953202, 6.479347, 8.200413], [0.630235, 1.110619, 7.781899], [6.958002, 3.144454, 7.246996], [1.896841, 4.931434, 5.683766], [0.630235, 6.997474, 6.138959], [0.630235, 2.77001, 5.136913], [0.630235, 9.381472, 15.195941], [1.896307, 3.937823, 15.801723], [0.630235, 6.066983, 16.321062], [1.894256, 8.14481, 16.946472], [0.630235, 2.671513, 17.566357], [1.895928, 4.799504, 18.133269], [0.630235, 6.887276, 18.726519], [1.893508, 8.987733, 19.335132], [3.157409, 1.122661, 0.320084], [4.424004, 3.218561, 0.92472], [3.159408, 5.312809, 1.517253], [4.424004, 7.443003, 2.088519], [3.158712, 1.958908, 2.712142], [4.424004, 4.043422, 3.326135], [3.157801, 6.171646, 3.847198], [4.424004, 0.714249, 4.472941], [1.893986, 7.344913, 14.489773], [1.869041, 3.080137, 13.515466], [0.630235, 5.173649, 13.974007], [3.13009, 6.949684, 12.364827], [1.90037, 8.98418, 11.861643], [3.123622, 3.611033, 11.413882], [1.871615, 5.672857, 10.634749], [3.156218, 7.760046, 10.017525], [1.905089, 2.354216, 9.60034], [3.155095, 4.436804, 8.913577], [1.894807, 6.479347, 8.200413], [3.16056, 1.114302, 7.749158], [1.890007, 3.144454, 7.246996], [4.424004, 4.930346, 5.671918], [3.163672, 6.991452, 6.135335], [3.158861, 2.76342, 5.144488], [3.15573, 9.389708, 15.191237], [4.424004, 3.929024, 15.818222], [3.159228, 6.070037, 16.308733], [4.424004, 8.142346, 16.948691], [3.157713, 2.662738, 17.56823], [4.424004, 4.797568, 18.13337], [3.158984, 6.887147, 18.727769], [4.424004, 8.988986, 19.336375], [5.690599, 1.122661, 0.320084], [6.954935, 3.221011, 0.92731], [5.6886, 5.312809, 1.517253], [6.953545, 7.443311, 2.091071], [5.689296, 1.958908, 2.712142], [6.95308, 4.044446, 3.326899], [5.690207, 6.171646, 3.847198], [6.954887, 0.71463, 4.478275], [4.424004, 7.383656, 14.484306], [4.424004, 3.048732, 13.530012], [3.14657, 5.172684, 13.979366], [5.717918, 6.949684, 12.364827], [4.424004, 8.961735, 11.847908], [5.724387, 3.611033, 11.413882], [4.424004, 5.684306, 10.62838], [5.691791, 7.760046, 10.017525], [4.424004, 2.352418, 9.581503], [5.692914, 4.436804, 8.913577], [4.424004, 6.476213, 8.213066], [5.687449, 1.114302, 7.749158], [4.424004, 3.155367, 7.242147], [6.951168, 4.931434, 5.683766], [5.684336, 6.991452, 6.135335], [5.689147, 2.76342, 5.144488], [4.424004, 4.810611, 12.423095]]}}, {"cell": "Σ9(221) tilt boundary with one N", "site": "interstitial, with like sites only 2.52 Å apart, 5 neighbours at 1.89–1.98 Å and the next at 2.67", "energy_from_the_grain_eV": -0.353, "k_mesh": [4, 4, 2], "energy_eV": -636975.5843799235, "stress_GPa": [[0.1264, -0.0, -0.0], [-0.0, -1.3754, 0.1405], [-0.0, 0.1405, -1.0827]], "total_site_moment_bohr_magnetons": 0.0, "start_made_by": "relaxation in the learned potential PET-OMat", "start_angstrom": {"symbols": ["Cu", "Cu", "Cu", "Cu", "Cu", "Cu", "Cu", "Cu", "Cu", "Cu", "Cu", "Cu", "Cu", "Cu", "Cu", "Cu", "Cu", "Cu", "Cu", "Cu", "Cu", "Cu", "Cu", "Cu", "Cu", "Cu", "Cu", "Cu", "Cu", "Cu", "Cu", "Cu", "Cu", "Cu", "Cu", "Cu", "Cu", "Cu", "Cu", "Cu", "Cu", "Cu", "Cu", "Cu", "Cu", "Cu", "Cu", "Cu", "Cu", "Cu", "Cu", "Cu", "Cu", "Cu", "Cu", "Cu", "Cu", "Cu", "Cu", "Cu", "Cu", "Cu", "Cu", "Cu", "Cu", "Cu", "Cu", "Cu", "Cu", "Cu", "Cu", "Cu", "Cu", "Cu", "Cu", "Cu", "Cu", "Cu", "Cu", "Cu", "Cu", "Cu", "Cu", "Cu", "Cu", "Cu", "Cu", "Cu", "Cu", "Cu", "Cu", "Cu", "Cu", "Cu", "Cu", "Cu", "N"], "cell": [[7.587539, 0.0, 0.0], [0.0, 7.587539, 0.0], [0.0, 2.402721, 19.598203]], "positions": [[5.692213, 9.386139, 15.153406], [6.956919, 3.932883, 15.792268], [5.692423, 6.068252, 16.3033], [6.956919, 8.150565, 16.918919], [5.692506, 2.666679, 17.545554], [6.956919, 4.799686, 18.116959], [5.693318, 6.897255, 18.705019], [6.956919, 8.997892, 19.313978], [0.633736, 1.128234, 0.303843], [1.894714, 3.234297, 0.895058], [0.631951, 5.334011, 1.494308], [1.89659, 7.454264, 2.086937], [0.633347, 1.968726, 2.694471], [1.888709, 4.072873, 3.280461], [0.631171, 6.187154, 3.844693], [1.870059, 0.724434, 4.479617], [6.956919, 7.34443, 14.469538], [6.956919, 3.103521, 13.499658], [5.693052, 5.16096, 13.963047], [0.633128, 6.902712, 12.375463], [6.956919, 8.953749, 11.904584], [0.635891, 3.591354, 11.437204], [6.956919, 5.618178, 10.693701], [0.637383, 7.712993, 10.062216], [6.956919, 2.318634, 9.63546], [0.633092, 4.387496, 8.961023], [6.956919, 6.429187, 8.23321], [0.610234, 1.073612, 7.819833], [6.956919, 3.118375, 7.255475], [1.878287, 4.922942, 5.684432], [0.605405, 6.969277, 6.160851], [0.610878, 2.801252, 5.114796], [0.634087, 9.386139, 15.153406], [1.898133, 3.932383, 15.791417], [0.633877, 6.068252, 16.3033], [1.898731, 8.149772, 16.917569], [0.633794, 2.666679, 17.545554], [1.898112, 4.797795, 18.115122], [0.632982, 6.897255, 18.705019], [1.897503, 8.997414, 19.312214], [3.16315, 1.12449, 0.300987], [4.431586, 3.234297, 0.895058], [3.16315, 5.335413, 1.486297], [4.42971, 7.454264, 2.086937], [3.16315, 1.978982, 2.663145], [4.437591, 4.072873, 3.280461], [3.16315, 6.158042, 3.833768], [4.456241, 0.724434, 4.479617], [1.898433, 7.344123, 14.46894], [1.899217, 3.106195, 13.499734], [0.633248, 5.16096, 13.963047], [3.16315, 6.905019, 12.375341], [1.897542, 8.955472, 11.909945], [3.16315, 3.590072, 11.435102], [1.899679, 5.618702, 10.699812], [3.16315, 7.715366, 10.058033], [1.899117, 2.307016, 9.624255], [3.16315, 4.389744, 8.962995], [1.887773, 6.416813, 8.235522], [3.16315, 1.068947, 7.827924], [1.880683, 3.138648, 7.266455], [4.448013, 4.922942, 5.684432], [3.16315, 6.890468, 6.169165], [3.16315, 2.893012, 5.064093], [3.16315, 9.386438, 15.153514], [4.428167, 3.932383, 15.791417], [3.16315, 6.067792, 16.303723], [4.427569, 8.149772, 16.917569], [3.16315, 2.666195, 17.544763], [4.428188, 4.797795, 18.115122], [3.16315, 6.896222, 18.702821], [4.428797, 8.997414, 19.312214], [5.692564, 1.128234, 0.303843], [6.956919, 3.229398, 0.905571], [5.694349, 5.334011, 1.494308], [6.956919, 7.453812, 2.075221], [5.692953, 1.968726, 2.694471], [6.956919, 4.070041, 3.29204], [5.695129, 6.187154, 3.844693], [6.956919, 0.722632, 4.475333], [4.427867, 7.344123, 14.46894], [4.427083, 3.106195, 13.499734], [3.16315, 5.162392, 13.964608], [5.693172, 6.902712, 12.375463], [4.428758, 8.955472, 11.909945], [5.690408, 3.591354, 11.437204], [4.426621, 5.618702, 10.699812], [5.688917, 7.712993, 10.062216], [4.427183, 2.307016, 9.624255], [5.693207, 4.387496, 8.961023], [4.438527, 6.416813, 8.235522], [5.716066, 1.073612, 7.819833], [4.445617, 3.138648, 7.266455], [6.956919, 4.912811, 5.683169], [5.720895, 6.969277, 6.160851], [5.715422, 2.801252, 5.114796], [3.16315, 1.19901, 5.894954]]}, "relaxed_by_dft_angstrom": {"symbols": ["Cu", "Cu", "Cu", "Cu", "Cu", "Cu", "Cu", "Cu", "Cu", "Cu", "Cu", "Cu", "Cu", "Cu", "Cu", "Cu", "Cu", "Cu", "Cu", "Cu", "Cu", "Cu", "Cu", "Cu", "Cu", "Cu", "Cu", "Cu", "Cu", "Cu", "Cu", "Cu", "Cu", "Cu", "Cu", "Cu", "Cu", "Cu", "Cu", "Cu", "Cu", "Cu", "Cu", "Cu", "Cu", "Cu", "Cu", "Cu", "Cu", "Cu", "Cu", "Cu", "Cu", "Cu", "Cu", "Cu", "Cu", "Cu", "Cu", "Cu", "Cu", "Cu", "Cu", "Cu", "Cu", "Cu", "Cu", "Cu", "Cu", "Cu", "Cu", "Cu", "Cu", "Cu", "Cu", "Cu", "Cu", "Cu", "Cu", "Cu", "Cu", "Cu", "Cu", "Cu", "Cu", "Cu", "Cu", "Cu", "Cu", "Cu", "Cu", "Cu", "Cu", "Cu", "Cu", "Cu", "N"], "cell": [[7.587539, 0.0, 0.0], [0.0, 7.587539, 0.0], [0.0, 2.402721, 19.598203]], "positions": [[5.691731, 9.391471, 15.153421], [6.956919, 3.934775, 15.791719], [5.691493, 6.067874, 16.305904], [6.956919, 8.154575, 16.920222], [5.694377, 2.666288, 17.543619], [6.956919, 4.798921, 18.119306], [5.692979, 6.895997, 18.703888], [6.956919, 8.997317, 19.316212], [0.634332, 1.122902, 0.302305], [1.89637, 3.230879, 0.897625], [0.631714, 5.332862, 1.489716], [1.89638, 7.451041, 2.090361], [0.634554, 1.965476, 2.694913], [1.890553, 4.074155, 3.278478], [0.631511, 6.188364, 3.84551], [1.869416, 0.719914, 4.487141], [6.956919, 7.343928, 14.479462], [6.956919, 3.108196, 13.496384], [5.69345, 5.166395, 13.971609], [0.631041, 6.904044, 12.376943], [6.956919, 8.957693, 11.892794], [0.634193, 3.590174, 11.42669], [6.956919, 5.61896, 10.683159], [0.638914, 7.716703, 10.066984], [6.956919, 2.318971, 9.626375], [0.635203, 4.385121, 8.950996], [6.956919, 6.433695, 8.246989], [0.607961, 1.066906, 7.826453], [6.956919, 3.109924, 7.247328], [1.877489, 4.924169, 5.678548], [0.600501, 6.961773, 6.169128], [0.607239, 2.808671, 5.101271], [0.634569, 9.391471, 15.153421], [1.896983, 3.931031, 15.789687], [0.634807, 6.067874, 16.305904], [1.898815, 8.153729, 16.915836], [0.631923, 2.666288, 17.543619], [1.897036, 4.796427, 18.116467], [0.63332, 6.895997, 18.703888], [1.898315, 8.996551, 19.310186], [3.16315, 1.12162, 0.303298], [4.42993, 3.230879, 0.897625], [3.16315, 5.33394, 1.486666], [4.42992, 7.451041, 2.090361], [3.16315, 1.972921, 2.665034], [4.435747, 4.074155, 3.278478], [3.16315, 6.15857, 3.840187], [4.456883, 0.719914, 4.487141], [1.898115, 7.342982, 14.475406], [1.899567, 3.115199, 13.49355], [0.63285, 5.166395, 13.971609], [3.16315, 6.900415, 12.378411], [1.898721, 8.957851, 11.908111], [3.16315, 3.584827, 11.423174], [1.899326, 5.618093, 10.695533], [3.16315, 7.718598, 10.068109], [1.896879, 2.308254, 9.621243], [3.16315, 4.388805, 8.957485], [1.88735, 6.423336, 8.250913], [3.16315, 1.065485, 7.84332], [1.880697, 3.129314, 7.258092], [4.44881, 4.924169, 5.678548], [3.16315, 6.891764, 6.174724], [3.16315, 2.896577, 5.05358], [3.16315, 9.391498, 15.14991], [4.429317, 3.931031, 15.789687], [3.16315, 6.067484, 16.311565], [4.427485, 8.153729, 16.915836], [3.16315, 2.667479, 17.542561], [4.429264, 4.796427, 18.116467], [3.16315, 6.895621, 18.702238], [4.427985, 8.996551, 19.310186], [5.691967, 1.122902, 0.302305], [6.956919, 3.223712, 0.904161], [5.694586, 5.332862, 1.489716], [6.956919, 7.455145, 2.079174], [5.691746, 1.965476, 2.694913], [6.956919, 4.073624, 3.28377], [5.694789, 6.188364, 3.84551], [6.956919, 0.720019, 4.478565], [4.428184, 7.342982, 14.475406], [4.426733, 3.115199, 13.49355], [3.16315, 5.167317, 13.981732], [5.695259, 6.904044, 12.376943], [4.427579, 8.957851, 11.908111], [5.692107, 3.590174, 11.42669], [4.426973, 5.618093, 10.695533], [5.687386, 7.716703, 10.066984], [4.429421, 2.308254, 9.621243], [5.691097, 4.385121, 8.950996], [4.43895, 6.423336, 8.250913], [5.718339, 1.066906, 7.826453], [4.445603, 3.129314, 7.258092], [6.956919, 4.909334, 5.671177], [5.725799, 6.961773, 6.169128], [5.719061, 2.808671, 5.101271], [3.16315, 1.212296, 5.907507]]}}, {"cell": "Σ9(221) tilt boundary with one N", "site": "interstitial, with like sites only 2.52 Å apart, 6 neighbours at 1.89–1.95 Å and the next at 3.08", "energy_from_the_grain_eV": -0.216, "k_mesh": [4, 4, 2], "energy_eV": -636975.4308348049, "stress_GPa": [[-0.3788, -0.0, -0.0], [-0.0, -1.7145, -0.3885], [-0.0, -0.3885, -1.4607]], "total_site_moment_bohr_magnetons": 0.0, "start_made_by": "relaxation in the learned potential PET-OMat", "start_angstrom": {"symbols": ["Cu", "Cu", "Cu", "Cu", "Cu", "Cu", "Cu", "Cu", "Cu", "Cu", "Cu", "Cu", "Cu", "Cu", "Cu", "Cu", "Cu", "Cu", "Cu", "Cu", "Cu", "Cu", "Cu", "Cu", "Cu", "Cu", "Cu", "Cu", "Cu", "Cu", "Cu", "Cu", "Cu", "Cu", "Cu", "Cu", "Cu", "Cu", "Cu", "Cu", "Cu", "Cu", "Cu", "Cu", "Cu", "Cu", "Cu", "Cu", "Cu", "Cu", "Cu", "Cu", "Cu", "Cu", "Cu", "Cu", "Cu", "Cu", "Cu", "Cu", "Cu", "Cu", "Cu", "Cu", "Cu", "Cu", "Cu", "Cu", "Cu", "Cu", "Cu", "Cu", "Cu", "Cu", "Cu", "Cu", "Cu", "Cu", "Cu", "Cu", "Cu", "Cu", "Cu", "Cu", "Cu", "Cu", "Cu", "Cu", "Cu", "Cu", "Cu", "Cu", "Cu", "Cu", "Cu", "Cu", "N"], "cell": [[7.587539, 0.0, 0.0], [0.0, 7.587539, 0.0], [0.0, 2.402721, 19.598203]], "positions": [[5.688866, 9.374371, 15.141298], [6.953184, 3.924946, 15.767575], [5.687891, 6.040485, 16.293255], [6.953184, 8.124356, 16.905518], [5.687231, 2.641758, 17.523008], [6.953184, 4.761936, 18.095829], [5.685301, 6.861331, 18.6875], [6.953184, 8.956714, 19.282731], [0.635005, 1.080443, 0.280758], [1.898611, 3.186815, 0.891182], [0.642871, 5.287302, 1.470604], [1.903042, 7.398788, 2.058129], [0.679286, 1.896116, 2.643018], [1.91529, 4.004285, 3.316289], [0.650306, 6.126382, 3.830968], [1.91933, 0.656977, 4.47838], [6.953184, 7.326603, 14.491502], [6.953184, 3.106191, 13.495907], [5.688095, 5.171962, 13.914837], [0.630093, 7.000015, 12.396957], [6.953184, 9.016583, 11.861177], [0.631149, 3.656033, 11.446044], [6.953184, 5.707758, 10.745456], [0.630106, 7.781177, 10.029167], [6.953184, 2.371775, 9.616189], [0.632684, 4.490926, 9.022776], [6.953184, 6.50048, 8.233867], [0.631968, 1.151597, 7.738953], [6.953184, 3.252189, 7.346211], [1.902602, 4.905236, 5.662039], [0.650002, 6.949991, 6.173726], [0.700053, 2.709986, 5.318749], [0.629962, 9.374371, 15.141298], [1.895032, 3.926195, 15.771413], [0.630938, 6.040485, 16.293255], [1.895736, 8.126834, 16.911149], [0.631598, 2.641758, 17.523008], [1.896057, 4.767307, 18.103058], [0.633528, 6.861331, 18.6875], [1.899264, 8.957486, 19.29529], [3.159414, 1.089361, 0.288708], [4.420217, 3.186815, 0.891182], [3.159414, 5.278982, 1.491561], [4.415787, 7.398788, 2.058129], [3.159414, 1.918004, 2.695794], [4.403539, 4.004285, 3.316289], [3.159414, 6.134555, 3.835684], [4.399499, 0.656977, 4.47838], [1.895096, 7.3283, 14.492313], [1.894935, 3.105118, 13.498887], [0.630733, 5.171962, 13.914837], [3.159414, 6.99881, 12.39711], [1.894434, 9.01751, 11.860307], [3.159414, 3.659852, 11.452502], [1.894878, 5.709323, 10.745153], [3.159414, 7.783488, 10.030248], [1.89764, 2.373099, 9.613415], [3.159414, 4.485457, 9.02695], [1.898326, 6.497993, 8.239467], [3.159414, 1.143362, 7.732993], [1.906382, 3.237067, 7.334799], [4.416227, 4.905236, 5.662039], [3.159414, 6.957552, 6.162857], [3.159414, 2.7133, 5.212034], [3.159414, 9.37644, 15.146899], [4.423796, 3.926195, 15.771413], [3.159414, 6.043038, 16.297543], [4.423092, 8.126834, 16.911149], [3.159414, 2.645528, 17.531133], [4.422772, 4.767307, 18.103058], [3.159414, 6.858453, 18.699329], [4.419565, 8.957486, 19.29529], [5.683824, 1.080443, 0.280758], [6.953184, 3.191463, 0.855461], [5.675957, 5.287302, 1.470604], [6.953184, 7.373634, 2.039073], [5.639543, 1.896116, 2.643018], [6.953184, 4.10032, 3.238026], [5.668523, 6.126382, 3.830968], [6.953184, 0.532942, 4.489261], [4.423733, 7.3283, 14.492313], [4.423894, 3.105118, 13.498887], [3.159414, 5.172891, 13.920108], [5.688736, 7.000015, 12.396957], [4.424395, 9.01751, 11.860307], [5.687679, 3.656033, 11.446044], [4.423951, 5.709323, 10.745153], [5.688723, 7.781177, 10.029167], [4.421189, 2.373099, 9.613415], [5.686144, 4.490926, 9.022776], [4.420503, 6.497993, 8.239467], [5.686861, 1.151597, 7.738953], [4.412447, 3.237067, 7.334799], [6.953184, 4.932837, 5.674036], [5.668826, 6.949991, 6.173726], [5.618776, 2.709986, 5.318749], [6.953184, 2.352009, 3.999987]]}, "relaxed_by_dft_angstrom": {"symbols": ["Cu", "Cu", "Cu", "Cu", "Cu", "Cu", "Cu", "Cu", "Cu", "Cu", "Cu", "Cu", "Cu", "Cu", "Cu", "Cu", "Cu", "Cu", "Cu", "Cu", "Cu", "Cu", "Cu", "Cu", "Cu", "Cu", "Cu", "Cu", "Cu", "Cu", "Cu", "Cu", "Cu", "Cu", "Cu", "Cu", "Cu", "Cu", "Cu", "Cu", "Cu", "Cu", "Cu", "Cu", "Cu", "Cu", "Cu", "Cu", "Cu", "Cu", "Cu", "Cu", "Cu", "Cu", "Cu", "Cu", "Cu", "Cu", "Cu", "Cu", "Cu", "Cu", "Cu", "Cu", "Cu", "Cu", "Cu", "Cu", "Cu", "Cu", "Cu", "Cu", "Cu", "Cu", "Cu", "Cu", "Cu", "Cu", "Cu", "Cu", "Cu", "Cu", "Cu", "Cu", "Cu", "Cu", "Cu", "Cu", "Cu", "Cu", "Cu", "Cu", "Cu", "Cu", "Cu", "Cu", "N"], "cell": [[7.587539, 0.0, 0.0], [0.0, 7.587539, 0.0], [0.0, 2.402721, 19.598203]], "positions": [[5.688859, 9.379487, 15.139335], [6.953184, 3.92473, 15.766669], [5.687347, 6.039298, 16.298482], [6.953184, 8.127185, 16.904106], [5.686531, 2.640477, 17.519057], [6.953184, 4.761259, 18.101421], [5.687386, 6.859396, 18.687977], [6.953184, 8.955307, 19.282229], [0.634496, 1.073198, 0.278344], [1.898463, 3.183895, 0.889756], [0.641071, 5.282988, 1.467367], [1.905279, 7.392886, 2.055575], [0.68309, 1.888322, 2.641196], [1.917338, 4.002443, 3.313716], [0.655427, 6.123479, 3.828361], [1.919565, 0.651857, 4.4742], [6.953184, 7.324059, 14.50191], [6.953184, 3.114339, 13.489025], [5.687241, 5.176676, 13.927837], [0.62906, 6.999562, 12.399114], [6.953184, 9.019409, 11.859084], [0.632927, 3.65467, 11.433947], [6.953184, 5.709259, 10.742168], [0.63022, 7.787075, 10.035567], [6.953184, 2.373916, 9.611875], [0.631797, 4.493173, 9.018894], [6.953184, 6.509657, 8.246724], [0.63188, 1.153013, 7.744346], [6.953184, 3.254658, 7.342287], [1.907084, 4.905697, 5.655867], [0.653486, 6.942578, 6.18091], [0.706573, 2.719195, 5.313661], [0.629969, 9.379487, 15.139335], [1.897582, 3.925484, 15.771222], [0.631482, 6.039298, 16.298482], [1.894725, 8.128659, 16.910838], [0.632297, 2.640477, 17.519057], [1.896446, 4.764622, 18.103362], [0.631443, 6.859396, 18.687977], [1.902359, 8.955192, 19.295031], [3.159414, 1.088743, 0.289073], [4.420366, 3.183895, 0.889756], [3.159414, 5.270082, 1.488571], [4.41355, 7.392886, 2.055575], [3.159414, 1.913375, 2.694356], [4.401491, 4.002443, 3.313716], [3.159414, 6.134736, 3.835321], [4.399263, 0.651857, 4.4742], [1.894984, 7.326619, 14.498151], [1.89397, 3.113665, 13.497083], [0.631588, 5.176676, 13.927837], [3.159414, 6.998781, 12.395915], [1.893898, 9.022134, 11.859595], [3.159414, 3.664606, 11.448781], [1.89435, 5.713598, 10.739063], [3.159414, 7.790903, 10.037095], [1.899291, 2.375579, 9.612236], [3.159414, 4.487071, 9.028444], [1.90019, 6.508876, 8.251974], [3.159414, 1.145391, 7.7418], [1.90653, 3.238796, 7.333283], [4.411745, 4.905697, 5.655867], [3.159414, 6.959115, 6.165752], [3.159414, 2.714912, 5.205028], [3.159414, 9.381206, 15.149812], [4.421247, 3.925484, 15.771222], [3.159414, 6.043173, 16.299293], [4.424104, 8.128659, 16.910838], [3.159414, 2.644398, 17.530521], [4.422382, 4.764622, 18.103362], [3.159414, 6.853399, 18.691982], [4.41647, 8.955192, 19.295031], [5.684332, 1.073198, 0.278344], [6.953184, 3.183868, 0.860787], [5.677757, 5.282988, 1.467367], [6.953184, 7.36828, 2.040748], [5.635739, 1.888322, 2.641196], [6.953184, 4.097291, 3.237503], [5.663401, 6.123479, 3.828361], [6.953184, 0.514075, 4.488135], [4.423845, 7.326619, 14.498151], [4.424859, 3.113665, 13.497083], [3.159414, 5.178973, 13.930902], [5.689768, 6.999562, 12.399114], [4.424931, 9.022134, 11.859595], [5.685902, 3.65467, 11.433947], [4.424479, 5.713598, 10.739063], [5.688608, 7.787075, 10.035567], [4.419538, 2.375579, 9.612236], [5.687031, 4.493173, 9.018894], [4.418639, 6.508876, 8.251974], [5.686948, 1.153013, 7.744346], [4.412299, 3.238796, 7.333283], [6.953184, 4.935769, 5.662196], [5.665342, 6.942578, 6.18091], [5.612255, 2.719195, 5.313661], [6.953184, 2.341126, 4.00483]]}}, {"cell": "Σ9(221) tilt boundary with one N", "site": "in place of one Cu, 0.9 Å from site 1, with like sites only 2.53 Å apart, 5 neighbours at 1.95–1.99 Å and the next at 2.75", "energy_from_the_grain_eV": -0.164, "k_mesh": [4, 4, 2], "energy_eV": -630344.1726985952, "stress_GPa": [[1.1438, -0.0, -0.0], [-0.0, 0.534, 0.4561], [-0.0, 0.4561, 0.4647]], "total_site_moment_bohr_magnetons": 0.0, "start_made_by": "relaxation in the learned potential PET-OMat", "start_angstrom": {"symbols": ["Cu", "Cu", "Cu", "Cu", "Cu", "Cu", "Cu", "Cu", "Cu", "Cu", "Cu", "Cu", "Cu", "Cu", "Cu", "Cu", "Cu", "Cu", "Cu", "Cu", "Cu", "Cu", "Cu", "Cu", "Cu", "Cu", "Cu", "Cu", "Cu", "Cu", "Cu", "Cu", "Cu", "Cu", "Cu", "Cu", "Cu", "Cu", "Cu", "Cu", "Cu", "Cu", "Cu", "Cu", "Cu", "Cu", "Cu", "Cu", "Cu", "Cu", "Cu", "Cu", "Cu", "Cu", "Cu", "Cu", "Cu", "Cu", "Cu", "Cu", "Cu", "Cu", "N", "Cu", "Cu", "Cu", "Cu", "Cu", "Cu", "Cu", "Cu", "Cu", "Cu", "Cu", "Cu", "Cu", "Cu", "Cu", "Cu", "Cu", "Cu", "Cu", "Cu", "Cu", "Cu", "Cu", "Cu", "Cu", "Cu", "Cu", "Cu", "Cu", "Cu", "Cu", "Cu", "Cu"], "cell": [[7.587539, 0.0, 0.0], [0.0, 7.587539, 0.0], [0.0, 2.402721, 19.598203]], "positions": [[5.688769, 9.396504, 15.160539], [6.953654, 3.939857, 15.804875], [5.687737, 6.094584, 16.304688], [6.953654, 8.172782, 16.92709], [5.6863, 2.68973, 17.565978], [6.953654, 4.827006, 18.127966], [5.688655, 6.930582, 18.719002], [6.953654, 9.029961, 19.334855], [0.636254, 1.166393, 0.327041], [1.896281, 3.285342, 0.926395], [0.6286, 5.37191, 1.526931], [1.900366, 7.495842, 2.131502], [0.632286, 2.035346, 2.703059], [1.900059, 4.143626, 3.361573], [0.631185, 6.222639, 3.879937], [1.89743, 0.799138, 4.48955], [6.953654, 7.357793, 14.441729], [6.953654, 3.102855, 13.491859], [5.687758, 5.155862, 13.990032], [0.627613, 6.832823, 12.341482], [6.953654, 8.914234, 11.922813], [0.632644, 3.575344, 11.41996], [6.953654, 5.566141, 10.615025], [0.638207, 7.676495, 10.060809], [6.953654, 2.294863, 9.639625], [0.640852, 4.331306, 8.85977], [6.953654, 6.407734, 8.194507], [0.635549, 1.039145, 7.864753], [6.953654, 3.03299, 7.218937], [1.901689, 4.990517, 5.860012], [0.611089, 7.091024, 6.119803], [0.63851, 2.872821, 5.122025], [0.631, 9.396504, 15.160539], [1.898789, 3.943024, 15.79977], [0.632032, 6.094584, 16.304688], [1.896062, 8.171225, 16.92746], [0.633468, 2.68973, 17.565978], [1.897488, 4.831855, 18.127892], [0.631114, 6.930582, 18.719002], [1.896769, 9.028619, 19.348962], [3.159884, 1.167331, 0.33178], [4.423487, 3.285342, 0.926395], [3.159884, 5.382706, 1.559619], [4.419403, 7.495842, 2.131502], [3.159884, 2.04067, 2.705149], [4.419709, 4.143626, 3.361573], [3.159884, 6.264593, 3.97853], [4.422339, 0.799138, 4.48955], [1.897888, 7.362532, 14.423685], [1.897305, 3.096793, 13.488767], [0.63201, 5.155862, 13.990032], [3.159884, 6.852074, 12.300591], [1.899077, 8.922198, 11.897222], [3.159884, 3.579216, 11.413927], [1.895702, 5.586687, 10.608205], [3.159884, 7.723813, 9.945942], [1.905397, 2.278574, 9.613969], [3.159884, 4.316075, 8.896256], [1.874729, 6.417593, 8.177673], [3.159884, 0.661051, 6.714124], [1.937242, 2.923246, 7.228909], [4.418079, 4.990517, 5.860012], [3.159884, 6.269375, 6.717896], [3.159884, 2.846528, 5.110995], [3.159884, 9.39591, 15.162736], [4.420979, 3.943024, 15.79977], [3.159884, 6.096003, 16.29735], [4.423706, 8.171225, 16.92746], [3.159884, 2.689077, 17.569242], [4.422281, 4.831855, 18.127892], [3.159884, 6.934135, 18.728474], [4.423, 9.028619, 19.348962], [5.683514, 1.166393, 0.327041], [6.953654, 3.276263, 0.913995], [5.691168, 5.37191, 1.526931], [6.953654, 7.498215, 2.09891], [5.687482, 2.035346, 2.703059], [6.953654, 4.115988, 3.329268], [5.688584, 6.222639, 3.879937], [6.953654, 0.810328, 4.47213], [4.42188, 7.362532, 14.423685], [4.422463, 3.096793, 13.488767], [3.159884, 5.166346, 13.961837], [5.692156, 6.832823, 12.341482], [4.420691, 8.922198, 11.897222], [5.687124, 3.575344, 11.41996], [4.424067, 5.586687, 10.608205], [5.681561, 7.676495, 10.060809], [4.414372, 2.278574, 9.613969], [5.678916, 4.331306, 8.85977], [4.44504, 6.417593, 8.177673], [5.684219, 1.039145, 7.864753], [4.382527, 2.923246, 7.228909], [6.953654, 4.978607, 5.766073], [5.708679, 7.091024, 6.119803], [5.681258, 2.872821, 5.122025]]}, "relaxed_by_dft_angstrom": {"symbols": ["Cu", "Cu", "Cu", "Cu", "Cu", "Cu", "Cu", "Cu", "Cu", "Cu", "Cu", "Cu", "Cu", "Cu", "Cu", "Cu", "Cu", "Cu", "Cu", "Cu", "Cu", "Cu", "Cu", "Cu", "Cu", "Cu", "Cu", "Cu", "Cu", "Cu", "Cu", "Cu", "Cu", "Cu", "Cu", "Cu", "Cu", "Cu", "Cu", "Cu", "Cu", "Cu", "Cu", "Cu", "Cu", "Cu", "Cu", "Cu", "Cu", "Cu", "Cu", "Cu", "Cu", "Cu", "Cu", "Cu", "Cu", "Cu", "Cu", "Cu", "Cu", "Cu", "N", "Cu", "Cu", "Cu", "Cu", "Cu", "Cu", "Cu", "Cu", "Cu", "Cu", "Cu", "Cu", "Cu", "Cu", "Cu", "Cu", "Cu", "Cu", "Cu", "Cu", "Cu", "Cu", "Cu", "Cu", "Cu", "Cu", "Cu", "Cu", "Cu", "Cu", "Cu", "Cu", "Cu"], "cell": [[7.587539, 0.0, 0.0], [0.0, 7.587539, 0.0], [0.0, 2.402721, 19.598203]], "positions": [[5.689608, 9.401989, 15.160116], [6.953654, 3.943918, 15.800455], [5.68662, 6.094667, 16.310492], [6.953654, 8.177989, 16.927436], [5.686291, 2.691849, 17.561527], [6.953654, 4.826627, 18.129446], [5.690358, 6.931404, 18.715942], [6.953654, 9.031764, 19.331712], [0.638118, 1.163817, 0.322982], [1.895232, 3.285052, 0.928642], [0.627262, 5.367977, 1.5222], [1.90007, 7.49425, 2.134406], [0.631982, 2.033461, 2.699815], [1.899728, 4.146607, 3.366984], [0.629021, 6.225286, 3.87217], [1.895557, 0.800259, 4.48216], [6.953654, 7.351817, 14.460844], [6.953654, 3.11082, 13.487293], [5.685411, 5.161645, 13.996726], [0.624143, 6.839098, 12.345242], [6.953654, 8.919495, 11.912931], [0.633996, 3.571424, 11.407505], [6.953654, 5.569547, 10.609616], [0.63773, 7.680236, 10.061334], [6.953654, 2.296768, 9.634622], [0.644395, 4.328598, 8.867226], [6.953654, 6.407683, 8.196888], [0.624501, 1.038511, 7.860664], [6.953654, 3.042219, 7.217904], [1.898504, 4.980021, 5.85721], [0.612429, 7.087571, 6.117192], [0.639023, 2.869358, 5.118881], [0.63016, 9.401989, 15.160116], [1.898455, 3.944018, 15.800593], [0.633149, 6.094667, 16.310492], [1.896866, 8.175852, 16.928825], [0.633477, 2.691849, 17.561527], [1.899327, 4.83428, 18.130768], [0.62941, 6.931404, 18.715942], [1.895927, 9.028994, 19.350414], [3.159884, 1.16482, 0.334883], [4.424536, 3.285052, 0.928642], [3.159884, 5.381756, 1.563395], [4.419698, 7.49425, 2.134406], [3.159884, 2.044072, 2.705595], [4.420041, 4.146607, 3.366984], [3.159884, 6.268832, 3.981234], [4.424211, 0.800259, 4.48216], [1.896818, 7.363424, 14.434097], [1.897341, 3.104192, 13.484624], [0.634358, 5.161645, 13.996726], [3.159884, 6.853873, 12.311302], [1.899697, 8.924144, 11.8929], [3.159884, 3.574701, 11.400991], [1.895574, 5.589214, 10.610782], [3.159884, 7.719397, 9.966659], [1.905204, 2.271482, 9.610154], [3.159884, 4.310876, 8.897422], [1.871736, 6.421941, 8.192735], [3.159884, 0.646582, 6.690567], [1.935301, 2.91135, 7.23054], [4.421264, 4.980021, 5.85721], [3.159884, 6.250595, 6.735755], [3.159884, 2.842676, 5.111859], [3.159884, 9.404043, 15.165751], [4.421314, 3.944018, 15.800593], [3.159884, 6.09776, 16.30134], [4.422903, 8.175852, 16.928825], [3.159884, 2.691653, 17.571665], [4.420442, 4.83428, 18.130768], [3.159884, 6.935851, 18.73147], [4.423842, 9.028994, 19.350414], [5.68165, 1.163817, 0.322982], [6.953654, 3.273093, 0.912695], [5.692507, 5.367977, 1.5222], [6.953654, 7.498176, 2.09284], [5.687787, 2.033461, 2.699815], [6.953654, 4.112696, 3.326468], [5.690748, 6.225286, 3.87217], [6.953654, 0.805893, 4.467464], [4.42295, 7.363424, 14.434097], [4.422428, 3.104192, 13.484624], [3.159884, 5.169922, 13.975312], [5.695626, 6.839098, 12.345242], [4.420071, 8.924144, 11.8929], [5.685772, 3.571424, 11.407505], [4.424194, 5.589214, 10.610782], [5.682038, 7.680236, 10.061334], [4.414565, 2.271482, 9.610154], [5.675374, 4.328598, 8.867226], [4.448033, 6.421941, 8.192735], [5.695268, 1.038511, 7.860664], [4.384467, 2.91135, 7.23054], [6.953654, 4.979305, 5.743303], [5.707339, 7.087571, 6.117192], [5.680745, 2.869358, 5.118881]]}}, {"cell": "clean Σ5(100) twist boundary", "dft_version": "0.2.0", "k_mesh": [4, 4, 2], "energy_eV": -663116.5369925527, "stress_GPa": [[1.9178, -0.0, -0.0], [-0.0, 1.9178, -0.0], [-0.0, -0.0, 0.3681]], "total_site_moment_bohr_magnetons": 0.0, "start_made_by": "relaxation in the learned potential PET-OMat", "start_angstrom": {"symbols": ["Cu", "Cu", "Cu", "Cu", "Cu", "Cu", "Cu", "Cu", "Cu", "Cu", "Cu", "Cu", "Cu", "Cu", "Cu", "Cu", "Cu", "Cu", "Cu", "Cu", "Cu", "Cu", "Cu", "Cu", "Cu", "Cu", "Cu", "Cu", "Cu", "Cu", "Cu", "Cu", "Cu", "Cu", "Cu", "Cu", "Cu", "Cu", "Cu", "Cu", "Cu", "Cu", "Cu", "Cu", "Cu", "Cu", "Cu", "Cu", "Cu", "Cu", "Cu", "Cu", "Cu", "Cu", "Cu", "Cu", "Cu", "Cu", "Cu", "Cu", "Cu", "Cu", "Cu", "Cu", "Cu", "Cu", "Cu", "Cu", "Cu", "Cu", "Cu", "Cu", "Cu", "Cu", "Cu", "Cu", "Cu", "Cu", "Cu", "Cu", "Cu", "Cu", "Cu", "Cu", "Cu", "Cu", "Cu", "Cu", "Cu", "Cu", "Cu", "Cu", "Cu", "Cu", "Cu", "Cu", "Cu", "Cu", "Cu", "Cu"], "cell": [[7.587539, -2.52918, 0.0], [2.52918, 7.587539, 0.0], [0.0, 0.0, 18.470154]], "positions": [[7.261656, 2.404228, 14.941692], [2.287667, 2.34322, 14.941692], [2.275986, 4.945088, 14.718425], [9.851844, 5.017777, 14.941692], [7.407034, -0.10159, 14.941692], [8.618643, 3.662441, 16.676034], [3.520868, 3.698556, 16.676034], [6.051698, 1.131611, 16.676034], [1.011396, 1.151319, 16.74681], [8.616992, 1.171027, 16.676034], [9.851674, 4.936952, 0.010568], [7.326209, -0.10142, 0.010568], [7.342481, 2.404058, 0.010568], [2.287837, 2.424045, 0.010568], [2.275986, 4.945088, 0.010568], [1.011396, 1.151319, 1.74448], [8.616992, 1.171027, 1.815255], [8.618643, 3.662441, 1.815255], [3.520868, 3.698556, 1.815255], [6.051698, 1.131611, 1.815255], [2.287667, 2.34322, 3.549598], [2.275986, 4.945088, 3.772865], [4.793484, 2.488598, 3.549598], [7.407034, -0.10159, 3.549598], [7.261656, 2.404228, 3.549598], [8.144241, 2.110033, 12.784675], [2.581862, 3.225805, 12.784675], [9.557648, 4.135192, 12.784675], [6.524449, 0.192605, 12.784675], [1.011396, 1.151319, 13.007942], [2.275986, 4.945088, 10.979556], [4.32593, 3.430202, 11.050332], [6.320052, 1.936674, 11.050332], [8.348638, 0.365964, 11.050332], [7.81358, 3.930795, 11.050332], [6.58921, 0.144246, 9.245645], [1.011396, 1.151319, 9.245645], [8.07948, 2.158392, 9.245645], [2.533503, 3.161043, 9.245645], [9.606008, 4.199954, 9.245645], [8.348638, 0.365964, 7.440958], [2.755221, 1.401616, 7.440958], [2.275986, 4.945088, 7.511734], [4.32593, 3.430202, 7.440958], [6.320052, 1.936674, 7.440958], [2.581862, 3.225805, 5.706615], [9.557648, 4.135192, 5.706615], [6.524449, 0.192605, 5.706615], [1.011396, 1.151319, 5.483348], [8.144241, 2.110033, 5.706615], [2.203297, -0.124952, 14.941692], [7.346026, 4.872399, 14.941692], [4.805165, -0.113271, 14.718425], [4.793484, 2.488598, 14.941692], [4.877854, 4.956769, 14.941692], [3.560284, 1.133261, 16.676034], [6.050047, -1.359803, 16.676034], [3.522518, 6.18997, 16.676034], [6.069755, 3.680498, 16.74681], [6.087813, 6.229386, 16.676034], [4.793315, 2.407773, 0.010568], [4.797029, 4.956939, 0.010568], [2.284122, -0.125121, 0.010568], [7.346196, 4.953224, 0.010568], [4.805165, -0.113271, 0.010568], [6.069755, 3.680498, 1.74448], [6.087813, 6.229386, 1.815255], [3.560284, 1.133261, 1.815255], [6.050047, -1.359803, 1.815255], [3.522518, 6.18997, 1.815255], [7.346026, 4.872399, 3.549598], [4.805165, -0.113271, 3.772865], [9.851844, 5.017777, 3.549598], [4.877854, 4.956769, 3.549598], [2.203297, -0.124952, 3.549598], [3.085882, -0.419147, 12.784675], [7.640221, 5.754985, 12.784675], [4.499289, 1.606012, 12.784675], [3.995269, 5.250964, 12.784675], [6.069755, 3.680498, 13.007942], [4.805165, -0.113271, 10.979556], [6.85511, -1.628157, 11.050332], [3.790872, 6.995033, 11.050332], [5.819459, 5.424323, 11.050332], [2.755221, 1.401616, 11.050332], [4.060031, 5.202605, 9.245645], [6.069755, 3.680498, 9.245645], [3.021121, -0.370788, 9.245645], [7.591862, 5.690223, 9.245645], [4.547649, 1.670774, 9.245645], [5.819459, 5.424323, 7.440958], [7.81358, 3.930795, 7.440958], [4.805165, -0.113271, 7.511734], [6.85511, -1.628157, 7.440958], [3.790872, 6.995033, 7.440958], [7.640221, 5.754985, 5.706615], [4.499289, 1.606012, 5.706615], [3.995269, 5.250964, 5.706615], [6.069755, 3.680498, 5.483348], [3.085882, -0.419147, 5.706615]]}, "relaxed_by_dft_angstrom": {"symbols": ["Cu", "Cu", "Cu", "Cu", "Cu", "Cu", "Cu", "Cu", "Cu", "Cu", "Cu", "Cu", "Cu", "Cu", "Cu", "Cu", "Cu", "Cu", "Cu", "Cu", "Cu", "Cu", "Cu", "Cu", "Cu", "Cu", "Cu", "Cu", "Cu", "Cu", "Cu", "Cu", "Cu", "Cu", "Cu", "Cu", "Cu", "Cu", "Cu", "Cu", "Cu", "Cu", "Cu", "Cu", "Cu", "Cu", "Cu", "Cu", "Cu", "Cu", "Cu", "Cu", "Cu", "Cu", "Cu", "Cu", "Cu", "Cu", "Cu", "Cu", "Cu", "Cu", "Cu", "Cu", "Cu", "Cu", "Cu", "Cu", "Cu", "Cu", "Cu", "Cu", "Cu", "Cu", "Cu", "Cu", "Cu", "Cu", "Cu", "Cu", "Cu", "Cu", "Cu", "Cu", "Cu", "Cu", "Cu", "Cu", "Cu", "Cu", "Cu", "Cu", "Cu", "Cu", "Cu", "Cu", "Cu", "Cu", "Cu", "Cu"], "cell": [[7.587539, -2.52918, 0.0], [2.52918, 7.587539, 0.0], [0.0, 0.0, 18.470154]], "positions": [[7.261656, 2.404228, 14.941692], [2.287667, 2.34322, 14.941692], [2.275986, 4.945088, 14.718425], [9.851844, 5.017777, 14.941692], [7.407034, -0.10159, 14.941692], [8.618643, 3.662441, 16.676035], [3.520868, 3.698556, 16.676035], [6.051698, 1.131611, 16.676035], [1.011396, 1.151319, 16.74681], [8.616992, 1.171027, 16.676035], [9.851674, 4.936952, 0.010568], [7.326209, -0.10142, 0.010568], [7.342481, 2.404058, 0.010568], [2.287836, 2.424045, 0.010568], [2.275986, 4.945088, 0.010568], [1.011396, 1.151319, 1.744479], [8.616992, 1.171027, 1.815255], [8.618643, 3.662441, 1.815255], [3.520868, 3.698556, 1.815255], [6.051698, 1.131611, 1.815255], [2.287667, 2.34322, 3.549598], [2.275986, 4.945088, 3.772865], [4.793484, 2.488598, 3.549598], [7.407034, -0.10159, 3.549598], [7.261656, 2.404228, 3.549598], [8.144241, 2.110032, 12.784675], [2.581862, 3.225805, 12.784675], [9.557649, 4.135192, 12.784675], [6.524449, 0.192605, 12.784675], [1.011396, 1.151319, 13.007942], [2.275986, 4.945088, 10.979556], [4.32593, 3.430202, 11.050332], [6.320052, 1.936674, 11.050332], [8.348638, 0.365964, 11.050332], [7.81358, 3.930795, 11.050332], [6.58921, 0.144246, 9.245645], [1.011396, 1.151319, 9.245645], [8.07948, 2.158392, 9.245645], [2.533503, 3.161043, 9.245645], [9.606008, 4.199954, 9.245645], [8.348638, 0.365964, 7.440958], [2.755221, 1.401616, 7.440958], [2.275986, 4.945088, 7.511733], [4.32593, 3.430202, 7.440958], [6.320052, 1.936674, 7.440958], [2.581862, 3.225805, 5.706615], [9.557649, 4.135192, 5.706615], [6.524449, 0.192605, 5.706615], [1.011396, 1.151319, 5.483348], [8.144241, 2.110032, 5.706615], [2.203297, -0.124952, 14.941692], [7.346026, 4.872399, 14.941692], [4.805165, -0.113271, 14.718425], [4.793484, 2.488598, 14.941692], [4.877854, 4.956769, 14.941692], [3.560283, 1.133261, 16.676035], [6.050047, -1.359803, 16.676035], [3.522518, 6.18997, 16.676035], [6.069755, 3.680498, 16.74681], [6.087813, 6.229386, 16.676035], [4.793315, 2.407773, 0.010568], [4.797029, 4.956939, 0.010568], [2.284122, -0.125122, 0.010568], [7.346196, 4.953224, 0.010568], [4.805165, -0.113271, 0.010568], [6.069755, 3.680498, 1.744479], [6.087813, 6.229386, 1.815255], [3.560283, 1.133261, 1.815255], [6.050047, -1.359803, 1.815255], [3.522518, 6.18997, 1.815255], [7.346026, 4.872399, 3.549598], [4.805165, -0.113271, 3.772865], [9.851844, 5.017777, 3.549598], [4.877854, 4.956769, 3.549598], [2.203297, -0.124952, 3.549598], [3.085882, -0.419147, 12.784675], [7.640221, 5.754985, 12.784675], [4.499289, 1.606012, 12.784675], [3.995269, 5.250964, 12.784675], [6.069755, 3.680498, 13.007942], [4.805165, -0.113271, 10.979556], [6.85511, -1.628158, 11.050332], [3.790872, 6.995033, 11.050332], [5.819459, 5.424323, 11.050332], [2.755221, 1.401616, 11.050332], [4.060031, 5.202605, 9.245645], [6.069755, 3.680498, 9.245645], [3.02112, -0.370788, 9.245645], [7.591862, 5.690223, 9.245645], [4.547648, 1.670774, 9.245645], [5.819459, 5.424323, 7.440958], [7.81358, 3.930795, 7.440958], [4.805165, -0.113271, 7.511733], [6.85511, -1.628158, 7.440958], [3.790872, 6.995033, 7.440958], [7.640221, 5.754985, 5.706615], [4.499289, 1.606012, 5.706615], [3.995269, 5.250964, 5.706615], [6.069755, 3.680498, 5.483348], [3.085882, -0.419147, 5.706615]]}}, {"cell": "Σ5(100) twist boundary with one N", "site": "interstitial, with like sites only 2.44 Å apart, 6 neighbours at 1.97–2.04 Å and the next at 2.53", "energy_from_the_grain_eV": -0.701, "k_mesh": [4, 4, 2], "energy_eV": -663500.074032054, "stress_GPa": [[1.2339, -0.0275, -0.206], [-0.0275, 1.0791, 0.0182], [-0.206, 0.0182, -0.4739]], "total_site_moment_bohr_magnetons": 0.0, "start_made_by": "relaxation in the learned potential PET-OMat", "start_angstrom": {"symbols": ["Cu", "Cu", "Cu", "Cu", "Cu", "Cu", "Cu", "Cu", "Cu", "Cu", "Cu", "Cu", "Cu", "Cu", "Cu", "Cu", "Cu", "Cu", "Cu", "Cu", "Cu", "Cu", "Cu", "Cu", "Cu", "Cu", "Cu", "Cu", "Cu", "Cu", "Cu", "Cu", "Cu", "Cu", "Cu", "Cu", "Cu", "Cu", "Cu", "Cu", "Cu", "Cu", "Cu", "Cu", "Cu", "Cu", "Cu", "Cu", "Cu", "Cu", "Cu", "Cu", "Cu", "Cu", "Cu", "Cu", "Cu", "Cu", "Cu", "Cu", "Cu", "Cu", "Cu", "Cu", "Cu", "Cu", "Cu", "Cu", "Cu", "Cu", "Cu", "Cu", "Cu", "Cu", "Cu", "Cu", "Cu", "Cu", "Cu", "Cu", "Cu", "Cu", "Cu", "Cu", "Cu", "Cu", "Cu", "Cu", "Cu", "Cu", "Cu", "Cu", "Cu", "Cu", "Cu", "Cu", "Cu", "Cu", "Cu", "Cu", "N"], "cell": [[7.587539, -2.52918, 0.0], [2.52918, 7.587539, 0.0], [0.0, 0.0, 18.470154]], "positions": [[7.332163, 2.395268, 14.95641], [2.395009, 2.316997, 14.922811], [2.277306, 4.847652, 14.75083], [9.966649, 4.975562, 14.973978], [7.475626, -0.091993, 14.917614], [8.702698, 3.635113, 16.686187], [3.60381, 3.65562, 16.679662], [6.140829, 1.096085, 16.691833], [1.101724, 1.138655, 16.75179], [8.694298, 1.134284, 16.683142], [9.938766, 4.910002, 0.013084], [7.411207, -0.135219, 0.014758], [7.426075, 2.371401, 0.016249], [2.373577, 2.393106, 0.016833], [2.356603, 4.90515, 0.014628], [1.095667, 1.127309, 1.742086], [8.699991, 1.131861, 1.818942], [8.701819, 3.630037, 1.805685], [3.600078, 3.665716, 1.823627], [6.134638, 1.092593, 1.80882], [2.386874, 2.299193, 3.564981], [2.315268, 4.919026, 3.757985], [4.891416, 2.448512, 3.523501], [7.479751, -0.129653, 3.556822], [7.33633, 2.374706, 3.524143], [8.079776, 2.107249, 12.753747], [2.50635, 3.250651, 12.744947], [9.439785, 4.144128, 12.780617], [6.45394, 0.23061, 12.782837], [0.947874, 1.290872, 12.899873], [2.216515, 4.968765, 10.950104], [4.278136, 3.458345, 11.038284], [6.254316, 1.9563, 11.01799], [8.273373, 0.398361, 11.002896], [7.754261, 3.944542, 11.029399], [6.518488, 0.169756, 9.217044], [0.945025, 1.177682, 9.214946], [8.018684, 2.180603, 9.214211], [2.477557, 3.194833, 9.212592], [9.539809, 4.225705, 9.217994], [8.285178, 0.385403, 7.425804], [2.699647, 1.42793, 7.426744], [2.226156, 4.978545, 7.48631], [4.272763, 3.456145, 7.408935], [6.258205, 1.958399, 7.409502], [2.507911, 3.252781, 5.706009], [9.481152, 4.161553, 5.669072], [6.478753, 0.219341, 5.669361], [0.990494, 1.150852, 5.47482], [8.098201, 2.133697, 5.710585], [2.36162, -0.162078, 15.034044], [7.461469, 4.842709, 14.909746], [4.87386, -0.139847, 14.723643], [4.891356, 2.422925, 14.957288], [4.965029, 4.877301, 14.952257], [3.652647, 1.095606, 16.698671], [6.151474, -1.395374, 16.659937], [3.61213, 6.139522, 16.713995], [6.157817, 3.647317, 16.754138], [6.194544, 6.171307, 16.694238], [4.878084, 2.373584, 0.016703], [4.884774, 4.91399, 0.017858], [2.372074, -0.160916, 0.013178], [7.438006, 4.918579, 0.017044], [4.899317, -0.157189, 0.014616], [6.153965, 3.655578, 1.745286], [6.173803, 6.189333, 1.816568], [3.641297, 1.099549, 1.802381], [6.133497, -1.394071, 1.823129], [3.607173, 6.151246, 1.801817], [7.447414, 4.829967, 3.564093], [4.842824, -0.138993, 3.756515], [9.954071, 4.975911, 3.524278], [4.950963, 4.931032, 3.556205], [2.278661, -0.15562, 3.522458], [3.022555, -0.359489, 12.73566], [7.540376, 5.787375, 12.748537], [4.429234, 1.648136, 12.78339], [3.967505, 5.210834, 12.776433], [6.058989, 3.663993, 12.993569], [4.736318, -0.07277, 10.966718], [6.77013, -1.599417, 11.01254], [3.722285, 7.010744, 10.973998], [5.764423, 5.448218, 11.008839], [2.70652, 1.44464, 10.989353], [4.002583, 5.221399, 9.218006], [6.013926, 3.70283, 9.220093], [2.965925, -0.345296, 9.213869], [7.530542, 5.719041, 9.218184], [4.492337, 1.704091, 9.215365], [5.759371, 5.443902, 7.422208], [7.759161, 3.955315, 7.428027], [4.753308, -0.080337, 7.487665], [6.797467, -1.603906, 7.406534], [3.728282, 7.01527, 7.414394], [7.564219, 5.782639, 5.704484], [4.423167, 1.632694, 5.668814], [3.951224, 5.277691, 5.670407], [6.051214, 3.679499, 5.472218], [3.037403, -0.392346, 5.711418], [3.69319, 7.024648, 13.520721]]}, "relaxed_by_dft_angstrom": {"symbols": ["Cu", "Cu", "Cu", "Cu", "Cu", "Cu", "Cu", "Cu", "Cu", "Cu", "Cu", "Cu", "Cu", "Cu", "Cu", "Cu", "Cu", "Cu", "Cu", "Cu", "Cu", "Cu", "Cu", "Cu", "Cu", "Cu", "Cu", "Cu", "Cu", "Cu", "Cu", "Cu", "Cu", "Cu", "Cu", "Cu", "Cu", "Cu", "Cu", "Cu", "Cu", "Cu", "Cu", "Cu", "Cu", "Cu", "Cu", "Cu", "Cu", "Cu", "Cu", "Cu", "Cu", "Cu", "Cu", "Cu", "Cu", "Cu", "Cu", "Cu", "Cu", "Cu", "Cu", "Cu", "Cu", "Cu", "Cu", "Cu", "Cu", "Cu", "Cu", "Cu", "Cu", "Cu", "Cu", "Cu", "Cu", "Cu", "Cu", "Cu", "Cu", "Cu", "Cu", "Cu", "Cu", "Cu", "Cu", "Cu", "Cu", "Cu", "Cu", "Cu", "Cu", "Cu", "Cu", "Cu", "Cu", "Cu", "Cu", "Cu", "N"], "cell": [[7.587539, -2.52918, 0.0], [2.52918, 7.587539, 0.0], [0.0, 0.0, 18.470154]], "positions": [[7.335063, 2.415929, 14.959293], [2.391372, 2.320173, 14.923867], [2.281417, 4.841469, 14.755604], [9.959846, 4.988695, 14.970764], [7.476897, -0.072582, 14.914175], [8.704437, 3.638905, 16.68665], [3.603008, 3.657787, 16.681823], [6.140619, 1.103568, 16.693311], [1.097773, 1.142954, 16.751326], [8.693936, 1.139171, 16.687003], [9.934987, 4.914721, 0.01258], [7.411338, -0.129113, 0.01681], [7.42516, 2.37297, 0.01972], [2.373886, 2.392871, 0.017995], [2.355681, 4.908032, 0.017815], [1.093562, 1.127062, 1.739571], [8.700258, 1.13196, 1.820378], [8.69874, 3.63211, 1.804931], [3.600175, 3.666605, 1.822224], [6.133355, 1.097452, 1.810942], [2.382305, 2.301023, 3.562621], [2.31831, 4.922187, 3.756934], [4.887986, 2.448762, 3.523831], [7.477, -0.126339, 3.556215], [7.336607, 2.379733, 3.523626], [8.07327, 2.080366, 12.759207], [2.505935, 3.242712, 12.74082], [9.4292, 4.118226, 12.786749], [6.444863, 0.216147, 12.776306], [0.937766, 1.289577, 12.89193], [2.2159, 4.964012, 10.947625], [4.280478, 3.458948, 11.033712], [6.254174, 1.951458, 11.013612], [8.272783, 0.391805, 10.994488], [7.754342, 3.934434, 11.027248], [6.519334, 0.167699, 9.213286], [0.94615, 1.172029, 9.213895], [8.018127, 2.176076, 9.211006], [2.481024, 3.192476, 9.211667], [9.540453, 4.222976, 9.217789], [8.291217, 0.383748, 7.425687], [2.703656, 1.426844, 7.426741], [2.226562, 4.975814, 7.486312], [4.272148, 3.459664, 7.407616], [6.259196, 1.956092, 7.408151], [2.512294, 3.250393, 5.704839], [9.486355, 4.159423, 5.670486], [6.482912, 0.215539, 5.671976], [0.989933, 1.149109, 5.476308], [8.099771, 2.130502, 5.706979], [2.357804, -0.15997, 15.033841], [7.459018, 4.860119, 14.920198], [4.876422, -0.134971, 14.727682], [4.891699, 2.425878, 14.958542], [4.968935, 4.874541, 14.963903], [3.651566, 1.09811, 16.699053], [6.152314, -1.38445, 16.662455], [3.60853, 6.143974, 16.713341], [6.157363, 3.650621, 16.764614], [6.193473, 6.17602, 16.696626], [4.874354, 2.374636, 0.020119], [4.88112, 4.919141, 0.018609], [2.37051, -0.16068, 0.010869], [7.438816, 4.922676, 0.019257], [4.899566, -0.153367, 0.018208], [6.150867, 3.657866, 1.743179], [6.171272, 6.189451, 1.815257], [3.637548, 1.097871, 1.803352], [6.134229, -1.390269, 1.823143], [3.60373, 6.156922, 1.800807], [7.441904, 4.836287, 3.560237], [4.844807, -0.137874, 3.756954], [9.949408, 4.978507, 3.52586], [4.943417, 4.931666, 3.552451], [2.276593, -0.155411, 3.524632], [3.033315, -0.352865, 12.734745], [7.540504, 5.778133, 12.746314], [4.439556, 1.654128, 12.780663], [3.977238, 5.196954, 12.783022], [6.070306, 3.65954, 12.993548], [4.736606, -0.075218, 10.957701], [6.769606, -1.606116, 11.012791], [3.722034, 7.007144, 10.98187], [5.765847, 5.446273, 11.010083], [2.707976, 1.442299, 10.988047], [4.004556, 5.222835, 9.217546], [6.015229, 3.701468, 9.21549], [2.964543, -0.348381, 9.215255], [7.533109, 5.712814, 9.21785], [4.492539, 1.705877, 9.211317], [5.76466, 5.444699, 7.421777], [7.762546, 3.951693, 7.425432], [4.753035, -0.08395, 7.489977], [6.797128, -1.604015, 7.407608], [3.729438, 7.013408, 7.412173], [7.568171, 5.779005, 5.705126], [4.430617, 1.632138, 5.670692], [3.956799, 5.277518, 5.672239], [6.050238, 3.680635, 5.470713], [3.04061, -0.391084, 5.710658], [3.687014, 7.016396, 13.512283]]}}, {"cell": "Σ5(100) twist boundary with one N", "site": "interstitial, with like sites only 2.39 Å apart, 6 neighbours at 1.95–2.05 Å and the next at 2.56", "energy_from_the_grain_eV": -0.639, "k_mesh": [4, 4, 2], "energy_eV": -663500.010066543, "stress_GPa": [[0.7163, 0.009, 0.0615], [0.009, 0.6988, -0.012], [0.0615, -0.012, -0.5095]], "total_site_moment_bohr_magnetons": 0.0, "start_made_by": "relaxation in the learned potential PET-OMat", "start_angstrom": {"symbols": ["Cu", "Cu", "Cu", "Cu", "Cu", "Cu", "Cu", "Cu", "Cu", "Cu", "Cu", "Cu", "Cu", "Cu", "Cu", "Cu", "Cu", "Cu", "Cu", "Cu", "Cu", "Cu", "Cu", "Cu", "Cu", "Cu", "Cu", "Cu", "Cu", "Cu", "Cu", "Cu", "Cu", "Cu", "Cu", "Cu", "Cu", "Cu", "Cu", "Cu", "Cu", "Cu", "Cu", "Cu", "Cu", "Cu", "Cu", "Cu", "Cu", "Cu", "Cu", "Cu", "Cu", "Cu", "Cu", "Cu", "Cu", "Cu", "Cu", "Cu", "Cu", "Cu", "Cu", "Cu", "Cu", "Cu", "Cu", "Cu", "Cu", "Cu", "Cu", "Cu", "Cu", "Cu", "Cu", "Cu", "Cu", "Cu", "Cu", "Cu", "Cu", "Cu", "Cu", "Cu", "Cu", "Cu", "Cu", "Cu", "Cu", "Cu", "Cu", "Cu", "Cu", "Cu", "Cu", "Cu", "Cu", "Cu", "Cu", "Cu", "N"], "cell": [[7.587539, -2.52918, 0.0], [2.52918, 7.587539, 0.0], [0.0, 0.0, 18.470154]], "positions": [[7.27949, 2.438734, 14.946191], [2.232185, 2.374101, 14.972612], [2.280456, 4.953838, 14.725375], [9.86563, 5.005809, 14.953], [7.364934, -0.063132, 14.848413], [8.60757, 3.668524, 16.670981], [3.512574, 3.70333, 16.674991], [6.06529, 1.157462, 16.70083], [0.989693, 1.159159, 16.730269], [8.596817, 1.171994, 16.672462], [9.846339, 4.934646, 0.014556], [7.321755, -0.09664, 0.01462], [7.337245, 2.413553, 0.011118], [2.272064, 2.431851, 0.007721], [2.265674, 4.950049, 0.004033], [1.002934, 1.152312, 1.738883], [8.608175, 1.17865, 1.807856], [8.611617, 3.66379, 1.814297], [3.510023, 3.702394, 1.806311], [6.040575, 1.137605, 1.807109], [2.273642, 2.347838, 3.528965], [2.280813, 4.945549, 3.761487], [4.777683, 2.497185, 3.543318], [7.401383, -0.101455, 3.527469], [7.252938, 2.403027, 3.544204], [8.161468, 2.176859, 12.757305], [2.486326, 3.264166, 12.785692], [9.649921, 4.106448, 12.767064], [5.993377, 1.132688, 13.194272], [0.992999, 1.154, 12.971191], [2.298683, 4.941822, 10.953087], [4.336958, 3.407737, 11.038332], [6.411557, 1.966018, 10.945968], [8.331038, 0.359135, 11.047462], [7.866102, 3.994365, 11.055755], [6.618896, 0.117073, 9.223123], [1.063573, 1.130965, 9.221966], [8.122541, 2.158052, 9.217227], [2.558259, 3.156481, 9.207771], [9.651942, 4.179501, 9.206665], [8.384804, 0.350802, 7.415343], [2.792181, 1.380913, 7.414586], [2.307572, 4.928382, 7.482405], [4.361148, 3.415038, 7.417603], [6.360892, 1.919796, 7.419722], [2.622341, 3.208537, 5.680801], [9.606013, 4.119035, 5.691187], [6.56098, 0.179142, 5.689651], [1.040607, 1.143494, 5.468535], [8.176407, 2.098372, 5.684948], [2.198211, -0.148364, 14.885302], [7.364645, 4.902277, 14.893295], [4.802311, -0.124311, 14.98511], [4.769173, 2.480513, 14.91159], [4.853098, 4.930923, 14.956728], [3.523961, 1.153336, 16.699631], [6.066411, -1.375621, 16.708261], [3.516698, 6.200841, 16.672948], [6.065912, 3.685705, 16.732373], [6.058284, 6.209446, 16.708144], [4.783948, 2.418064, 0.006569], [4.783089, 4.956567, 0.012368], [2.266311, -0.117709, 0.00833], [7.336759, 4.949155, 0.014447], [4.795596, -0.106895, -0.002854], [6.059436, 3.679875, 1.740027], [6.077892, 6.23827, 1.800871], [3.553432, 1.138041, 1.805814], [6.039322, -1.355286, 1.802079], [3.511894, 6.193916, 1.811641], [7.328934, 4.878397, 3.5269], [4.810901, -0.110767, 3.754656], [9.834438, 5.02685, 3.543303], [4.872449, 4.961822, 3.529691], [2.195007, -0.121773, 3.538854], [3.584348, -1.340246, 13.192183], [8.552765, 6.234103, 13.171077], [3.509001, 1.098243, 13.272376], [3.996115, 5.174866, 12.763246], [6.153441, 3.74277, 12.99768], [4.856353, -0.25577, 11.119684], [6.934284, -1.677854, 10.983242], [3.882884, 6.972459, 11.066394], [5.828027, 5.37735, 10.98433], [2.760912, 1.405243, 10.984085], [4.08193, 5.183239, 9.223649], [6.110165, 3.679509, 9.19223], [3.07584, -0.39748, 9.231661], [7.635524, 5.689107, 9.237057], [4.584002, 1.632289, 9.182259], [5.858716, 5.41377, 7.414437], [7.852474, 3.92619, 7.41027], [4.842178, -0.141658, 7.475612], [6.89886, -1.643842, 7.421896], [3.836527, 6.977499, 7.419208], [7.691494, 5.739624, 5.675918], [4.540802, 1.588193, 5.69091], [4.028548, 5.230579, 5.69487], [6.094805, 3.674432, 5.464662], [3.120873, -0.44138, 5.673639], [4.642639, 1.579971, 11.752241]]}, "relaxed_by_dft_angstrom": {"symbols": ["Cu", "Cu", "Cu", "Cu", "Cu", "Cu", "Cu", "Cu", "Cu", "Cu", "Cu", "Cu", "Cu", "Cu", "Cu", "Cu", "Cu", "Cu", "Cu", "Cu", "Cu", "Cu", "Cu", "Cu", "Cu", "Cu", "Cu", "Cu", "Cu", "Cu", "Cu", "Cu", "Cu", "Cu", "Cu", "Cu", "Cu", "Cu", "Cu", "Cu", "Cu", "Cu", "Cu", "Cu", "Cu", "Cu", "Cu", "Cu", "Cu", "Cu", "Cu", "Cu", "Cu", "Cu", "Cu", "Cu", "Cu", "Cu", "Cu", "Cu", "Cu", "Cu", "Cu", "Cu", "Cu", "Cu", "Cu", "Cu", "Cu", "Cu", "Cu", "Cu", "Cu", "Cu", "Cu", "Cu", "Cu", "Cu", "Cu", "Cu", "Cu", "Cu", "Cu", "Cu", "Cu", "Cu", "Cu", "Cu", "Cu", "Cu", "Cu", "Cu", "Cu", "Cu", "Cu", "Cu", "Cu", "Cu", "Cu", "Cu", "N"], "cell": [[7.587539, -2.52918, 0.0], [2.52918, 7.587539, 0.0], [0.0, 0.0, 18.470154]], "positions": [[7.27673, 2.440894, 14.945684], [2.230618, 2.373849, 14.969967], [2.280722, 4.952581, 14.730224], [9.866867, 5.006228, 14.954273], [7.358704, -0.066108, 14.863762], [8.610119, 3.66684, 16.674584], [3.512802, 3.702551, 16.67707], [6.065871, 1.159489, 16.703651], [0.988295, 1.159436, 16.73658], [8.5985, 1.173234, 16.675902], [9.844672, 4.934289, 0.017056], [7.322988, -0.093871, 0.014812], [7.338667, 2.413781, 0.011887], [2.2727, 2.432308, 0.00905], [2.267834, 4.948475, 0.008987], [1.003336, 1.152974, 1.736121], [8.609665, 1.177105, 1.806968], [8.61068, 3.663796, 1.814574], [3.514412, 3.702654, 1.809119], [6.041087, 1.138734, 1.806216], [2.277262, 2.350303, 3.529705], [2.280316, 4.945986, 3.759583], [4.782212, 2.495396, 3.542737], [7.403833, -0.101144, 3.527989], [7.256169, 2.402721, 3.543337], [8.163, 2.182671, 12.756973], [2.480444, 3.265702, 12.780019], [9.652537, 4.109772, 12.766026], [5.996074, 1.133091, 13.201546], [0.993215, 1.157667, 12.977626], [2.290417, 4.94699, 10.945959], [4.32803, 3.406375, 11.039989], [6.420423, 1.977025, 10.948857], [8.340886, 0.364526, 11.033336], [7.866286, 4.002523, 11.052982], [6.620476, 0.118423, 9.220329], [1.063205, 1.128862, 9.213881], [8.118886, 2.164268, 9.211292], [2.558425, 3.151912, 9.206704], [9.650728, 4.186262, 9.203008], [8.384003, 0.355606, 7.414497], [2.794354, 1.376226, 7.414261], [2.306949, 4.929217, 7.482255], [4.356809, 3.411899, 7.42024], [6.355982, 1.917567, 7.418416], [2.616663, 3.20741, 5.683071], [9.608373, 4.119244, 5.688869], [6.561925, 0.179627, 5.686414], [1.043511, 1.14509, 5.469423], [8.172836, 2.101329, 5.685076], [2.203366, -0.14475, 14.894888], [7.361278, 4.903462, 14.90449], [4.800793, -0.12178, 14.987933], [4.771546, 2.47489, 14.923954], [4.853082, 4.930486, 14.955776], [3.520527, 1.153961, 16.700411], [6.066557, -1.375695, 16.709087], [3.516282, 6.200387, 16.677534], [6.064687, 3.686107, 16.73838], [6.058019, 6.208479, 16.709348], [4.780711, 2.417695, 0.006937], [4.782522, 4.957916, 0.013977], [2.265704, -0.119751, 0.007821], [7.339372, 4.948814, 0.014231], [4.796746, -0.106094, -0.006256], [6.059426, 3.679627, 1.737111], [6.080387, 6.23721, 1.796316], [3.552691, 1.138076, 1.804988], [6.041319, -1.353551, 1.801825], [3.512746, 6.195142, 1.81351], [7.330179, 4.878812, 3.523931], [4.810708, -0.109891, 3.754906], [9.836447, 5.026234, 3.542315], [4.875216, 4.964943, 3.530104], [2.198692, -0.118861, 3.535674], [3.586165, -1.343674, 13.198114], [8.553223, 6.232766, 13.180114], [3.511178, 1.10171, 13.27427], [3.991386, 5.176892, 12.762185], [6.147826, 3.746571, 13.000915], [4.862032, -0.269642, 11.11247], [6.943874, -1.674339, 10.988985], [3.873908, 6.966729, 11.055438], [5.823485, 5.374017, 10.98686], [2.754559, 1.396819, 10.984072], [4.080141, 5.180501, 9.222607], [6.106424, 3.679138, 9.190302], [3.074547, -0.403144, 9.228117], [7.638931, 5.687702, 9.230062], [4.584042, 1.625933, 9.187237], [5.858588, 5.413886, 7.412464], [7.853697, 3.927614, 7.40642], [4.842693, -0.141179, 7.471746], [6.899257, -1.640847, 7.413581], [3.835031, 6.971869, 7.415443], [7.688484, 5.739861, 5.671784], [4.53865, 1.589102, 5.68889], [4.029876, 5.223455, 5.694259], [6.095209, 3.673766, 5.465892], [3.116233, -0.442595, 5.671542], [4.647761, 1.56691, 11.741781]]}}, {"cell": "Σ5(100) twist boundary with one N", "site": "interstitial, 6 neighbours at 1.91–2.02 Å and the next at 3.27", "energy_from_the_grain_eV": -0.525, "k_mesh": [4, 4, 2], "energy_eV": -663499.8800478633, "stress_GPa": [[0.7366, 0.0, -0.0], [0.0, 0.7366, -0.0], [-0.0, -0.0, -0.898]], "total_site_moment_bohr_magnetons": 0.0, "start_made_by": "relaxation in the learned potential PET-OMat", "start_angstrom": {"symbols": ["Cu", "Cu", "Cu", "Cu", "Cu", "Cu", "Cu", "Cu", "Cu", "Cu", "Cu", "Cu", "Cu", "Cu", "Cu", "Cu", "Cu", "Cu", "Cu", "Cu", "Cu", "Cu", "Cu", "Cu", "Cu", "Cu", "Cu", "Cu", "Cu", "Cu", "Cu", "Cu", "Cu", "Cu", "Cu", "Cu", "Cu", "Cu", "Cu", "Cu", "Cu", "Cu", "Cu", "Cu", "Cu", "Cu", "Cu", "Cu", "Cu", "Cu", "Cu", "Cu", "Cu", "Cu", "Cu", "Cu", "Cu", "Cu", "Cu", "Cu", "Cu", "Cu", "Cu", "Cu", "Cu", "Cu", "Cu", "Cu", "Cu", "Cu", "Cu", "Cu", "Cu", "Cu", "Cu", "Cu", "Cu", "Cu", "Cu", "Cu", "Cu", "Cu", "Cu", "Cu", "Cu", "Cu", "Cu", "Cu", "Cu", "Cu", "Cu", "Cu", "Cu", "Cu", "Cu", "Cu", "Cu", "Cu", "Cu", "Cu", "N"], "cell": [[7.587539, -2.52918, 0.0], [2.52918, 7.587539, 0.0], [0.0, 0.0, 18.470154]], "positions": [[7.264157, 2.408901, 14.938852], [2.291617, 2.340963, 14.935955], [2.277514, 4.94794, 14.714207], [9.85095, 5.025737, 14.935955], [7.41367, -0.096316, 14.935955], [8.624865, 3.669763, 16.66255], [3.517702, 3.696937, 16.66255], [6.057697, 1.129768, 16.66255], [1.012924, 1.154171, 16.733827], [8.623417, 1.172766, 16.660031], [9.85463, 4.952738, 0.000336], [7.340671, -0.099996, 0.000336], [7.350155, 2.40796, -0.025977], [2.287937, 2.413963, 0.000336], [2.277514, 4.94794, -0.015136], [1.012924, 1.154171, 1.755334], [8.645585, 1.208601, 1.78605], [8.590188, 3.689673, 1.773061], [3.552379, 3.677027, 1.773061], [6.077607, 1.164446, 1.773061], [2.4405, 2.408131, 3.543012], [2.277514, 4.94794, 3.778709], [4.882006, 2.44627, 3.530929], [7.346502, 0.052567, 3.543012], [7.308364, 2.494072, 3.530929], [8.146804, 2.1098, 12.790698], [2.583813, 3.229324, 12.789936], [9.558754, 4.137376, 12.789936], [6.525309, 0.19588, 12.789936], [1.012924, 1.154171, 13.008473], [2.277514, 4.94794, 10.996553], [4.329507, 3.434425, 11.068549], [6.320208, 1.941574, 11.068549], [8.349081, 0.368439, 11.061445], [7.81306, 3.932275, 11.068549], [6.583732, 0.149457, 9.272713], [1.012924, 1.154171, 9.268582], [8.077553, 2.162044, 9.270984], [2.53739, 3.170901, 9.272713], [9.605177, 4.195799, 9.272713], [8.339099, 0.381367, 7.486533], [2.7693, 1.415535, 7.486533], [2.277514, 4.94794, 7.539364], [4.333712, 3.44109, 7.468877], [6.313544, 1.945779, 7.468877], [2.586505, 3.267388, 5.751832], [9.556062, 4.099312, 5.751832], [6.487246, 0.198572, 5.751832], [1.012924, 1.154171, 5.674174], [8.11725, 2.098897, 5.71599], [2.199717, -0.124523, 14.935955], [7.345733, 4.876224, 14.938852], [4.806694, -0.110419, 14.714207], [4.796834, 2.490477, 14.938852], [4.87841, 4.9578, 14.938852], [3.5607, 1.131217, 16.660031], [6.052687, -1.352056, 16.660031], [3.51915, 6.193934, 16.660031], [6.071284, 3.68335, 16.729522], [6.08487, 6.236932, 16.66255], [4.795893, 2.404479, -0.025977], [4.792412, 4.958741, -0.025977], [2.272716, -0.120842, 0.000336], [7.346674, 4.962222, -0.025977], [4.806694, -0.110419, -0.015136], [6.071284, 3.68335, 1.694492], [6.06496, 6.202255, 1.773061], [3.596534, 1.109048, 1.78605], [6.016853, -1.329887, 1.78605], [3.496982, 6.158099, 1.78605], [7.260561, 4.920431, 3.530929], [4.806694, -0.110419, 3.778709], [9.702067, 4.958569, 3.543012], [4.834203, 4.872628, 3.530929], [2.266885, -0.273406, 3.543012], [3.088078, -0.416718, 12.789936], [7.644834, 5.75887, 12.790698], [4.497733, 1.60783, 12.790698], [3.995763, 5.256901, 12.790698], [6.071284, 3.68335, 13.016038], [4.806694, -0.110419, 10.996553], [6.857015, -1.626391, 11.061445], [3.793486, 6.998261, 11.061445], [5.822359, 5.425127, 11.068549], [2.756372, 1.405553, 11.061445], [4.065014, 5.204656, 9.270984], [6.071284, 3.68335, 9.270937], [3.029655, -0.370295, 9.272713], [7.59259, 5.689619, 9.270984], [4.549977, 1.677081, 9.270984], [5.829023, 5.420922, 7.468877], [7.808855, 3.925611, 7.468877], [4.806694, -0.110419, 7.539364], [6.844087, -1.636373, 7.486533], [3.803468, 6.985334, 7.486533], [7.655737, 5.729317, 5.71599], [4.48683, 1.637384, 5.71599], [4.025317, 5.267803, 5.71599], [6.071284, 3.68335, 5.499957], [3.126141, -0.41941, 5.751832], [1.012924, 1.154171, 3.774564]]}, "relaxed_by_dft_angstrom": {"symbols": ["Cu", "Cu", "Cu", "Cu", "Cu", "Cu", "Cu", "Cu", "Cu", "Cu", "Cu", "Cu", "Cu", "Cu", "Cu", "Cu", "Cu", "Cu", "Cu", "Cu", "Cu", "Cu", "Cu", "Cu", "Cu", "Cu", "Cu", "Cu", "Cu", "Cu", "Cu", "Cu", "Cu", "Cu", "Cu", "Cu", "Cu", "Cu", "Cu", "Cu", "Cu", "Cu", "Cu", "Cu", "Cu", "Cu", "Cu", "Cu", "Cu", "Cu", "Cu", "Cu", "Cu", "Cu", "Cu", "Cu", "Cu", "Cu", "Cu", "Cu", "Cu", "Cu", "Cu", "Cu", "Cu", "Cu", "Cu", "Cu", "Cu", "Cu", "Cu", "Cu", "Cu", "Cu", "Cu", "Cu", "Cu", "Cu", "Cu", "Cu", "Cu", "Cu", "Cu", "Cu", "Cu", "Cu", "Cu", "Cu", "Cu", "Cu", "Cu", "Cu", "Cu", "Cu", "Cu", "Cu", "Cu", "Cu", "Cu", "Cu", "N"], "cell": [[7.587539, -2.52918, 0.0], [2.52918, 7.587539, 0.0], [0.0, 0.0, 18.470154]], "positions": [[7.267135, 2.411302, 14.938691], [2.294421, 2.338152, 14.935434], [2.277514, 4.94794, 14.713746], [9.848146, 5.028548, 14.935434], [7.416481, -0.093513, 14.935434], [8.623642, 3.672077, 16.659669], [3.518926, 3.694623, 16.659669], [6.060011, 1.130992, 16.659669], [1.012924, 1.154171, 16.731566], [8.627527, 1.173451, 16.657323], [9.849894, 4.957463, -0.002356], [7.345396, -0.09526, -0.002356], [7.355012, 2.408472, -0.029506], [2.292673, 2.409238, -0.002356], [2.277514, 4.94794, -0.019237], [1.012924, 1.154171, 1.757528], [8.65665, 1.214066, 1.786411], [8.59021, 3.70266, 1.767307], [3.552357, 3.664041, 1.767307], [6.090593, 1.164424, 1.767307], [2.474003, 2.388592, 3.556841], [2.277514, 4.94794, 3.775964], [4.911676, 2.427826, 3.523027], [7.366042, 0.08607, 3.556841], [7.326808, 2.523743, 3.523027], [8.145366, 2.109581, 12.790078], [2.58106, 3.228325, 12.78928], [9.561507, 4.138375, 12.78928], [6.526309, 0.193127, 12.78928], [1.012924, 1.154171, 13.005317], [2.277514, 4.94794, 10.995616], [4.328205, 3.43704, 11.070906], [6.317594, 1.940271, 11.070906], [8.349048, 0.369303, 11.0584], [7.814362, 3.92966, 11.070906], [6.583465, 0.150754, 9.274557], [1.012924, 1.154171, 9.266817], [8.074144, 2.161782, 9.274222], [2.538687, 3.171168, 9.274557], [9.60388, 4.195532, 9.274557], [8.335807, 0.383991, 7.488569], [2.771924, 1.418827, 7.488569], [2.277514, 4.94794, 7.547732], [4.33463, 3.444725, 7.469473], [6.309909, 1.946697, 7.469473], [2.583514, 3.278118, 5.759987], [9.559053, 4.088582, 5.759987], [6.476516, 0.195581, 5.759987], [1.012924, 1.154171, 5.686564], [8.111938, 2.093959, 5.712703], [2.196906, -0.127326, 14.935434], [7.343332, 4.879201, 14.938691], [4.806694, -0.110419, 14.713746], [4.799235, 2.487499, 14.938691], [4.875432, 4.955399, 14.938691], [3.561385, 1.127106, 16.657323], [6.052003, -1.347945, 16.657323], [3.51504, 6.193249, 16.657323], [6.071284, 3.68335, 16.731851], [6.082556, 6.235708, 16.659669], [4.796405, 2.399622, -0.029506], [4.787555, 4.958229, -0.029506], [2.267991, -0.125579, -0.002356], [7.346162, 4.967079, -0.029506], [4.806694, -0.110419, -0.019237], [6.071284, 3.68335, 1.679902], [6.051974, 6.202277, 1.767307], [3.601999, 1.097984, 1.786411], [6.011388, -1.318822, 1.786411], [3.485917, 6.152635, 1.786411], [7.230891, 4.938875, 3.523027], [4.806694, -0.110419, 3.775964], [9.668564, 4.978108, 3.556841], [4.815759, 4.842958, 3.523027], [2.247346, -0.306909, 3.556841], [3.087079, -0.413966, 12.78928], [7.645053, 5.757432, 12.790078], [4.497515, 1.609268, 12.790078], [3.997201, 5.257119, 12.790078], [6.071284, 3.68335, 13.01526], [4.806694, -0.110419, 10.995616], [6.856151, -1.626424, 11.0584], [3.793519, 6.997397, 11.0584], [5.824973, 5.426429, 11.070906], [2.757237, 1.405586, 11.0584], [4.068423, 5.204918, 9.274222], [6.071284, 3.68335, 9.275415], [3.029922, -0.371592, 9.274557], [7.592852, 5.686211, 9.274222], [4.549715, 1.68049, 9.274222], [5.832659, 5.420004, 7.469473], [7.807937, 3.921975, 7.469473], [4.806694, -0.110419, 7.547732], [6.841463, -1.639665, 7.488569], [3.80676, 6.98271, 7.488569], [7.660675, 5.724004, 5.712703], [4.481892, 1.642696, 5.712703], [4.030629, 5.272741, 5.712703], [6.071284, 3.68335, 5.499902], [3.136871, -0.416419, 5.759987], [1.012924, 1.154171, 3.780883]]}}, {"cell": "Σ5(100) twist boundary with one N", "site": "in place of one Cu, with the grains slid, 6 neighbours at 1.93–2.10 Å and the next at 2.84", "energy_from_the_grain_eV": -0.39, "k_mesh": [4, 4, 2], "energy_eV": -656868.5386420754, "stress_GPa": [[2.2818, 0.2082, 0.1694], [0.2082, 2.2494, 0.2776], [0.1694, 0.2776, 0.7845]], "total_site_moment_bohr_magnetons": 0.0, "start_made_by": "relaxation in the learned potential PET-OMat", "start_angstrom": {"symbols": ["Cu", "Cu", "Cu", "Cu", "Cu", "Cu", "Cu", "Cu", "Cu", "Cu", "Cu", "Cu", "Cu", "Cu", "Cu", "Cu", "Cu", "Cu", "Cu", "Cu", "Cu", "N", "Cu", "Cu", "Cu", "Cu", "Cu", "Cu", "Cu", "Cu", "Cu", "Cu", "Cu", "Cu", "Cu", "Cu", "Cu", "Cu", "Cu", "Cu", "Cu", "Cu", "Cu", "Cu", "Cu", "Cu", "Cu", "Cu", "Cu", "Cu", "Cu", "Cu", "Cu", "Cu", "Cu", "Cu", "Cu", "Cu", "Cu", "Cu", "Cu", "Cu", "Cu", "Cu", "Cu", "Cu", "Cu", "Cu", "Cu", "Cu", "Cu", "Cu", "Cu", "Cu", "Cu", "Cu", "Cu", "Cu", "Cu", "Cu", "Cu", "Cu", "Cu", "Cu", "Cu", "Cu", "Cu", "Cu", "Cu", "Cu", "Cu", "Cu", "Cu", "Cu", "Cu", "Cu", "Cu", "Cu", "Cu", "Cu"], "cell": [[7.587539, -2.52918, 0.0], [2.52918, 7.587539, 0.0], [0.0, 0.0, 18.470154]], "positions": [[6.556147, 2.065091, 14.84301], [1.361066, 2.059294, 14.970548], [1.451534, 4.476933, 14.971436], [8.938374, 4.478076, 14.762655], [6.472876, -0.496289, 14.941342], [7.741258, 3.296824, 16.689595], [2.709892, 3.270406, 16.713295], [5.212335, 0.774039, 16.659292], [0.151147, 0.726562, 16.661455], [7.727448, 0.771988, 16.736487], [9.033282, 4.549812, 0.030065], [6.490483, -0.510686, 0.011912], [6.456154, 2.032557, 0.010834], [1.430473, 2.009249, -0.000411], [1.433328, 4.590732, 0.016548], [0.235506, 0.807574, 1.862334], [7.766667, 0.799833, 1.746456], [7.684855, 3.301019, 1.772666], [2.681156, 3.269094, 1.738725], [5.270939, 0.773703, 1.863806], [1.451902, 2.916713, 3.787777], [2.683742, 6.041202, 4.012369], [3.799612, 1.879412, 3.740044], [6.629147, -0.455795, 3.571298], [6.859237, 2.068674, 3.725716], [8.937881, 2.601378, 12.74277], [3.278001, 3.515977, 12.872899], [10.4133, 4.563688, 12.774855], [7.491537, 0.541658, 12.96034], [1.872574, 1.43583, 12.778277], [3.134968, 5.294797, 11.04931], [5.118295, 3.812214, 11.05742], [7.154934, 2.244771, 11.014663], [9.166408, 0.748816, 11.040382], [8.665649, 4.318543, 10.990631], [7.405715, 0.489024, 9.225635], [1.81079, 1.507725, 9.234963], [8.93575, 2.511007, 9.238968], [3.3553, 3.548663, 9.226302], [10.434284, 4.533592, 9.231847], [9.164626, 0.755234, 7.41519], [3.59536, 1.763627, 7.509902], [3.10423, 5.271787, 7.385221], [5.144729, 3.78515, 7.414012], [7.191482, 2.252228, 7.441407], [3.3554, 3.401471, 5.689057], [10.360217, 4.565872, 5.674675], [7.399405, 0.51398, 5.662147], [1.792963, 1.450777, 5.645885], [9.016209, 2.446716, 5.324864], [1.506439, -0.459939, 14.838385], [6.406244, 4.584385, 14.972409], [3.992075, -0.590988, 14.963343], [3.888678, 1.944116, 14.760818], [3.932594, 4.568938, 14.938968], [2.69569, 0.755839, 16.685729], [5.236884, -1.798162, 16.720508], [2.67803, 5.843807, 16.661344], [5.196089, 3.261959, 16.667304], [5.185686, 5.830832, 16.738354], [3.973323, 2.008757, 0.007662], [3.927409, 4.570902, 0.040127], [1.404876, -0.493965, 0.042411], [6.442263, 4.547164, 0.01899], [3.96899, -0.500386, 0.022674], [5.150705, 3.217688, 1.877926], [5.174471, 5.835076, 1.792935], [2.742461, 0.771505, 1.813766], [5.259391, -1.790169, 1.763125], [2.605887, 5.887526, 1.936787], [6.262023, 4.53769, 3.5359], [4.15975, -0.650193, 3.557855], [8.703133, 4.572552, 3.697604], [3.757116, 4.472101, 3.592457], [1.732088, -0.347376, 3.740226], [3.872873, 0.075226, 12.734563], [8.33073, 6.052853, 12.872705], [5.35811, 2.03217, 12.768601], [4.963542, 5.600861, 12.961878], [6.934867, 3.965096, 12.783173], [5.660455, 0.240609, 11.040342], [7.641164, -1.247732, 11.05714], [4.61437, 7.301589, 11.009163], [6.634296, 5.805595, 11.037405], [3.604663, 1.79217, 10.98059], [4.868361, 5.540862, 9.222057], [6.896085, 4.034149, 9.231856], [3.854662, -0.019519, 9.241851], [8.410674, 6.068366, 9.232447], [5.393037, 2.025252, 9.238535], [6.636829, 5.800307, 7.441744], [8.674903, 4.268606, 7.448042], [5.624384, 0.25152, 7.452837], [7.619754, -1.282197, 7.421086], [4.582962, 7.295796, 7.441207], [8.277612, 6.115152, 5.614962], [5.389974, 2.004658, 5.665889], [5.012392, 5.528602, 5.556695], [7.005419, 3.928719, 5.67354], [3.798933, 0.100661, 5.731174]]}, "relaxed_by_dft_angstrom": {"symbols": ["Cu", "Cu", "Cu", "Cu", "Cu", "Cu", "Cu", "Cu", "Cu", "Cu", "Cu", "Cu", "Cu", "Cu", "Cu", "Cu", "Cu", "Cu", "Cu", "Cu", "Cu", "N", "Cu", "Cu", "Cu", "Cu", "Cu", "Cu", "Cu", "Cu", "Cu", "Cu", "Cu", "Cu", "Cu", "Cu", "Cu", "Cu", "Cu", "Cu", "Cu", "Cu", "Cu", "Cu", "Cu", "Cu", "Cu", "Cu", "Cu", "Cu", "Cu", "Cu", "Cu", "Cu", "Cu", "Cu", "Cu", "Cu", "Cu", "Cu", "Cu", "Cu", "Cu", "Cu", "Cu", "Cu", "Cu", "Cu", "Cu", "Cu", "Cu", "Cu", "Cu", "Cu", "Cu", "Cu", "Cu", "Cu", "Cu", "Cu", "Cu", "Cu", "Cu", "Cu", "Cu", "Cu", "Cu", "Cu", "Cu", "Cu", "Cu", "Cu", "Cu", "Cu", "Cu", "Cu", "Cu", "Cu", "Cu", "Cu"], "cell": [[7.587539, -2.52918, 0.0], [2.52918, 7.587539, 0.0], [0.0, 0.0, 18.470154]], "positions": [[6.549202, 2.064622, 14.844696], [1.360537, 2.059031, 14.966709], [1.448216, 4.47603, 14.969676], [8.941455, 4.480724, 14.765677], [6.470859, -0.497598, 14.943913], [7.73862, 3.296538, 16.68727], [2.705468, 3.266328, 16.713109], [5.213707, 0.771622, 16.65777], [0.149684, 0.727982, 16.657848], [7.72981, 0.772167, 16.734939], [9.035329, 4.544704, 0.028722], [6.490915, -0.51171, 0.007621], [6.455595, 2.031231, 0.006875], [1.428534, 2.002839, -0.002921], [1.432395, 4.588133, 0.016195], [0.232572, 0.802667, 1.857289], [7.76786, 0.798708, 1.742133], [7.680488, 3.299683, 1.773686], [2.681409, 3.254455, 1.735133], [5.271162, 0.769146, 1.859053], [1.455343, 2.931949, 3.793932], [2.686295, 6.044488, 4.019125], [3.791352, 1.865001, 3.746108], [6.639206, -0.449467, 3.566049], [6.835543, 2.060669, 3.719625], [8.940849, 2.603022, 12.744332], [3.283931, 3.52096, 12.871232], [10.414275, 4.56724, 12.772772], [7.485913, 0.541193, 12.96066], [1.875351, 1.437256, 12.775909], [3.134829, 5.298683, 11.048798], [5.1194, 3.812187, 11.056713], [7.158925, 2.24504, 11.01452], [9.167578, 0.750037, 11.042035], [8.666822, 4.318807, 10.988071], [7.405782, 0.491021, 9.228765], [1.809235, 1.510315, 9.236769], [8.939447, 2.513371, 9.239033], [3.354835, 3.550778, 9.2274], [10.433608, 4.538139, 9.230595], [9.163268, 0.75698, 7.417325], [3.59628, 1.763409, 7.516101], [3.105436, 5.274198, 7.390011], [5.145037, 3.78676, 7.417498], [7.193358, 2.255214, 7.443386], [3.34714, 3.398911, 5.69554], [10.362466, 4.580758, 5.68014], [7.39764, 0.521812, 5.663041], [1.795379, 1.453903, 5.646626], [9.017433, 2.457283, 5.325025], [1.502175, -0.463378, 14.840709], [6.405397, 4.586089, 14.968609], [3.991746, -0.593353, 14.961819], [3.889733, 1.945141, 14.760535], [3.931398, 4.565505, 14.943642], [2.694711, 0.753112, 16.681604], [5.233804, -1.802633, 16.723025], [2.678269, 5.840786, 16.658105], [5.193682, 3.26494, 16.664686], [5.187719, 5.828642, 16.739629], [3.97552, 2.005502, 0.001854], [3.922886, 4.566624, 0.041511], [1.405946, -0.495757, 0.03826], [6.4382, 4.541638, 0.019466], [3.969572, -0.4995, 0.020276], [5.146942, 3.212724, 1.877098], [5.175248, 5.832067, 1.789734], [2.744334, 0.763857, 1.813073], [5.259948, -1.793512, 1.752978], [2.607617, 5.881416, 1.93463], [6.261685, 4.533582, 3.530953], [4.180231, -0.663797, 3.562186], [8.705014, 4.591108, 3.692888], [3.747981, 4.45856, 3.596738], [1.749987, -0.367543, 3.743559], [3.871778, 0.073308, 12.734541], [8.335619, 6.055222, 12.87084], [5.358071, 2.033517, 12.764215], [4.955334, 5.599588, 12.959676], [6.938032, 3.965407, 12.783198], [5.658897, 0.241962, 11.041875], [7.64002, -1.246655, 11.057069], [4.614426, 7.304295, 11.004199], [6.634135, 5.804151, 11.039961], [3.604487, 1.793922, 10.978924], [4.86971, 5.542106, 9.22351], [6.897181, 4.033885, 9.233862], [3.856256, -0.01771, 9.24611], [8.406685, 6.069713, 9.233426], [5.395895, 2.028156, 9.241815], [6.63673, 5.803945, 7.444384], [8.6756, 4.272592, 7.446491], [5.623789, 0.256632, 7.456122], [7.619221, -1.273692, 7.424138], [4.584916, 7.2992, 7.4432], [8.282229, 6.124299, 5.618898], [5.387251, 2.014902, 5.67539], [5.013241, 5.522906, 5.565813], [7.007323, 3.934843, 5.671578], [3.799569, 0.104035, 5.728636]]}}], "run_times": ["r²SCAN equation of state in the DFT code (1 atoms): 16 s on 16 vCPUs (Intel Xeon).", "vibrations with the learned potential PET-OMat (108 atoms): 66 s on 16 vCPUs (Intel Xeon).", "search for sites, and vibrations, with the learned potential PET-OMat, 4 runs (88 to 108 atoms): 110 to 423 s each on 16 vCPUs (AMD EPYC, Intel Xeon).", "r²SCAN relaxation, 17 runs (88 to 109 atoms): 35 to 753 s each on 16 vCPUs (AMD EPYC, Intel Xeon).", "search for the boundary's structure with the learned potential PET-OMat, 3 runs (88 to 100 atoms): 44 to 54 s each on 16 vCPUs (Intel Xeon)."]}